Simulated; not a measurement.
{"material": "H in Ag at 400 K", "family": "solutes at the grain boundaries of a chip's metals", "design": {"metal": "Ag", "solute": "H", "kelvin": 400}, "subject": "A solute's segregation to high-angle grain boundaries of a metal", "method": "The DFT code: r²SCAN with PAW at 420 eV and Gaussian smearing of 0.2 eV, extrapolated to none, with spin where the host is Ni, and a starting spin on solutes that may keep one. One solute lies in a cube of 108 atoms, or at one of three high-angle boundaries in a periodic bicrystal of 88 to 100. The learned potential PET-OMat (or PET-MAD, for O and F in Ni) picks up to four sites at each, and DFT relaxes them. The boundaries' widths, the harmonic vibrations and the thermal expansion come from such a potential. White and Coghlan's isotherm combines the sites. Each energy is corrected, from DFT's stress, for the strain that the cell would release if the grain could swell or the boundary widen. The boundary's stiffness is the potential's.", "check_against_measurements": {"summary": "Fourteen pairs, eleven in Cu or Ni and one each in Al, Pt and Nb, were compared with tracer diffusion, Auger spectra, microanalysis and boundary energies (among them Divinski and co-workers' on Ag, Bi, Ge and Ni in Cu), whose methods can differ by 0.3 eV, and by 0.9 for Fe in Cu. The change between two solutes, which was tested only in Cu and Ni, was 0.28 eV off, against 0.46 for predicting no change (in Cu alone, 0.27 against 0.34), with 17 of 18 large changes in the right direction, and our values were on average 0.2 eV too strong, and up to 0.5, or 0.7 for Co in Nb, a metal that isn't offered because one of our boundaries in it is unsound. The measured values were about 0.6 of ours, so the error grows with the strength, and none stronger than −1.1 eV was checked outside Fe. In Fe, which isn't offered, ten pairs did worse than predicting no change (0.55 against 0.35). Six more pairs, whose measurements are probably only bounds, came out 0.2 to 0.7 eV stronger than those, and nothing checks a solute in Ag, the deepest site or the added volume. The clean boundaries' energies, which the reports print, failed a check against hot metals (0.92 J/m² in Cu, against 0.63).", "properties": {"free energy of segregation to the boundaries": {"bar": "missed, with an error in a change of 0.28 eV on the fourteen pairs that we picked after seeing the measurements and before calculating, which is just at the bar and beats the 0.46 of predicting no change, and of 0.47 eV, with 12 of 18 large changes in the right direction, under the rules as first written, where predicting no change gives 0.39", "least_change_taken_as_resolved": "0.55 eV"}}, "failed": {"a clean boundary's energy": "an error in a change of 0.60 in the logarithm, against a bar of 0.30 and 0.50 for predicting no change"}}, "limits": "Three ordered boundaries stand for a polycrystal's. The sites fill independently, so solutes neither attract nor repel one another, beyond their own images 7 to 10 Å away. Whether the solute would dissolve or precipitate isn't tested. A site is set aside if the boundary rebuilds around it and stays so without the solute. In the small cell one grain can slide about 1 Å towards a solute. Such sites are kept, and their number is rough. A solute with no preference comes out near −0.05 eV, since the sites that are counted can make several monolayers. A solute with spin starts from one state in each cell, and no lower one is sought. In test cells of non-magnetic metals, of which only Cu's had a grain boundary, other starts lowered none by more than 0.13 eV, except Co in Au (0.7 eV).", "values": [{"property": "volume that one dissolved atom adds", "value": 3.135, "unit": "Å³"}, {"property": "free energy of segregation to the boundaries", "value": -0.004, "unit": "eV"}, {"property": "segregation energy at the deepest site that was calculated", "value": -0.237, "unit": "eV"}], "free_energy_of_segregation_eV_by_kelvin": {"400": -0.004, "500": 0.029, "600": 0.062, "700": 0.094, "800": 0.126, "900": 0.158}, "report": "Ag is fcc here, with a = 4.105 Å and a bulk modulus of 102 GPa.\nIn the grain, H (interstitial, 6 neighbours at 2.09 Å and the next at 3.58) changes the volume by +3.14 Å³, or +18% of one Ag atom's. The learned potential PET-OMat relaxed that cell, and r²SCAN's forces on it were too small to ask for a further step.\nAnother site there (interstitial, 4 neighbours at 1.88 Å and the next at 3.42) is 0.06 eV higher.\nAnother site there (in place of one Ag, 3 neighbours at 1.88 Å and the next at 3.26) is 0.67 eV higher.\nThe energy to move one H from the grain to each site, without vibrations, so that a negative one attracts it. The learned potential PET-OMat picked and first relaxed these sites, and r²SCAN in the DFT code relaxed them further wherever its forces asked for that. A site's number names a place in that clean boundary, and is the same for every solute in this metal. Its count can take in other sites that are nearly alike.\n  Σ5(210) tilt, clean 0.58 J/m² at 0 K:\n    -0.24 eV, counted as 5.3 sites/nm² (interstitial, 4 neighbours at 1.91–2.20 Å and the next at 2.63)\n    -0.17 eV, counted as 5.3 sites/nm² (interstitial, 6 neighbours at 1.97–2.40 Å and the next at 3.65)\n    -0.14 eV, counted as 10.6 sites/nm² (interstitial, 5 neighbours at 1.99–2.16 Å and the next at 3.28)\n    +0.04 eV, counted as 10.6 sites/nm² (in place of one Ag, 1.2 Å from site 1, with like sites only 2.62 Å apart, 3 neighbours at 1.86–1.91 Å and the next at 3.03)\n    Sites set aside, since the metal stayed rebuilt in the potential once the solute was gone: 1.\n  Σ9(221) tilt, clean 0.45 J/m² at 0 K:\n    -0.16 eV, counted as 7.9 sites/nm² (interstitial, with like sites only 2.89 Å apart, 5 neighbours at 1.96–2.60 Å and the next at 3.39)\n    -0.11 eV, counted as 4.0 sites/nm² (interstitial, with like sites only 2.89 Å apart, 5 neighbours at 2.02–2.04 Å and the next at 3.03)\n    -0.09 eV, counted as 4.0 sites/nm² (interstitial, with like sites only 2.89 Å apart, 4 neighbours at 1.91–1.96 Å and the next at 3.32)\n    +0.26 eV, counted as 4.0 sites/nm² (in place of one Ag, 1.4 Å from site 2, with like sites only 2.90 Å apart, 4 neighbours at 1.90–2.16 Å and the next at 3.20)\n  Σ5(100) twist, clean 0.47 J/m² at 0 K:\n    -0.14 eV, counted as 4.7 sites/nm² (interstitial, 4 neighbours at 1.88–2.17 Å and the next at 2.94)\n    -0.14 eV, counted as 9.5 sites/nm² (interstitial, 3 neighbours at 1.87–1.90 Å and the next at 2.61)\n    -0.10 eV, counted as 19.0 sites/nm² (interstitial, 5 neighbours at 1.91–2.41 Å and the next at 2.69)\n    +0.23 eV, counted as 4.7 sites/nm² (in place of one Ag, with the grains slid, 4 neighbours at 1.96–2.07 Å and the next at 2.53)\nTo the three boundaries together, at 400 K and a quarter of a monolayer, the free energy of segregation is -0.00 eV. It would be -0.16 without the vibrations and thermal expansion, which are the learned potential's, on the structures that it relaxed.", "cells": [{"cell": "clean grain", "dft_version": "0.2.0", "k_mesh": [6, 6, 6], "energy_eV": -821225.5032094361, "stress_GPa": [[0.0319, -0.0, 0.0], [-0.0, 0.0319, -0.0], [0.0, -0.0, 0.0319]], "total_site_moment_bohr_magnetons": 0.0, "start_made_by": "the ideal lattice", "start_angstrom": {"symbols": ["Ag", "Ag", "Ag", "Ag", "Ag", "Ag", "Ag", "Ag", "Ag", "Ag", "Ag", "Ag", "Ag", "Ag", "Ag", "Ag", "Ag", "Ag", "Ag", "Ag", "Ag", "Ag", "Ag", "Ag", "Ag", "Ag", "Ag", "Ag", "Ag", "Ag", "Ag", "Ag", "Ag", "Ag", "Ag", "Ag", "Ag", "Ag", "Ag", "Ag", "Ag", "Ag", "Ag", "Ag", "Ag", "Ag", "Ag", "Ag", "Ag", "Ag", "Ag", "Ag", "Ag", "Ag", "Ag", "Ag", "Ag", "Ag", "Ag", "Ag", "Ag", "Ag", "Ag", "Ag", "Ag", "Ag", "Ag", "Ag", "Ag", "Ag", "Ag", "Ag", "Ag", "Ag", "Ag", "Ag", "Ag", "Ag", "Ag", "Ag", "Ag", "Ag", "Ag", "Ag", "Ag", "Ag", "Ag", "Ag", "Ag", "Ag", "Ag", "Ag", "Ag", "Ag", "Ag", "Ag", "Ag", "Ag", "Ag", "Ag", "Ag", "Ag", "Ag", "Ag", "Ag", "Ag", "Ag", "Ag"], "cell": [[12.3144, 0.0, 0.0], [0.0, 12.3144, 0.0], [0.0, 0.0, 12.3144]], "positions": [[0.0, 0.0, 0.0], [0.0, 2.0524, 2.0524], [2.0524, 0.0, 2.0524], [2.0524, 2.0524, 0.0], [0.0, 0.0, 4.1048], [0.0, 2.0524, 6.1572], [2.0524, 0.0, 6.1572], [2.0524, 2.0524, 4.1048], [0.0, 0.0, 8.2096], [0.0, 2.0524, 10.262], [2.0524, 0.0, 10.262], [2.0524, 2.0524, 8.2096], [0.0, 4.1048, 0.0], [0.0, 6.1572, 2.0524], [2.0524, 4.1048, 2.0524], [2.0524, 6.1572, 0.0], [0.0, 4.1048, 4.1048], [0.0, 6.1572, 6.1572], [2.0524, 4.1048, 6.1572], [2.0524, 6.1572, 4.1048], [0.0, 4.1048, 8.2096], [0.0, 6.1572, 10.262], [2.0524, 4.1048, 10.262], [2.0524, 6.1572, 8.2096], [0.0, 8.2096, 0.0], [0.0, 10.262, 2.0524], [2.0524, 8.2096, 2.0524], [2.0524, 10.262, 0.0], [0.0, 8.2096, 4.1048], [0.0, 10.262, 6.1572], [2.0524, 8.2096, 6.1572], [2.0524, 10.262, 4.1048], [0.0, 8.2096, 8.2096], [0.0, 10.262, 10.262], [2.0524, 8.2096, 10.262], [2.0524, 10.262, 8.2096], [4.1048, 0.0, 0.0], [4.1048, 2.0524, 2.0524], [6.1572, 0.0, 2.0524], [6.1572, 2.0524, 0.0], [4.1048, 0.0, 4.1048], [4.1048, 2.0524, 6.1572], [6.1572, 0.0, 6.1572], [6.1572, 2.0524, 4.1048], [4.1048, 0.0, 8.2096], [4.1048, 2.0524, 10.262], [6.1572, 0.0, 10.262], [6.1572, 2.0524, 8.2096], [4.1048, 4.1048, 0.0], [4.1048, 6.1572, 2.0524], [6.1572, 4.1048, 2.0524], [6.1572, 6.1572, 0.0], [4.1048, 4.1048, 4.1048], [4.1048, 6.1572, 6.1572], [6.1572, 4.1048, 6.1572], [6.1572, 6.1572, 4.1048], [4.1048, 4.1048, 8.2096], [4.1048, 6.1572, 10.262], [6.1572, 4.1048, 10.262], [6.1572, 6.1572, 8.2096], [4.1048, 8.2096, 0.0], [4.1048, 10.262, 2.0524], [6.1572, 8.2096, 2.0524], [6.1572, 10.262, 0.0], [4.1048, 8.2096, 4.1048], [4.1048, 10.262, 6.1572], [6.1572, 8.2096, 6.1572], [6.1572, 10.262, 4.1048], [4.1048, 8.2096, 8.2096], [4.1048, 10.262, 10.262], [6.1572, 8.2096, 10.262], [6.1572, 10.262, 8.2096], [8.2096, 0.0, 0.0], [8.2096, 2.0524, 2.0524], [10.262, 0.0, 2.0524], [10.262, 2.0524, 0.0], [8.2096, 0.0, 4.1048], [8.2096, 2.0524, 6.1572], [10.262, 0.0, 6.1572], [10.262, 2.0524, 4.1048], [8.2096, 0.0, 8.2096], [8.2096, 2.0524, 10.262], [10.262, 0.0, 10.262], [10.262, 2.0524, 8.2096], [8.2096, 4.1048, 0.0], [8.2096, 6.1572, 2.0524], [10.262, 4.1048, 2.0524], [10.262, 6.1572, 0.0], [8.2096, 4.1048, 4.1048], [8.2096, 6.1572, 6.1572], [10.262, 4.1048, 6.1572], [10.262, 6.1572, 4.1048], [8.2096, 4.1048, 8.2096], [8.2096, 6.1572, 10.262], [10.262, 4.1048, 10.262], [10.262, 6.1572, 8.2096], [8.2096, 8.2096, 0.0], [8.2096, 10.262, 2.0524], [10.262, 8.2096, 2.0524], [10.262, 10.262, 0.0], [8.2096, 8.2096, 4.1048], [8.2096, 10.262, 6.1572], [10.262, 8.2096, 6.1572], [10.262, 10.262, 4.1048], [8.2096, 8.2096, 8.2096], [8.2096, 10.262, 10.262], [10.262, 8.2096, 10.262], [10.262, 10.262, 8.2096]]}, "relaxed_by_dft_angstrom": {"symbols": ["Ag", "Ag", "Ag", "Ag", "Ag", "Ag", "Ag", "Ag", "Ag", "Ag", "Ag", "Ag", "Ag", "Ag", "Ag", "Ag", "Ag", "Ag", "Ag", "Ag", "Ag", "Ag", "Ag", "Ag", "Ag", "Ag", "Ag", "Ag", "Ag", "Ag", "Ag", "Ag", "Ag", "Ag", "Ag", "Ag", "Ag", "Ag", "Ag", "Ag", "Ag", "Ag", "Ag", "Ag", "Ag", "Ag", "Ag", "Ag", "Ag", "Ag", "Ag", "Ag", "Ag", "Ag", "Ag", "Ag", "Ag", "Ag", "Ag", "Ag", "Ag", "Ag", "Ag", "Ag", "Ag", "Ag", "Ag", "Ag", "Ag", "Ag", "Ag", "Ag", "Ag", "Ag", "Ag", "Ag", "Ag", "Ag", "Ag", "Ag", "Ag", "Ag", "Ag", "Ag", "Ag", "Ag", "Ag", "Ag", "Ag", "Ag", "Ag", "Ag", "Ag", "Ag", "Ag", "Ag", "Ag", "Ag", "Ag", "Ag", "Ag", "Ag", "Ag", "Ag", "Ag", "Ag", "Ag", "Ag"], "cell": [[12.3144, 0.0, 0.0], [0.0, 12.3144, 0.0], [0.0, 0.0, 12.3144]], "positions": [[0.0, 0.0, 0.0], [0.0, 2.0524, 2.0524], [2.0524, 0.0, 2.0524], [2.0524, 2.0524, 0.0], [0.0, 0.0, 4.1048], [0.0, 2.0524, 6.1572], [2.0524, 0.0, 6.1572], [2.0524, 2.0524, 4.1048], [0.0, 0.0, 8.2096], [0.0, 2.0524, 10.262], [2.0524, 0.0, 10.262], [2.0524, 2.0524, 8.2096], [0.0, 4.1048, 0.0], [0.0, 6.1572, 2.0524], [2.0524, 4.1048, 2.0524], [2.0524, 6.1572, 0.0], [0.0, 4.1048, 4.1048], [0.0, 6.1572, 6.1572], [2.0524, 4.1048, 6.1572], [2.0524, 6.1572, 4.1048], [0.0, 4.1048, 8.2096], [0.0, 6.1572, 10.262], [2.0524, 4.1048, 10.262], [2.0524, 6.1572, 8.2096], [0.0, 8.2096, 0.0], [0.0, 10.262, 2.0524], [2.0524, 8.2096, 2.0524], [2.0524, 10.262, 0.0], [0.0, 8.2096, 4.1048], [0.0, 10.262, 6.1572], [2.0524, 8.2096, 6.1572], [2.0524, 10.262, 4.1048], [0.0, 8.2096, 8.2096], [0.0, 10.262, 10.262], [2.0524, 8.2096, 10.262], [2.0524, 10.262, 8.2096], [4.1048, 0.0, 0.0], [4.1048, 2.0524, 2.0524], [6.1572, 0.0, 2.0524], [6.1572, 2.0524, 0.0], [4.1048, 0.0, 4.1048], [4.1048, 2.0524, 6.1572], [6.1572, 0.0, 6.1572], [6.1572, 2.0524, 4.1048], [4.1048, 0.0, 8.2096], [4.1048, 2.0524, 10.262], [6.1572, 0.0, 10.262], [6.1572, 2.0524, 8.2096], [4.1048, 4.1048, 0.0], [4.1048, 6.1572, 2.0524], [6.1572, 4.1048, 2.0524], [6.1572, 6.1572, 0.0], [4.1048, 4.1048, 4.1048], [4.1048, 6.1572, 6.1572], [6.1572, 4.1048, 6.1572], [6.1572, 6.1572, 4.1048], [4.1048, 4.1048, 8.2096], [4.1048, 6.1572, 10.262], [6.1572, 4.1048, 10.262], [6.1572, 6.1572, 8.2096], [4.1048, 8.2096, 0.0], [4.1048, 10.262, 2.0524], [6.1572, 8.2096, 2.0524], [6.1572, 10.262, 0.0], [4.1048, 8.2096, 4.1048], [4.1048, 10.262, 6.1572], [6.1572, 8.2096, 6.1572], [6.1572, 10.262, 4.1048], [4.1048, 8.2096, 8.2096], [4.1048, 10.262, 10.262], [6.1572, 8.2096, 10.262], [6.1572, 10.262, 8.2096], [8.2096, 0.0, 0.0], [8.2096, 2.0524, 2.0524], [10.262, 0.0, 2.0524], [10.262, 2.0524, 0.0], [8.2096, 0.0, 4.1048], [8.2096, 2.0524, 6.1572], [10.262, 0.0, 6.1572], [10.262, 2.0524, 4.1048], [8.2096, 0.0, 8.2096], [8.2096, 2.0524, 10.262], [10.262, 0.0, 10.262], [10.262, 2.0524, 8.2096], [8.2096, 4.1048, 0.0], [8.2096, 6.1572, 2.0524], [10.262, 4.1048, 2.0524], [10.262, 6.1572, 0.0], [8.2096, 4.1048, 4.1048], [8.2096, 6.1572, 6.1572], [10.262, 4.1048, 6.1572], [10.262, 6.1572, 4.1048], [8.2096, 4.1048, 8.2096], [8.2096, 6.1572, 10.262], [10.262, 4.1048, 10.262], [10.262, 6.1572, 8.2096], [8.2096, 8.2096, 0.0], [8.2096, 10.262, 2.0524], [10.262, 8.2096, 2.0524], [10.262, 10.262, 0.0], [8.2096, 8.2096, 4.1048], [8.2096, 10.262, 6.1572], [10.262, 8.2096, 6.1572], [10.262, 10.262, 4.1048], [8.2096, 8.2096, 8.2096], [8.2096, 10.262, 10.262], [10.262, 8.2096, 10.262], [10.262, 10.262, 8.2096]]}}, {"cell": "grain with one H", "site": "interstitial, 6 neighbours at 2.09 Å and the next at 3.58", "energy_from_the_grain_eV": 0.0, "k_mesh": [6, 6, 6], "energy_eV": -821240.7447537893, "stress_GPa": [[-0.1397, 0.0, -0.0], [0.0, -0.1397, -0.0], [-0.0, -0.0, -0.1397]], "total_site_moment_bohr_magnetons": 0.0, "start_made_by": "relaxation in the learned potential PET-OMat", "start_angstrom": {"symbols": ["Ag", "Ag", "Ag", "Ag", "Ag", "Ag", "Ag", "Ag", "Ag", "Ag", "Ag", "Ag", "Ag", "Ag", "Ag", "Ag", "Ag", "Ag", "Ag", "Ag", "Ag", "Ag", "Ag", "Ag", "Ag", "Ag", "Ag", "Ag", "Ag", "Ag", "Ag", "Ag", "Ag", "Ag", "Ag", "Ag", "Ag", "Ag", "Ag", "Ag", "Ag", "Ag", "Ag", "Ag", "Ag", "Ag", "Ag", "Ag", "Ag", "Ag", "Ag", "Ag", "Ag", "Ag", "Ag", "Ag", "Ag", "Ag", "Ag", "Ag", "Ag", "Ag", "Ag", "Ag", "Ag", "Ag", "Ag", "Ag", "Ag", "Ag", "Ag", "Ag", "Ag", "Ag", "Ag", "Ag", "Ag", "Ag", "Ag", "Ag", "Ag", "Ag", "Ag", "Ag", "Ag", "Ag", "Ag", "Ag", "Ag", "Ag", "Ag", "Ag", "Ag", "Ag", "Ag", "Ag", "Ag", "Ag", "Ag", "Ag", "Ag", "Ag", "Ag", "Ag", "Ag", "Ag", "Ag", "Ag", "H"], "cell": [[12.3144, 0.0, 0.0], [0.0, 12.3144, 0.0], [0.0, 0.0, 12.3144]], "positions": [[-0.034591, 0.002831, 0.005463], [-0.011195, 2.067785, 2.070417], [2.053759, 0.002831, 2.093813], [2.053759, 2.091181, 0.005463], [-0.00072, 0.002831, 4.11169], [0.001117, 2.055473, 6.162663], [2.053759, 0.002831, 6.162663], [2.053759, 2.05731, 4.11169], [-0.00072, 0.002831, 8.213636], [-0.011195, 2.067785, 10.254909], [2.053759, 0.002831, 10.231513], [2.053759, 2.05731, 8.213636], [-0.00072, 4.109058, 0.005463], [0.001117, 6.160031, 2.058105], [2.053759, 4.109058, 2.059942], [2.053759, 6.160031, 0.005463], [0.000447, 4.111695, 4.114327], [0.002562, 6.160031, 6.162663], [2.053759, 4.106255, 6.162663], [2.053759, 6.160031, 4.108887], [0.000447, 4.111695, 8.210999], [0.001117, 6.160031, 10.267221], [2.053759, 4.109058, 10.265384], [2.053759, 6.160031, 8.216439], [-0.00072, 8.211004, 0.005463], [-0.011195, 10.252277, 2.070417], [2.053759, 8.211004, 2.059942], [2.053759, 10.228881, 0.005463], [0.000447, 8.208367, 4.114327], [0.001117, 10.264589, 6.162663], [2.053759, 8.213807, 6.162663], [2.053759, 10.262752, 4.11169], [0.000447, 8.208367, 8.210999], [-0.011195, 10.252277, 10.254909], [2.053759, 8.211004, 10.265384], [2.053759, 10.262752, 8.213636], [4.142109, 0.002831, 0.005463], [4.118713, 2.067785, 2.070417], [6.159986, 0.002831, 2.059942], [6.159986, 2.05731, 0.005463], [4.108238, 0.002831, 4.11169], [4.106401, 2.055473, 6.162663], [6.157183, 0.002831, 6.162663], [6.162623, 2.056143, 4.114327], [4.108238, 0.002831, 8.213636], [4.118713, 2.067785, 10.254909], [6.159986, 0.002831, 10.265384], [6.162623, 2.056143, 8.210999], [4.108238, 4.109058, 0.005463], [4.106401, 6.160031, 2.058105], [6.162623, 4.111695, 2.058775], [6.157183, 6.160031, 0.005463], [4.107071, 4.111695, 4.114327], [4.104956, 6.160031, 6.162663], [6.159287, 4.108359, 6.162663], [6.159287, 6.160031, 4.110991], [4.107071, 4.111695, 8.210999], [4.106401, 6.160031, 10.267221], [6.162623, 4.111695, 10.266551], [6.159287, 6.160031, 8.214335], [4.108238, 8.211004, 0.005463], [4.118713, 10.252277, 2.070417], [6.162623, 8.208367, 2.058775], [6.159986, 10.262752, 0.005463], [4.107071, 8.208367, 4.114327], [4.106401, 10.264589, 6.162663], [6.159287, 8.211703, 6.162663], [6.162623, 10.263919, 4.114327], [4.107071, 8.208367, 8.210999], [4.118713, 10.252277, 10.254909], [6.162623, 8.208367, 10.266551], [6.162623, 10.263919, 8.210999], [8.210959, 0.002831, 0.005463], [8.210959, 2.055473, 2.058105], [10.261932, 0.002831, 2.059942], [10.261932, 2.05731, 0.005463], [8.210959, 0.002831, 4.108887], [8.210959, 2.054028, 6.162663], [10.264735, 0.002831, 6.162663], [10.259295, 2.056143, 4.114327], [8.210959, 0.002831, 8.216439], [8.210959, 2.055473, 10.267221], [10.261932, 0.002831, 10.265384], [10.259295, 2.056143, 8.210999], [8.210959, 4.106255, 0.005463], [8.210959, 6.160031, 2.05666], [10.259295, 4.111695, 2.058775], [10.264735, 6.160031, 0.005463], [8.210959, 4.108359, 4.110991], [8.210959, 6.160031, 6.162663], [10.262631, 4.108359, 6.162663], [10.262631, 6.160031, 4.110991], [8.210959, 4.108359, 8.214335], [8.210959, 6.160031, 10.268666], [10.259295, 4.111695, 10.266551], [10.262631, 6.160031, 8.214335], [8.210959, 8.213807, 0.005463], [8.210959, 10.264589, 2.058105], [10.259295, 8.208367, 2.058775], [10.261932, 10.262752, 0.005463], [8.210959, 8.211703, 4.110991], [8.210959, 10.266034, 6.162663], [10.262631, 8.211703, 6.162663], [10.259295, 10.263919, 4.114327], [8.210959, 8.211703, 8.214335], [8.210959, 10.264589, 10.267221], [10.259295, 8.208367, 10.266551], [10.259295, 10.263919, 8.210999], [2.053759, 0.002831, 0.005463]]}, "relaxed_by_dft_angstrom": {"symbols": ["Ag", "Ag", "Ag", "Ag", "Ag", "Ag", "Ag", "Ag", "Ag", "Ag", "Ag", "Ag", "Ag", "Ag", "Ag", "Ag", "Ag", "Ag", "Ag", "Ag", "Ag", "Ag", "Ag", "Ag", "Ag", "Ag", "Ag", "Ag", "Ag", "Ag", "Ag", "Ag", "Ag", "Ag", "Ag", "Ag", "Ag", "Ag", "Ag", "Ag", "Ag", "Ag", "Ag", "Ag", "Ag", "Ag", "Ag", "Ag", "Ag", "Ag", "Ag", "Ag", "Ag", "Ag", "Ag", "Ag", "Ag", "Ag", "Ag", "Ag", "Ag", "Ag", "Ag", "Ag", "Ag", "Ag", "Ag", "Ag", "Ag", "Ag", "Ag", "Ag", "Ag", "Ag", "Ag", "Ag", "Ag", "Ag", "Ag", "Ag", "Ag", "Ag", "Ag", "Ag", "Ag", "Ag", "Ag", "Ag", "Ag", "Ag", "Ag", "Ag", "Ag", "Ag", "Ag", "Ag", "Ag", "Ag", "Ag", "Ag", "Ag", "Ag", "Ag", "Ag", "Ag", "Ag", "Ag", "Ag", "H"], "cell": [[12.3144, 0.0, 0.0], [0.0, 12.3144, 0.0], [0.0, 0.0, 12.3144]], "positions": [[-0.034591, 0.002831, 0.005463], [-0.011195, 2.067785, 2.070417], [2.053759, 0.002831, 2.093813], [2.053759, 2.091181, 0.005463], [-0.00072, 0.002831, 4.11169], [0.001117, 2.055473, 6.162663], [2.053759, 0.002831, 6.162663], [2.053759, 2.05731, 4.11169], [-0.00072, 0.002831, 8.213636], [-0.011195, 2.067785, 10.254909], [2.053759, 0.002831, 10.231513], [2.053759, 2.05731, 8.213636], [-0.00072, 4.109058, 0.005463], [0.001117, 6.160031, 2.058105], [2.053759, 4.109058, 2.059942], [2.053759, 6.160031, 0.005463], [0.000447, 4.111695, 4.114327], [0.002562, 6.160031, 6.162663], [2.053759, 4.106255, 6.162663], [2.053759, 6.160031, 4.108887], [0.000447, 4.111695, 8.210999], [0.001117, 6.160031, 10.267221], [2.053759, 4.109058, 10.265384], [2.053759, 6.160031, 8.216439], [-0.00072, 8.211004, 0.005463], [-0.011195, 10.252277, 2.070417], [2.053759, 8.211004, 2.059942], [2.053759, 10.228881, 0.005463], [0.000447, 8.208367, 4.114327], [0.001117, 10.264589, 6.162663], [2.053759, 8.213807, 6.162663], [2.053759, 10.262752, 4.11169], [0.000447, 8.208367, 8.210999], [-0.011195, 10.252277, 10.254909], [2.053759, 8.211004, 10.265384], [2.053759, 10.262752, 8.213636], [4.142109, 0.002831, 0.005463], [4.118713, 2.067785, 2.070417], [6.159986, 0.002831, 2.059942], [6.159986, 2.05731, 0.005463], [4.108238, 0.002831, 4.11169], [4.106401, 2.055473, 6.162663], [6.157183, 0.002831, 6.162663], [6.162623, 2.056143, 4.114327], [4.108238, 0.002831, 8.213636], [4.118713, 2.067785, 10.254909], [6.159986, 0.002831, 10.265384], [6.162623, 2.056143, 8.210999], [4.108238, 4.109058, 0.005463], [4.106401, 6.160031, 2.058105], [6.162623, 4.111695, 2.058775], [6.157183, 6.160031, 0.005463], [4.107071, 4.111695, 4.114327], [4.104956, 6.160031, 6.162663], [6.159287, 4.108359, 6.162663], [6.159287, 6.160031, 4.110991], [4.107071, 4.111695, 8.210999], [4.106401, 6.160031, 10.267221], [6.162623, 4.111695, 10.266551], [6.159287, 6.160031, 8.214335], [4.108238, 8.211004, 0.005463], [4.118713, 10.252277, 2.070417], [6.162623, 8.208367, 2.058775], [6.159986, 10.262752, 0.005463], [4.107071, 8.208367, 4.114327], [4.106401, 10.264589, 6.162663], [6.159287, 8.211703, 6.162663], [6.162623, 10.263919, 4.114327], [4.107071, 8.208367, 8.210999], [4.118713, 10.252277, 10.254909], [6.162623, 8.208367, 10.266551], [6.162623, 10.263919, 8.210999], [8.210959, 0.002831, 0.005463], [8.210959, 2.055473, 2.058105], [10.261932, 0.002831, 2.059942], [10.261932, 2.05731, 0.005463], [8.210959, 0.002831, 4.108887], [8.210959, 2.054028, 6.162663], [10.264735, 0.002831, 6.162663], [10.259295, 2.056143, 4.114327], [8.210959, 0.002831, 8.216439], [8.210959, 2.055473, 10.267221], [10.261932, 0.002831, 10.265384], [10.259295, 2.056143, 8.210999], [8.210959, 4.106255, 0.005463], [8.210959, 6.160031, 2.05666], [10.259295, 4.111695, 2.058775], [10.264735, 6.160031, 0.005463], [8.210959, 4.108359, 4.110991], [8.210959, 6.160031, 6.162663], [10.262631, 4.108359, 6.162663], [10.262631, 6.160031, 4.110991], [8.210959, 4.108359, 8.214335], [8.210959, 6.160031, 10.268666], [10.259295, 4.111695, 10.266551], [10.262631, 6.160031, 8.214335], [8.210959, 8.213807, 0.005463], [8.210959, 10.264589, 2.058105], [10.259295, 8.208367, 2.058775], [10.261932, 10.262752, 0.005463], [8.210959, 8.211703, 4.110991], [8.210959, 10.266034, 6.162663], [10.262631, 8.211703, 6.162663], [10.259295, 10.263919, 4.114327], [8.210959, 8.211703, 8.214335], [8.210959, 10.264589, 10.267221], [10.259295, 8.208367, 10.266551], [10.259295, 10.263919, 8.210999], [2.053759, 0.002831, 0.005463]]}}, {"cell": "grain with one H", "site": "interstitial, 4 neighbours at 1.88 Å and the next at 3.42", "energy_from_the_grain_eV": 0.06, "k_mesh": [6, 6, 6], "energy_eV": -821240.6819227816, "stress_GPa": [[-0.2503, 0.0, 0.0], [0.0, -0.2503, 0.0], [0.0, 0.0, -0.2503]], "total_site_moment_bohr_magnetons": 0.0, "start_made_by": "relaxation in the learned potential PET-OMat", "start_angstrom": {"symbols": ["Ag", "Ag", "Ag", "Ag", "Ag", "Ag", "Ag", "Ag", "Ag", "Ag", "Ag", "Ag", "Ag", "Ag", "Ag", "Ag", "Ag", "Ag", "Ag", "Ag", "Ag", "Ag", "Ag", "Ag", "Ag", "Ag", "Ag", "Ag", "Ag", "Ag", "Ag", "Ag", "Ag", "Ag", "Ag", "Ag", "Ag", "Ag", "Ag", "Ag", "Ag", "Ag", "Ag", "Ag", "Ag", "Ag", "Ag", "Ag", "Ag", "Ag", "Ag", "Ag", "Ag", "Ag", "Ag", "Ag", "Ag", "Ag", "Ag", "Ag", "Ag", "Ag", "Ag", "Ag", "Ag", "Ag", "Ag", "Ag", "Ag", "Ag", "Ag", "Ag", "Ag", "Ag", "Ag", "Ag", "Ag", "Ag", "Ag", "Ag", "Ag", "Ag", "Ag", "Ag", "Ag", "Ag", "Ag", "Ag", "Ag", "Ag", "Ag", "Ag", "Ag", "Ag", "Ag", "Ag", "Ag", "Ag", "Ag", "Ag", "Ag", "Ag", "Ag", "Ag", "Ag", "Ag", "Ag", "Ag", "H"], "cell": [[12.3144, 0.0, 0.0], [0.0, 12.3144, 0.0], [0.0, 0.0, 12.3144]], "positions": [[-0.050626, -0.049154, -0.046522], [-0.050626, 2.107216, 2.109848], [2.105744, -0.049154, 2.109848], [2.105744, 2.107216, -0.046522], [-0.004474, -0.003002, 4.129108], [-0.000691, 2.057281, 6.165851], [2.055809, 0.000781, 6.165851], [2.059592, 2.061064, 4.129108], [-0.000691, 0.000781, 8.211876], [-0.004474, 2.061064, 10.248618], [2.059592, -0.003002, 10.248618], [2.055809, 2.057281, 8.211876], [-0.004474, 4.126476, -0.00037], [-0.000691, 6.163218, 2.059913], [2.059592, 4.126476, 2.063696], [2.055809, 6.163218, 0.003413], [0.000423, 4.117304, 4.119936], [0.00015, 6.161116, 6.163748], [2.055558, 4.112562, 6.167508], [2.055558, 6.164876, 4.115194], [-0.00044, 4.112562, 8.210218], [-0.00044, 6.164876, 10.262532], [2.054695, 4.117304, 10.25779], [2.054968, 6.161116, 8.213978], [-0.000691, 8.209244, 0.003413], [-0.004474, 10.245986, 2.063696], [2.055809, 8.209244, 2.059913], [2.059592, 10.245986, -0.00037], [-0.00044, 8.207586, 4.115194], [-0.00044, 10.2599, 6.167508], [2.054968, 8.211346, 6.163748], [2.054695, 10.255158, 4.119936], [0.00015, 8.211346, 8.213978], [0.000423, 10.255158, 10.25779], [2.055558, 8.207586, 10.262532], [2.055558, 10.2599, 8.210218], [4.125004, -0.003002, -0.00037], [4.125004, 2.061064, 2.063696], [6.161746, 0.000781, 2.059913], [6.161746, 2.057281, 0.003413], [4.115832, 0.001895, 4.119936], [4.11109, 2.05703, 6.167508], [6.159644, 0.001622, 6.163748], [6.163404, 2.05703, 4.115194], [4.11109, 0.001032, 8.210218], [4.115832, 2.056167, 10.25779], [6.163404, 0.001032, 10.262532], [6.159644, 2.05644, 8.213978], [4.115832, 4.117304, 0.004527], [4.11109, 6.164876, 2.059662], [6.163404, 4.112562, 2.059662], [6.159644, 6.161116, 0.004254], [4.109504, 4.110976, 4.113608], [4.107949, 6.160886, 6.163518], [6.159414, 4.109421, 6.163518], [6.159414, 6.160886, 4.112054], [4.109012, 4.110484, 8.212705], [4.109012, 6.162389, 10.26461], [6.160917, 4.110484, 10.26461], [6.159471, 6.160943, 8.214151], [4.11109, 8.207586, 0.003664], [4.115832, 10.255158, 2.058799], [6.159644, 8.211346, 2.059072], [6.163404, 10.2599, 0.003664], [4.109012, 8.210073, 4.113116], [4.109012, 10.261978, 6.165021], [6.159471, 8.211519, 6.163575], [6.160917, 10.261978, 4.113116], [4.107949, 8.211576, 8.214208], [4.109504, 10.261486, 10.264118], [6.159414, 8.211576, 10.265673], [6.159414, 10.263041, 8.214208], [8.207772, 0.000781, 0.003413], [8.207772, 2.057281, 2.059913], [10.244514, -0.003002, 2.063696], [10.244514, 2.061064, -0.00037], [8.206114, 0.001032, 4.115194], [8.209874, 2.05644, 6.163748], [10.258428, 0.001032, 6.167508], [10.253686, 2.056167, 4.119936], [8.209874, 0.001622, 8.213978], [8.206114, 2.05703, 10.262532], [10.253686, 0.001895, 10.25779], [10.258428, 2.05703, 8.210218], [8.206114, 4.112562, 0.003664], [8.209874, 6.161116, 2.059072], [10.253686, 4.117304, 2.058799], [10.258428, 6.164876, 0.003664], [8.208601, 4.110484, 4.113116], [8.210047, 6.160943, 6.163575], [10.260506, 4.110484, 6.165021], [10.260506, 6.162389, 4.113116], [8.210104, 4.109421, 8.214208], [8.210104, 6.160886, 10.265673], [10.260014, 4.110976, 10.264118], [10.261569, 6.160886, 8.214208], [8.209874, 8.211346, 0.004254], [8.206114, 10.2599, 2.059662], [10.258428, 8.207586, 2.059662], [10.253686, 10.255158, 0.004527], [8.210104, 8.211576, 4.112054], [8.210104, 10.263041, 6.163518], [10.261569, 8.211576, 6.163518], [10.260014, 10.261486, 4.113608], [8.210047, 8.211519, 8.214151], [8.208601, 10.261978, 10.26461], [10.260506, 8.210073, 10.26461], [10.260506, 10.261978, 8.212705], [1.027559, 1.029031, 1.031663]]}, "relaxed_by_dft_angstrom": {"symbols": ["Ag", "Ag", "Ag", "Ag", "Ag", "Ag", "Ag", "Ag", "Ag", "Ag", "Ag", "Ag", "Ag", "Ag", "Ag", "Ag", "Ag", "Ag", "Ag", "Ag", "Ag", "Ag", "Ag", "Ag", "Ag", "Ag", "Ag", "Ag", "Ag", "Ag", "Ag", "Ag", "Ag", "Ag", "Ag", "Ag", "Ag", "Ag", "Ag", "Ag", "Ag", "Ag", "Ag", "Ag", "Ag", "Ag", "Ag", "Ag", "Ag", "Ag", "Ag", "Ag", "Ag", "Ag", "Ag", "Ag", "Ag", "Ag", "Ag", "Ag", "Ag", "Ag", "Ag", "Ag", "Ag", "Ag", "Ag", "Ag", "Ag", "Ag", "Ag", "Ag", "Ag", "Ag", "Ag", "Ag", "Ag", "Ag", "Ag", "Ag", "Ag", "Ag", "Ag", "Ag", "Ag", "Ag", "Ag", "Ag", "Ag", "Ag", "Ag", "Ag", "Ag", "Ag", "Ag", "Ag", "Ag", "Ag", "Ag", "Ag", "Ag", "Ag", "Ag", "Ag", "Ag", "Ag", "Ag", "Ag", "H"], "cell": [[12.3144, 0.0, 0.0], [0.0, 12.3144, 0.0], [0.0, 0.0, 12.3144]], "positions": [[-0.055286, -0.053814, -0.051182], [-0.055286, 2.111876, 2.114508], [2.110404, -0.053814, 2.114508], [2.110404, 2.111876, -0.051182], [-0.004766, -0.003294, 4.126962], [-0.000933, 2.057523, 6.165305], [2.056051, 0.000539, 6.165305], [2.059884, 2.061356, 4.126962], [-0.000933, 0.000539, 8.212422], [-0.004766, 2.061356, 10.250764], [2.059884, -0.003294, 10.250764], [2.056051, 2.057523, 8.212422], [-0.004766, 4.12433, -0.000662], [-0.000933, 6.162673, 2.060155], [2.059884, 4.12433, 2.063988], [2.056051, 6.162673, 0.003171], [0.000184, 4.119979, 4.122611], [-0.000321, 6.16193, 6.164562], [2.05595, 4.112764, 6.168042], [2.05595, 6.16541, 4.115396], [-0.000832, 4.112764, 8.209685], [-0.000832, 6.16541, 10.26233], [2.054934, 4.119979, 10.255115], [2.055439, 6.16193, 8.213164], [-0.000933, 8.209789, 0.003171], [-0.004766, 10.248132, 2.063988], [2.056051, 8.209789, 2.060155], [2.059884, 10.248132, -0.000662], [-0.000832, 8.207052, 4.115396], [-0.000832, 10.259698, 6.168042], [2.055439, 8.210532, 6.164562], [2.054934, 10.252483, 4.122611], [-0.000321, 8.210532, 8.213164], [0.000184, 10.252483, 10.255115], [2.05595, 8.207052, 10.26233], [2.05595, 10.259698, 8.209685], [4.122858, -0.003294, -0.000662], [4.122858, 2.061356, 2.063988], [6.161201, 0.000539, 2.060155], [6.161201, 2.057523, 0.003171], [4.118507, 0.001656, 4.122611], [4.111292, 2.057422, 6.168042], [6.160458, 0.001151, 6.164562], [6.163938, 2.057422, 4.115396], [4.111292, 0.00064, 8.209685], [4.118507, 2.056406, 10.255115], [6.163938, 0.00064, 10.26233], [6.160458, 2.056911, 8.213164], [4.118507, 4.119979, 0.004288], [4.111292, 6.16541, 2.060054], [6.163938, 4.112764, 2.060054], [6.160458, 6.16193, 0.003783], [4.108445, 4.109917, 4.112549], [4.108669, 6.160553, 6.163186], [6.159081, 4.110141, 6.163186], [6.159081, 6.160553, 4.112773], [4.110714, 4.112186, 8.21163], [4.110714, 6.163464, 10.262908], [6.161992, 4.112186, 10.262908], [6.160398, 6.16187, 8.213224], [4.111292, 8.207052, 0.003272], [4.118507, 10.252483, 2.059038], [6.160458, 8.210532, 2.059543], [6.163938, 10.259698, 0.003272], [4.110714, 8.208998, 4.114818], [4.110714, 10.260276, 6.166096], [6.160398, 8.210592, 6.164502], [6.161992, 10.260276, 4.114818], [4.108669, 8.211909, 8.214541], [4.108445, 10.262545, 10.265177], [6.159081, 8.211909, 10.264953], [6.159081, 10.262321, 8.214541], [8.208317, 0.000539, 0.003171], [8.208317, 2.057523, 2.060155], [10.24666, -0.003294, 2.063988], [10.24666, 2.061356, -0.000662], [8.20558, 0.00064, 4.115396], [8.20906, 2.056911, 6.164562], [10.258226, 0.00064, 6.168042], [10.251011, 2.056406, 4.122611], [8.20906, 0.001151, 8.213164], [8.20558, 2.057422, 10.26233], [10.251011, 0.001656, 10.255115], [10.258226, 2.057422, 8.209685], [8.20558, 4.112764, 0.003272], [8.20906, 6.16193, 2.059543], [10.251011, 4.119979, 2.059038], [10.258226, 6.16541, 0.003272], [8.207526, 4.112186, 4.114818], [8.20912, 6.16187, 6.164502], [10.258804, 4.112186, 6.166096], [10.258804, 6.163464, 4.114818], [8.210437, 4.110141, 8.214541], [8.210437, 6.160553, 10.264953], [10.261073, 4.109917, 10.265177], [10.260849, 6.160553, 8.214541], [8.20906, 8.210532, 0.003783], [8.20558, 10.259698, 2.060054], [10.258226, 8.207052, 2.060054], [10.251011, 10.252483, 0.004288], [8.210437, 8.211909, 4.112773], [8.210437, 10.262321, 6.163186], [10.260849, 8.211909, 6.163186], [10.261073, 10.262545, 4.112549], [8.20912, 8.210592, 8.213224], [8.207526, 10.260276, 10.262908], [10.258804, 8.208998, 10.262908], [10.258804, 10.260276, 8.21163], [1.027559, 1.029031, 1.031663]]}}, {"cell": "grain with one H", "site": "in place of one Ag, 3 neighbours at 1.88 Å and the next at 3.26", "energy_from_the_grain_eV": 0.668, "k_mesh": [6, 6, 6], "energy_eV": -813636.1368949122, "stress_GPa": [[0.1781, 0.0014, 0.0014], [0.0014, 0.1781, -0.0014], [0.0014, -0.0014, 0.1781]], "total_site_moment_bohr_magnetons": 0.0, "start_made_by": "relaxation in the learned potential PET-OMat", "start_angstrom": {"symbols": ["H", "Ag", "Ag", "Ag", "Ag", "Ag", "Ag", "Ag", "Ag", "Ag", "Ag", "Ag", "Ag", "Ag", "Ag", "Ag", "Ag", "Ag", "Ag", "Ag", "Ag", "Ag", "Ag", "Ag", "Ag", "Ag", "Ag", "Ag", "Ag", "Ag", "Ag", "Ag", "Ag", "Ag", "Ag", "Ag", "Ag", "Ag", "Ag", "Ag", "Ag", "Ag", "Ag", "Ag", "Ag", "Ag", "Ag", "Ag", "Ag", "Ag", "Ag", "Ag", "Ag", "Ag", "Ag", "Ag", "Ag", "Ag", "Ag", "Ag", "Ag", "Ag", "Ag", "Ag", "Ag", "Ag", "Ag", "Ag", "Ag", "Ag", "Ag", "Ag", "Ag", "Ag", "Ag", "Ag", "Ag", "Ag", "Ag", "Ag", "Ag", "Ag", "Ag", "Ag", "Ag", "Ag", "Ag", "Ag", "Ag", "Ag", "Ag", "Ag", "Ag", "Ag", "Ag", "Ag", "Ag", "Ag", "Ag", "Ag", "Ag", "Ag", "Ag", "Ag", "Ag", "Ag", "Ag", "Ag"], "cell": [[12.3144, 0.0, 0.0], [0.0, 12.3144, 0.0], [0.0, 0.0, 12.3144]], "positions": [[0.89017, -0.886525, -0.883253], [-0.006333, 2.041468, 2.04474], [2.032458, 0.018486, 2.065379], [2.032458, 2.062107, 0.021758], [-0.00892, 0.012565, 4.112322], [-0.008304, 2.066156, 6.16827], [2.044558, 0.011892, 6.170871], [2.039744, 2.061806, 4.114171], [-0.013378, 0.017022, 8.212244], [-0.014841, 2.062107, 10.288859], [2.036187, 0.036142, 10.285129], [2.040243, 2.05668, 8.232729], [-0.00892, 4.10905, 0.015837], [-0.008304, 6.164998, 2.069428], [2.039744, 4.110899, 2.065078], [2.044558, 6.167599, 0.015164], [-0.00812, 4.117286, 4.120558], [-0.008103, 6.172043, 6.175315], [2.045135, 4.110266, 6.171075], [2.045135, 6.167802, 4.113538], [-0.007817, 4.120808, 8.220031], [-0.008248, 6.167599, 10.276758], [2.041482, 4.108498, 10.279835], [2.045795, 6.162082, 8.221198], [-0.013378, 8.208972, 0.020294], [-0.014841, 10.285587, 2.065379], [2.040243, 8.229457, 2.059952], [2.036187, 10.281857, 0.039414], [-0.007817, 8.216759, 4.12408], [-0.008248, 10.273486, 6.170871], [2.045795, 8.217926, 6.165354], [2.041482, 10.276563, 4.11177], [-0.004169, 8.228231, 8.231503], [-0.032497, 10.281857, 10.285129], [2.048509, 8.208293, 10.272808], [2.048509, 10.269536, 8.211565], [4.109073, 0.017022, 0.020294], [4.091949, 2.061974, 2.065246], [6.153046, 0.011948, 2.069428], [6.153046, 2.066156, 0.01522], [4.101285, 0.011462, 4.12408], [4.095516, 2.062731, 6.171438], [6.146002, 0.011748, 6.175315], [6.151579, 2.063445, 4.115834], [4.089813, 0.007814, 8.231503], [4.088588, 2.05668, 10.281074], [6.150445, 0.011892, 10.276758], [6.149878, 2.062731, 8.2258], [4.101285, 4.120808, 0.014734], [4.095516, 6.168166, 2.066003], [6.151579, 4.112562, 2.066717], [6.146002, 6.172043, 0.01502], [4.095279, 4.113279, 4.116551], [4.097314, 6.166623, 6.169895], [6.150761, 4.114083, 6.170555], [6.150761, 6.167283, 4.117356], [4.096176, 4.112204, 8.22514], [4.100118, 6.162082, 10.275522], [6.150242, 4.110266, 10.276182], [6.151421, 6.166623, 8.224002], [4.089813, 8.228231, 0.011086], [4.088588, 10.277801, 2.059952], [6.149878, 8.222528, 2.066003], [6.150445, 10.273486, 0.015164], [4.096176, 8.221868, 4.115476], [4.100118, 10.272249, 6.165354], [6.151421, 8.22073, 6.169895], [6.150242, 10.27291, 4.113538], [4.098968, 8.219077, 8.222349], [4.109751, 10.269536, 10.272808], [6.155963, 8.217926, 10.275522], [6.155963, 10.272249, 8.221198], [8.208994, 0.012565, 0.015837], [8.212943, 2.057528, 2.0608], [10.276577, 0.009978, 2.04474], [10.276577, 2.041468, 0.01325], [8.200759, 0.011765, 4.120558], [8.205482, 2.063445, 6.169737], [10.251888, 0.011948, 6.16827], [10.260517, 2.057528, 4.108373], [8.197237, 0.011462, 8.220031], [8.207146, 2.061806, 10.281573], [10.255938, 0.018486, 10.288859], [10.256071, 2.061974, 8.229368], [8.200759, 4.117286, 0.015037], [8.205482, 6.166465, 2.066717], [10.260517, 4.105101, 2.0608], [10.251888, 6.164998, 0.01522], [8.206468, 4.111577, 4.114849], [8.203961, 6.167283, 6.170555], [10.254599, 4.112562, 6.169737], [10.254599, 6.166465, 4.115834], [8.204765, 4.113279, 8.226037], [8.207779, 6.167802, 10.276182], [10.256239, 4.110899, 10.281573], [10.255313, 6.168166, 8.2258], [8.197237, 8.216759, 0.014734], [8.207146, 10.278301, 2.065078], [10.256071, 8.226096, 2.065246], [10.255938, 10.285587, 0.021758], [8.204765, 8.222765, 4.116551], [8.207779, 10.27291, 6.171075], [10.255313, 8.222528, 6.171438], [10.256239, 10.278301, 4.114171], [8.20584, 8.221868, 8.22514], [8.209546, 10.276563, 10.279835], [10.261364, 8.229457, 10.281074], [10.261364, 10.277801, 8.232729]]}, "relaxed_by_dft_angstrom": {"symbols": ["H", "Ag", "Ag", "Ag", "Ag", "Ag", "Ag", "Ag", "Ag", "Ag", "Ag", "Ag", "Ag", "Ag", "Ag", "Ag", "Ag", "Ag", "Ag", "Ag", "Ag", "Ag", "Ag", "Ag", "Ag", "Ag", "Ag", "Ag", "Ag", "Ag", "Ag", "Ag", "Ag", "Ag", "Ag", "Ag", "Ag", "Ag", "Ag", "Ag", "Ag", "Ag", "Ag", "Ag", "Ag", "Ag", "Ag", "Ag", "Ag", "Ag", "Ag", "Ag", "Ag", "Ag", "Ag", "Ag", "Ag", "Ag", "Ag", "Ag", "Ag", "Ag", "Ag", "Ag", "Ag", "Ag", "Ag", "Ag", "Ag", "Ag", "Ag", "Ag", "Ag", "Ag", "Ag", "Ag", "Ag", "Ag", "Ag", "Ag", "Ag", "Ag", "Ag", "Ag", "Ag", "Ag", "Ag", "Ag", "Ag", "Ag", "Ag", "Ag", "Ag", "Ag", "Ag", "Ag", "Ag", "Ag", "Ag", "Ag", "Ag", "Ag", "Ag", "Ag", "Ag", "Ag", "Ag", "Ag"], "cell": [[12.3144, 0.0, 0.0], [0.0, 12.3144, 0.0], [0.0, 0.0, 12.3144]], "positions": [[0.866891, -0.863246, -0.859974], [-0.006159, 2.036677, 2.039949], [2.027697, 0.018767, 2.06096], [2.027697, 2.057688, 0.022039], [-0.009318, 0.012962, 4.1068], [-0.008631, 2.063442, 6.166413], [2.043336, 0.013044, 6.169464], [2.039709, 2.061168, 4.112455], [-0.013044, 0.016688, 8.215506], [-0.015122, 2.057688, 10.293619], [2.034405, 0.041775, 10.286912], [2.039457, 2.058602, 8.232441], [-0.009318, 4.103528, 0.016235], [-0.008631, 6.163141, 2.066714], [2.039709, 4.109183, 2.064441], [2.043336, 6.166192, 0.016316], [-0.007641, 4.115706, 4.118978], [-0.007707, 6.171972, 6.175244], [2.045287, 4.109596, 6.170156], [2.045287, 6.166884, 4.112868], [-0.007569, 4.11697, 8.220279], [-0.009399, 6.166192, 10.277981], [2.041082, 4.109911, 10.280234], [2.0443, 6.162454, 8.221607], [-0.013044, 8.212234, 0.01996], [-0.015122, 10.290347, 2.06096], [2.039457, 8.229169, 2.061874], [2.034405, 10.28364, 0.045047], [-0.007569, 8.217006, 4.120242], [-0.009399, 10.274709, 6.169464], [2.0443, 8.218335, 6.165726], [2.041082, 10.276962, 4.113183], [-0.005674, 8.230451, 8.233723], [-0.038131, 10.28364, 10.286912], [2.047196, 8.211414, 10.27412], [2.047196, 10.270848, 8.214687], [4.10581, 0.016688, 0.01996], [4.090789, 2.060011, 2.063283], [6.154904, 0.012276, 2.066714], [6.154904, 2.063442, 0.015548], [4.101038, 0.011214, 4.120242], [4.096904, 2.062127, 6.17002], [6.146072, 0.011351, 6.175244], [6.151935, 2.062649, 4.114789], [4.087593, 0.009318, 8.233723], [4.088875, 2.058602, 10.28186], [6.151852, 0.013044, 10.277981], [6.151296, 2.062127, 8.224413], [4.101038, 4.11697, 0.014486], [4.096904, 6.166748, 2.065399], [6.151935, 4.111517, 2.065921], [6.146072, 6.171972, 0.014623], [4.096306, 4.112738, 4.11601], [4.097324, 6.167272, 6.170544], [6.15172, 4.114034, 6.169596], [6.15172, 6.166324, 4.117306], [4.097643, 4.112798, 8.223674], [4.09971, 6.162454, 10.277016], [6.151161, 4.109596, 10.27603], [6.150773, 6.167272, 8.223992], [4.087593, 8.230451, 0.01259], [4.088875, 10.278588, 2.061874], [6.151296, 8.221141, 2.065399], [6.151852, 10.274709, 0.016316], [4.097643, 8.220402, 4.11607], [4.09971, 10.273744, 6.165726], [6.150773, 8.22072, 6.170544], [6.151161, 10.272758, 4.112868], [4.09725, 8.220794, 8.224066], [4.10663, 10.270848, 10.27412], [6.155591, 8.218335, 10.277016], [6.155591, 10.273744, 8.221607], [8.214516, 0.012962, 0.016235], [8.214207, 2.057503, 2.060775], [10.281368, 0.009804, 2.039949], [10.281368, 2.036677, 0.013076], [8.202339, 0.011286, 4.118978], [8.206528, 2.062649, 6.169382], [10.254602, 0.012276, 6.166413], [10.260542, 2.057503, 4.107109], [8.201075, 0.011214, 8.220279], [8.208861, 2.061168, 10.281607], [10.260357, 0.018767, 10.293619], [10.258034, 2.060011, 8.230528], [8.202339, 4.115706, 0.014558], [8.206528, 6.16611, 2.065921], [10.260542, 4.103837, 2.060775], [10.254602, 6.163141, 0.015548], [8.206365, 4.111679, 4.114951], [8.20401, 6.166324, 6.169596], [10.255396, 4.111517, 6.169382], [10.255396, 6.16611, 4.114789], [8.205306, 4.112738, 8.225011], [8.208448, 6.166884, 10.27603], [10.256876, 4.109183, 10.281607], [10.255917, 6.166748, 8.224413], [8.201075, 8.217006, 0.014486], [8.208861, 10.278335, 2.064441], [10.258034, 8.227256, 2.063283], [10.260357, 10.290347, 0.022039], [8.205306, 8.221739, 4.11601], [8.208448, 10.272758, 6.170156], [10.255917, 8.221141, 6.17002], [10.256876, 10.278335, 4.112455], [8.205246, 8.220402, 8.223674], [8.208134, 10.276962, 10.280234], [10.259442, 8.229169, 10.28186], [10.259442, 10.278588, 8.232441]]}}, {"cell": "clean Σ5(210) tilt boundary", "dft_version": "0.2.0", "k_mesh": [4, 4, 2], "energy_eV": -669141.2362920506, "stress_GPa": [[1.3057, 0.0132, -0.051], [0.0132, 1.2014, -0.0034], [-0.051, -0.0034, -0.1308]], "total_site_moment_bohr_magnetons": 0.0, "start_made_by": "relaxation in the learned potential PET-OMat", "start_angstrom": {"symbols": ["Ag", "Ag", "Ag", "Ag", "Ag", "Ag", "Ag", "Ag", "Ag", "Ag", "Ag", "Ag", "Ag", "Ag", "Ag", "Ag", "Ag", "Ag", "Ag", "Ag", "Ag", "Ag", "Ag", "Ag", "Ag", "Ag", "Ag", "Ag", "Ag", "Ag", "Ag", "Ag", "Ag", "Ag", "Ag", "Ag", "Ag", "Ag", "Ag", "Ag", "Ag", "Ag", "Ag", "Ag", "Ag", "Ag", "Ag", "Ag", "Ag", "Ag", "Ag", "Ag", "Ag", "Ag", "Ag", "Ag", "Ag", "Ag", "Ag", "Ag", "Ag", "Ag", "Ag", "Ag", "Ag", "Ag", "Ag", "Ag", "Ag", "Ag", "Ag", "Ag", "Ag", "Ag", "Ag", "Ag", "Ag", "Ag", "Ag", "Ag", "Ag", "Ag", "Ag", "Ag", "Ag", "Ag", "Ag", "Ag"], "cell": [[8.2096, 0.0, 0.0], [0.0, 9.178612, 0.0], [-2.086607, -0.99435, 21.018016]], "positions": [[4.089024, 8.256293, 16.627989], [6.142003, 0.903099, 17.234686], [4.088238, 2.681106, 18.264628], [4.086568, -0.025591, 19.234458], [6.138613, 1.785437, 20.091038], [6.138216, -0.969937, 21.029287], [2.067226, 1.858345, 0.949521], [4.119271, 3.669373, 1.806101], [4.117601, 0.962676, 2.775931], [2.063837, 2.740683, 3.805873], [2.064415, -0.023205, 4.41257], [4.09485, 1.889257, 15.314004], [6.152598, 3.696164, 14.006377], [2.047159, 0.931087, 13.394127], [4.10083, 2.707846, 12.372194], [4.102263, 0.012988, 11.399989], [2.05052, 1.821891, 10.520279], [4.103576, 3.630794, 9.64057], [4.10501, 0.935936, 8.668365], [6.158681, 2.712695, 7.646432], [2.053241, -0.052382, 7.034182], [4.11099, 1.754525, 5.726555], [6.141424, 3.666987, 16.627989], [-0.015197, 5.492405, 17.234686], [6.140638, 7.270412, 18.264628], [6.138968, 4.563715, 19.234458], [-0.018587, 6.374743, 20.091038], [-0.018984, 3.619369, 21.029287], [4.119626, 6.447651, 0.949521], [6.171671, 8.258678, 1.806101], [6.170001, 5.551982, 2.775931], [4.116237, 7.329989, 3.805873], [4.116815, 4.566101, 4.41257], [6.14725, 6.478562, 15.314004], [-0.004602, 8.28547, 14.006377], [4.099559, 5.520393, 13.394127], [6.15323, 7.297152, 12.372194], [6.154663, 4.602294, 11.399989], [4.10292, 6.411197, 10.520279], [6.155976, 8.2201, 9.64057], [6.15741, 5.525242, 8.668365], [0.001481, 7.302001, 7.646432], [4.105641, 4.536924, 7.034182], [6.16339, 6.343831, 5.726555], [-0.015776, 8.256293, 16.627989], [2.037203, 0.903099, 17.234686], [-0.016562, 2.681106, 18.264628], [-0.018232, -0.025591, 19.234458], [2.033813, 1.785437, 20.091038], [2.033416, -0.969937, 21.029287], [6.172026, 1.858345, 0.949521], [0.014471, 3.669373, 1.806101], [0.012801, 0.962676, 2.775931], [6.168637, 2.740683, 3.805873], [6.169215, -0.023205, 4.41257], [-0.00995, 1.889257, 15.314004], [2.047798, 3.696164, 14.006377], [6.151959, 0.931087, 13.394127], [-0.00397, 2.707846, 12.372194], [-0.002537, 0.012988, 11.399989], [6.15532, 1.821891, 10.520279], [-0.001224, 3.630794, 9.64057], [0.00021, 0.935936, 8.668365], [2.053881, 2.712695, 7.646432], [6.158041, -0.052382, 7.034182], [0.00619, 1.754525, 5.726555], [2.036624, 3.666987, 16.627989], [4.089603, 5.492405, 17.234686], [2.035838, 7.270412, 18.264628], [2.034168, 4.563715, 19.234458], [4.086213, 6.374743, 20.091038], [4.085816, 3.619369, 21.029287], [0.014826, 6.447651, 0.949521], [2.066871, 8.258678, 1.806101], [2.065201, 5.551982, 2.775931], [0.011437, 7.329989, 3.805873], [0.012015, 4.566101, 4.41257], [2.04245, 6.478562, 15.314004], [4.100198, 8.28547, 14.006377], [-0.005241, 5.520393, 13.394127], [2.04843, 7.297152, 12.372194], [2.049863, 4.602294, 11.399989], [-0.00188, 6.411197, 10.520279], [2.051176, 8.2201, 9.64057], [2.05261, 5.525242, 8.668365], [4.106281, 7.302001, 7.646432], [0.000841, 4.536924, 7.034182], [2.05859, 6.343831, 5.726555]]}, "relaxed_by_dft_angstrom": {"symbols": ["Ag", "Ag", "Ag", "Ag", "Ag", "Ag", "Ag", "Ag", "Ag", "Ag", "Ag", "Ag", "Ag", "Ag", "Ag", "Ag", "Ag", "Ag", "Ag", "Ag", "Ag", "Ag", "Ag", "Ag", "Ag", "Ag", "Ag", "Ag", "Ag", "Ag", "Ag", "Ag", "Ag", "Ag", "Ag", "Ag", "Ag", "Ag", "Ag", "Ag", "Ag", "Ag", "Ag", "Ag", "Ag", "Ag", "Ag", "Ag", "Ag", "Ag", "Ag", "Ag", "Ag", "Ag", "Ag", "Ag", "Ag", "Ag", "Ag", "Ag", "Ag", "Ag", "Ag", "Ag", "Ag", "Ag", "Ag", "Ag", "Ag", "Ag", "Ag", "Ag", "Ag", "Ag", "Ag", "Ag", "Ag", "Ag", "Ag", "Ag", "Ag", "Ag", "Ag", "Ag", "Ag", "Ag", "Ag", "Ag"], "cell": [[8.2096, 0.0, 0.0], [0.0, 9.178612, 0.0], [-2.086607, -0.99435, 21.018016]], "positions": [[4.089024, 8.256293, 16.627989], [6.142003, 0.903099, 17.234686], [4.088238, 2.681106, 18.264628], [4.086568, -0.025591, 19.234458], [6.138613, 1.785437, 20.091038], [6.138216, -0.969937, 21.029287], [2.067226, 1.858345, 0.949521], [4.119271, 3.669373, 1.806101], [4.117601, 0.962676, 2.775931], [2.063837, 2.740683, 3.805873], [2.064415, -0.023205, 4.41257], [4.09485, 1.889257, 15.314004], [6.152598, 3.696164, 14.006377], [2.047159, 0.931087, 13.394127], [4.10083, 2.707846, 12.372194], [4.102263, 0.012988, 11.399989], [2.05052, 1.821891, 10.520279], [4.103576, 3.630794, 9.64057], [4.10501, 0.935936, 8.668365], [6.158681, 2.712695, 7.646432], [2.053241, -0.052382, 7.034182], [4.11099, 1.754525, 5.726555], [6.141424, 3.666987, 16.627989], [-0.015197, 5.492405, 17.234686], [6.140638, 7.270412, 18.264628], [6.138968, 4.563715, 19.234458], [-0.018587, 6.374743, 20.091038], [-0.018984, 3.619369, 21.029287], [4.119626, 6.447651, 0.949521], [6.171671, 8.258679, 1.806101], [6.170001, 5.551982, 2.775931], [4.116237, 7.329989, 3.805873], [4.116815, 4.566101, 4.41257], [6.14725, 6.478563, 15.314004], [-0.004602, 8.28547, 14.006377], [4.099559, 5.520393, 13.394127], [6.15323, 7.297152, 12.372194], [6.154663, 4.602294, 11.399989], [4.10292, 6.411197, 10.520279], [6.155976, 8.2201, 9.64057], [6.15741, 5.525242, 8.668365], [0.001481, 7.302001, 7.646432], [4.105641, 4.536924, 7.034182], [6.16339, 6.343831, 5.726555], [-0.015776, 8.256293, 16.627989], [2.037203, 0.903099, 17.234686], [-0.016562, 2.681106, 18.264628], [-0.018232, -0.025591, 19.234458], [2.033813, 1.785437, 20.091038], [2.033416, -0.969937, 21.029287], [6.172026, 1.858345, 0.949521], [0.014471, 3.669373, 1.806101], [0.012801, 0.962676, 2.775931], [6.168637, 2.740683, 3.805873], [6.169215, -0.023205, 4.41257], [-0.00995, 1.889257, 15.314004], [2.047798, 3.696164, 14.006377], [6.151959, 0.931087, 13.394127], [-0.00397, 2.707846, 12.372194], [-0.002537, 0.012988, 11.399989], [6.15532, 1.821891, 10.520279], [-0.001224, 3.630794, 9.64057], [0.00021, 0.935936, 8.668365], [2.053881, 2.712695, 7.646432], [6.158041, -0.052382, 7.034182], [0.00619, 1.754525, 5.726555], [2.036624, 3.666987, 16.627989], [4.089603, 5.492405, 17.234686], [2.035838, 7.270412, 18.264628], [2.034168, 4.563715, 19.234458], [4.086213, 6.374743, 20.091038], [4.085816, 3.619369, 21.029287], [0.014826, 6.447651, 0.949521], [2.066871, 8.258679, 1.806101], [2.065201, 5.551982, 2.775931], [0.011437, 7.329989, 3.805873], [0.012015, 4.566101, 4.41257], [2.04245, 6.478563, 15.314004], [4.100198, 8.28547, 14.006377], [-0.005241, 5.520393, 13.394127], [2.04843, 7.297152, 12.372194], [2.049863, 4.602294, 11.399989], [-0.00188, 6.411197, 10.520279], [2.051176, 8.2201, 9.64057], [2.05261, 5.525242, 8.668365], [4.106281, 7.302001, 7.646432], [0.000841, 4.536924, 7.034182], [2.05859, 6.343831, 5.726555]]}}, {"cell": "Σ5(210) tilt boundary with one H", "site": "interstitial, 4 neighbours at 1.91–2.20 Å and the next at 2.63", "energy_from_the_grain_eV": -0.237, "k_mesh": [4, 4, 2], "energy_eV": -669156.7156814386, "stress_GPa": [[1.1614, 0.0293, 0.0086], [0.0293, 0.9679, 0.0506], [0.0086, 0.0506, -0.256]], "total_site_moment_bohr_magnetons": 0.0, "start_made_by": "relaxation in the learned potential PET-OMat", "start_angstrom": {"symbols": ["Ag", "Ag", "Ag", "Ag", "Ag", "Ag", "Ag", "Ag", "Ag", "Ag", "Ag", "Ag", "Ag", "Ag", "Ag", "Ag", "Ag", "Ag", "Ag", "Ag", "Ag", "Ag", "Ag", "Ag", "Ag", "Ag", "Ag", "Ag", "Ag", "Ag", "Ag", "Ag", "Ag", "Ag", "Ag", "Ag", "Ag", "Ag", "Ag", "Ag", "Ag", "Ag", "Ag", "Ag", "Ag", "Ag", "Ag", "Ag", "Ag", "Ag", "Ag", "Ag", "Ag", "Ag", "Ag", "Ag", "Ag", "Ag", "Ag", "Ag", "Ag", "Ag", "Ag", "Ag", "Ag", "Ag", "Ag", "Ag", "Ag", "Ag", "Ag", "Ag", "Ag", "Ag", "Ag", "Ag", "Ag", "Ag", "Ag", "Ag", "Ag", "Ag", "Ag", "Ag", "Ag", "Ag", "Ag", "Ag", "H"], "cell": [[8.2096, 0.0, 0.0], [0.0, 9.178612, 0.0], [-2.086607, -0.99435, 21.018016]], "positions": [[4.090272, 8.23673, 16.631197], [6.148585, 0.866787, 17.264826], [4.092539, 2.641843, 18.284242], [4.081748, -0.060362, 19.249493], [6.133999, 1.756121, 20.111036], [6.128439, -1.00108, 21.04025], [2.063102, 1.835809, 0.95638], [4.111883, 3.650404, 1.811429], [4.114136, 0.946823, 2.785681], [2.061593, 2.728688, 3.80556], [2.0581, -0.033714, 4.416261], [4.139473, 1.842015, 15.326124], [6.191938, 3.722228, 14.007699], [2.07461, 0.977978, 13.402927], [4.127666, 2.73815, 12.372857], [4.12299, 0.049078, 11.39385], [2.073523, 1.853556, 10.520791], [4.123827, 3.662109, 9.639417], [4.126701, 0.970775, 8.669486], [6.176112, 2.74665, 7.641186], [2.074056, -0.018158, 7.03574], [4.116564, 1.765271, 5.728244], [6.156718, 3.621427, 16.633994], [-0.037807, 5.462921, 17.283936], [6.12021, 7.238119, 18.272713], [6.118429, 4.530063, 19.24031], [-0.029601, 6.344218, 20.107011], [-0.031823, 3.593778, 21.045324], [4.112784, 6.427508, 0.962278], [6.164755, 8.23771, 1.81156], [6.16577, 5.537407, 2.78597], [4.113321, 7.318702, 3.812256], [4.113124, 4.553698, 4.415838], [6.179447, 6.48287, 15.310831], [0.025885, 8.323311, 14.009115], [4.149523, 5.565706, 13.355602], [6.176978, 7.347812, 12.360861], [6.175363, 4.632913, 11.396344], [4.123011, 6.445808, 10.511524], [6.175923, 8.254062, 9.63435], [6.17489, 5.556796, 8.667468], [0.018164, 7.33729, 7.636158], [4.121257, 4.568348, 7.035685], [6.170632, 6.351638, 5.729135], [-0.024296, 8.21785, 16.63564], [2.030332, 0.85841, 17.247398], [-0.01919, 2.643664, 18.294157], [-0.032792, -0.064005, 19.249036], [2.030123, 1.752366, 20.097549], [2.025982, -0.995237, 21.043802], [6.165761, 1.835154, 0.957514], [0.006508, 3.648945, 1.819918], [0.008898, 0.947038, 2.779302], [6.165745, 2.727475, 3.808943], [6.168989, -0.036648, 4.414622], [-0.010019, 1.875002, 15.320146], [2.077212, 3.746803, 14.018965], [6.181617, 0.963047, 13.377324], [0.040326, 2.743028, 12.379888], [0.019072, 0.049572, 11.397088], [6.182001, 1.859109, 10.520595], [0.019232, 3.662192, 9.642581], [0.019646, 0.969973, 8.668125], [2.070118, 2.745378, 7.649066], [6.175369, -0.017098, 7.034204], [0.015841, 1.765372, 5.7278], [2.005419, 3.587269, 16.660096], [4.082138, 5.458366, 17.21777], [2.030575, 7.251435, 18.288778], [2.025903, 4.531894, 19.258105], [4.075342, 6.339602, 20.092326], [4.077196, 3.591309, 21.047089], [0.005659, 6.423881, 0.955378], [2.059867, 8.239734, 1.815091], [2.060556, 5.537081, 2.783658], [0.009829, 7.316398, 3.806158], [0.009013, 4.554479, 4.420227], [2.008403, 6.58528, 15.295303], [4.128134, 8.323339, 14.003821], [-0.001768, 5.562912, 13.350916], [2.071034, 7.341913, 12.359461], [2.072924, 4.635134, 11.400221], [0.018092, 6.447783, 10.505734], [2.071577, 8.255341, 9.637212], [2.072081, 5.559504, 8.669528], [4.123741, 7.334777, 7.639198], [0.020156, 4.570201, 7.039747], [2.066493, 6.353466, 5.728439], [2.781363, 4.846855, 15.477861]]}, "relaxed_by_dft_angstrom": {"symbols": ["Ag", "Ag", "Ag", "Ag", "Ag", "Ag", "Ag", "Ag", "Ag", "Ag", "Ag", "Ag", "Ag", "Ag", "Ag", "Ag", "Ag", "Ag", "Ag", "Ag", "Ag", "Ag", "Ag", "Ag", "Ag", "Ag", "Ag", "Ag", "Ag", "Ag", "Ag", "Ag", "Ag", "Ag", "Ag", "Ag", "Ag", "Ag", "Ag", "Ag", "Ag", "Ag", "Ag", "Ag", "Ag", "Ag", "Ag", "Ag", "Ag", "Ag", "Ag", "Ag", "Ag", "Ag", "Ag", "Ag", "Ag", "Ag", "Ag", "Ag", "Ag", "Ag", "Ag", "Ag", "Ag", "Ag", "Ag", "Ag", "Ag", "Ag", "Ag", "Ag", "Ag", "Ag", "Ag", "Ag", "Ag", "Ag", "Ag", "Ag", "Ag", "Ag", "Ag", "Ag", "Ag", "Ag", "Ag", "Ag", "H"], "cell": [[8.2096, 0.0, 0.0], [0.0, 9.178612, 0.0], [-2.086607, -0.99435, 21.018016]], "positions": [[4.09287, 8.22567, 16.631067], [6.144475, 0.859401, 17.256198], [4.091462, 2.635965, 18.280761], [4.080427, -0.063807, 19.250402], [6.133215, 1.75384, 20.108459], [6.12834, -1.002785, 21.042506], [2.064439, 1.835256, 0.96178], [4.111163, 3.651765, 1.810439], [4.114831, 0.951116, 2.790443], [2.062634, 2.736551, 3.815913], [2.058846, -0.030158, 4.418863], [4.144099, 1.818324, 15.323491], [6.188005, 3.719929, 14.01272], [2.075955, 0.970396, 13.412215], [4.124578, 2.736213, 12.376236], [4.120246, 0.046317, 11.392975], [2.07256, 1.853855, 10.519666], [4.120804, 3.662967, 9.640451], [4.125814, 0.973693, 8.667778], [6.174636, 2.754928, 7.629057], [2.074107, -0.008702, 7.031968], [4.116716, 1.781687, 5.728864], [6.155428, 3.616664, 16.632596], [-0.037306, 5.454896, 17.274733], [6.119997, 7.230139, 18.270298], [6.118155, 4.52413, 19.240433], [-0.02816, 6.341259, 20.103171], [-0.032123, 3.593171, 21.042815], [4.112714, 6.427227, 0.966741], [6.164527, 8.238648, 1.810573], [6.165649, 5.541819, 2.790052], [4.114014, 7.325382, 3.823384], [4.113221, 4.557529, 4.418392], [6.184753, 6.463583, 15.30886], [0.021501, 8.318897, 14.013757], [4.149836, 5.561026, 13.347722], [6.17596, 7.343097, 12.360628], [6.172169, 4.629143, 11.394345], [4.120528, 6.445897, 10.507193], [6.1755, 8.25398, 9.634132], [6.175341, 5.558664, 8.664228], [0.01855, 7.345572, 7.625331], [4.121757, 4.578461, 7.032407], [6.171305, 6.367691, 5.728862], [-0.028045, 8.215142, 16.635795], [2.033116, 0.846853, 17.235134], [-0.018492, 2.636699, 18.287963], [-0.034313, -0.06658, 19.251337], [2.029171, 1.751832, 20.095277], [2.026044, -0.994618, 21.044408], [6.164694, 1.834934, 0.96062], [0.007023, 3.649949, 1.819102], [0.009538, 0.951038, 2.783642], [6.166662, 2.735866, 3.81708], [6.168774, -0.031222, 4.417402], [-0.017493, 1.856982, 15.322112], [2.079949, 3.74034, 14.023798], [6.18073, 0.958263, 13.378121], [0.040232, 2.740736, 12.384163], [0.016526, 0.049247, 11.396276], [6.177824, 1.858588, 10.517998], [0.019125, 3.662949, 9.644529], [0.018981, 0.973369, 8.66405], [2.070904, 2.755287, 7.641439], [6.174857, -0.009243, 7.030657], [0.017385, 1.779957, 5.72662], [2.005763, 3.574867, 16.657374], [4.084085, 5.448526, 17.219757], [2.028202, 7.251147, 18.284651], [2.02463, 4.532357, 19.255319], [4.073754, 6.338005, 20.090572], [4.076555, 3.591816, 21.046237], [0.006309, 6.422974, 0.959834], [2.060664, 8.239708, 1.81442], [2.061204, 5.539671, 2.787846], [0.010135, 7.323885, 3.814837], [0.008841, 4.560491, 4.421773], [1.995882, 6.586687, 15.29127], [4.131044, 8.31409, 14.009953], [0.000837, 5.555709, 13.34681], [2.070324, 7.345921, 12.360353], [2.070663, 4.637091, 11.40324], [0.017825, 6.447523, 10.502435], [2.069359, 8.256707, 9.636251], [2.070364, 5.561404, 8.667766], [4.122861, 7.343519, 7.63211], [0.020162, 4.576575, 7.035414], [2.067711, 6.367086, 5.72741], [2.825107, 4.86373, 15.512653]]}}, {"cell": "Σ5(210) tilt boundary with one H", "site": "interstitial, 6 neighbours at 1.97–2.40 Å and the next at 3.65", "energy_from_the_grain_eV": -0.167, "k_mesh": [4, 4, 2], "energy_eV": -669156.6451569183, "stress_GPa": [[1.1914, 0.0109, -0.044], [0.0109, 1.0076, 0.0009], [-0.044, 0.0009, -0.3022]], "total_site_moment_bohr_magnetons": 0.0, "start_made_by": "relaxation in the learned potential PET-OMat", "start_angstrom": {"symbols": ["Ag", "Ag", "Ag", "Ag", "Ag", "Ag", "Ag", "Ag", "Ag", "Ag", "Ag", "Ag", "Ag", "Ag", "Ag", "Ag", "Ag", "Ag", "Ag", "Ag", "Ag", "Ag", "Ag", "Ag", "Ag", "Ag", "Ag", "Ag", "Ag", "Ag", "Ag", "Ag", "Ag", "Ag", "Ag", "Ag", "Ag", "Ag", "Ag", "Ag", "Ag", "Ag", "Ag", "Ag", "Ag", "Ag", "Ag", "Ag", "Ag", "Ag", "Ag", "Ag", "Ag", "Ag", "Ag", "Ag", "Ag", "Ag", "Ag", "Ag", "Ag", "Ag", "Ag", "Ag", "Ag", "Ag", "Ag", "Ag", "Ag", "Ag", "Ag", "Ag", "Ag", "Ag", "Ag", "Ag", "Ag", "Ag", "Ag", "Ag", "Ag", "Ag", "Ag", "Ag", "Ag", "Ag", "Ag", "Ag", "H"], "cell": [[8.2096, 0.0, 0.0], [0.0, 9.178612, 0.0], [-2.086607, -0.99435, 21.018016]], "positions": [[4.087693, 8.251621, 16.634261], [6.141362, 0.898267, 17.235758], [4.088104, 2.675976, 18.263164], [4.086722, -0.026428, 19.238243], [6.139197, 1.784743, 20.090021], [6.138136, -0.967328, 21.034334], [2.068277, 1.860122, 0.948857], [4.119231, 3.67145, 1.806528], [4.117583, 0.975448, 2.787891], [2.060692, 2.752682, 3.806327], [2.056683, -0.007049, 4.419841], [4.094536, 1.891874, 15.317219], [6.150279, 3.70562, 14.01678], [2.046977, 0.941231, 13.402216], [4.101568, 2.720121, 12.377993], [4.102826, 0.026106, 11.405545], [2.053583, 1.834637, 10.533745], [4.103546, 3.645886, 9.646345], [4.104674, 0.959027, 8.672245], [6.160583, 2.738273, 7.657757], [2.043921, -0.024528, 7.042498], [4.111455, 1.769618, 5.733518], [6.140158, 3.663567, 16.633918], [-0.015631, 5.490213, 17.238616], [6.141074, 7.270591, 18.271225], [6.140067, 4.566397, 19.232935], [-0.015435, 6.378524, 20.09612], [-0.02032, 3.617262, 21.018068], [4.11939, 6.447641, 0.949662], [6.175384, 8.265898, 1.815236], [6.181694, 5.551187, 2.747726], [4.116748, 7.357439, 3.76137], [4.118397, 4.566472, 4.395364], [6.144052, 6.482221, 15.322496], [-0.004371, 8.295573, 14.013134], [4.099754, 5.533157, 13.40032], [6.151006, 7.310556, 12.381955], [6.155368, 4.613147, 11.418864], [4.102971, 6.422711, 10.52979], [6.16143, 8.238196, 9.647841], [6.168787, 5.538734, 8.703226], [0.00088, 7.320563, 7.659672], [4.104121, 4.551213, 7.056046], [6.201542, 6.382257, 5.731421], [-0.015457, 8.252022, 16.633694], [2.03672, 0.89916, 17.237578], [-0.017092, 2.676692, 18.263478], [-0.01707, -0.026549, 19.237928], [2.034304, 1.786068, 20.092918], [2.03387, -0.966422, 21.040092], [6.170988, 1.859587, 0.949224], [0.014232, 3.671626, 1.802255], [0.013313, 0.975414, 2.775654], [6.172546, 2.752214, 3.805118], [6.178064, -0.007524, 4.420365], [-0.009346, 1.892395, 15.318985], [2.051375, 3.70496, 14.018918], [6.152765, 0.941373, 13.402915], [-0.002904, 2.720178, 12.384498], [-0.002357, 0.027229, 11.40889], [6.15339, 1.835016, 10.533861], [-0.000528, 3.645844, 9.655242], [-0.000144, 0.961959, 8.683216], [2.050213, 2.737471, 7.656596], [6.165764, -0.024526, 7.043014], [0.005882, 1.781721, 5.733405], [2.036169, 3.665322, 16.636749], [4.088434, 5.48987, 17.24291], [2.035752, 7.27129, 18.272669], [2.033785, 4.565321, 19.238416], [4.083943, 6.378141, 20.096455], [4.08719, 3.617068, 21.017547], [0.014789, 6.455734, 0.936946], [2.06247, 8.266186, 1.814508], [2.054293, 5.550872, 2.748311], [0.01165, 7.33567, 3.80498], [0.012055, 4.579548, 4.414764], [2.044967, 6.482033, 15.322326], [4.100843, 8.29957, 14.014131], [-0.004249, 5.531093, 13.411752], [2.052054, 7.310624, 12.381522], [2.050167, 4.612889, 11.419842], [-0.001386, 6.428607, 10.548187], [2.046209, 8.238962, 9.647503], [2.041156, 5.538621, 8.703152], [4.105113, 7.343466, 7.702617], [-0.00046, 4.562845, 7.041871], [2.018297, 6.38197, 5.733036], [4.108124, 5.986976, 5.717722]]}, "relaxed_by_dft_angstrom": {"symbols": ["Ag", "Ag", "Ag", "Ag", "Ag", "Ag", "Ag", "Ag", "Ag", "Ag", "Ag", "Ag", "Ag", "Ag", "Ag", "Ag", "Ag", "Ag", "Ag", "Ag", "Ag", "Ag", "Ag", "Ag", "Ag", "Ag", "Ag", "Ag", "Ag", "Ag", "Ag", "Ag", "Ag", "Ag", "Ag", "Ag", "Ag", "Ag", "Ag", "Ag", "Ag", "Ag", "Ag", "Ag", "Ag", "Ag", "Ag", "Ag", "Ag", "Ag", "Ag", "Ag", "Ag", "Ag", "Ag", "Ag", "Ag", "Ag", "Ag", "Ag", "Ag", "Ag", "Ag", "Ag", "Ag", "Ag", "Ag", "Ag", "Ag", "Ag", "Ag", "Ag", "Ag", "Ag", "Ag", "Ag", "Ag", "Ag", "Ag", "Ag", "Ag", "Ag", "Ag", "Ag", "Ag", "Ag", "Ag", "Ag", "H"], "cell": [[8.2096, 0.0, 0.0], [0.0, 9.178612, 0.0], [-2.086607, -0.99435, 21.018016]], "positions": [[4.088776, 8.244412, 16.632335], [6.14057, 0.889261, 17.223687], [4.088225, 2.670814, 18.258146], [4.085593, -0.029449, 19.23802], [6.138533, 1.78311, 20.085445], [6.138088, -0.968406, 21.032677], [2.068268, 1.860758, 0.949879], [4.119278, 3.675261, 1.808585], [4.11783, 0.978099, 2.783432], [2.060291, 2.761108, 3.810781], [2.061957, -0.001384, 4.420181], [4.09213, 1.877782, 15.316754], [6.152785, 3.697097, 14.021524], [2.049318, 0.935223, 13.405408], [4.100974, 2.72126, 12.377934], [4.102158, 0.025339, 11.406646], [2.051338, 1.836662, 10.533362], [4.104573, 3.648396, 9.647863], [4.104884, 0.961363, 8.677354], [6.161582, 2.744212, 7.65295], [2.052457, -0.018216, 7.039875], [4.111927, 1.783242, 5.73156], [6.141523, 3.656496, 16.632391], [-0.015559, 5.479891, 17.22697], [6.140123, 7.264901, 18.266375], [6.139633, 4.563343, 19.231437], [-0.015656, 6.375281, 20.087896], [-0.019442, 3.615706, 21.016948], [4.119923, 6.446821, 0.946644], [6.176294, 8.265619, 1.811918], [6.182313, 5.553857, 2.752783], [4.117421, 7.365146, 3.749859], [4.117991, 4.571408, 4.400022], [6.143124, 6.466501, 15.322726], [-0.001372, 8.292769, 14.017889], [4.100665, 5.524714, 13.414949], [6.151138, 7.3087, 12.390206], [6.154678, 4.612833, 11.421296], [4.103515, 6.421922, 10.53766], [6.16223, 8.236159, 9.650955], [6.169278, 5.537798, 8.702845], [0.001589, 7.33172, 7.660273], [4.105519, 4.550649, 7.052036], [6.219168, 6.410897, 5.730705], [-0.016373, 8.245153, 16.631615], [2.036979, 0.89067, 17.229339], [-0.017297, 2.670882, 18.258643], [-0.016699, -0.029092, 19.238072], [2.034113, 1.785877, 20.091746], [2.032911, -0.968691, 21.034963], [6.170654, 1.860822, 0.948854], [0.014333, 3.674032, 1.80158], [0.012504, 0.978667, 2.778281], [6.172718, 2.761313, 3.810709], [6.170302, -0.001157, 4.421294], [-0.009544, 1.875714, 15.320805], [2.050267, 3.698889, 14.022724], [6.152403, 0.934082, 13.406751], [-0.002658, 2.718607, 12.386424], [-0.001894, 0.026857, 11.407509], [6.154491, 1.836663, 10.534241], [-0.001078, 3.647378, 9.656932], [-0.000396, 0.962688, 8.679618], [2.049982, 2.744785, 7.652539], [6.159222, -0.019862, 7.04103], [0.006586, 1.788176, 5.732457], [2.036071, 3.657257, 16.633767], [4.087961, 5.47836, 17.23122], [2.035427, 7.264731, 18.264522], [2.034467, 4.560998, 19.235899], [4.083395, 6.375728, 20.088634], [4.086878, 3.616056, 21.01696], [0.014168, 6.455056, 0.935631], [2.06154, 8.26578, 1.811423], [2.054023, 5.554948, 2.753053], [0.011216, 7.349251, 3.803675], [0.012088, 4.58709, 4.417968], [2.045794, 6.468092, 15.321919], [4.099658, 8.293772, 14.019569], [-0.004054, 5.524594, 13.424268], [2.052554, 7.308117, 12.38625], [2.049638, 4.61241, 11.420944], [-0.002077, 6.427442, 10.554035], [2.04592, 8.236177, 9.648874], [2.03939, 5.536987, 8.703649], [4.104973, 7.34524, 7.714617], [0.0005, 4.568646, 7.037833], [2.005027, 6.416476, 5.735472], [4.102871, 6.014738, 5.736363]]}}, {"cell": "Σ5(210) tilt boundary with one H", "site": "interstitial, 5 neighbours at 1.99–2.16 Å and the next at 3.28", "energy_from_the_grain_eV": -0.141, "k_mesh": [4, 4, 2], "energy_eV": -669156.6197888057, "stress_GPa": [[1.1354, 0.0111, -0.0389], [0.0111, 1.039, -0.0767], [-0.0389, -0.0767, -0.2227]], "total_site_moment_bohr_magnetons": 0.0, "start_made_by": "relaxation in the learned potential PET-OMat", "start_angstrom": {"symbols": ["Ag", "Ag", "Ag", "Ag", "Ag", "Ag", "Ag", "Ag", "Ag", "Ag", "Ag", "Ag", "Ag", "Ag", "Ag", "Ag", "Ag", "Ag", "Ag", "Ag", "Ag", "Ag", "Ag", "Ag", "Ag", "Ag", "Ag", "Ag", "Ag", "Ag", "Ag", "Ag", "Ag", "Ag", "Ag", "Ag", "Ag", "Ag", "Ag", "Ag", "Ag", "Ag", "Ag", "Ag", "Ag", "Ag", "Ag", "Ag", "Ag", "Ag", "Ag", "Ag", "Ag", "Ag", "Ag", "Ag", "Ag", "Ag", "Ag", "Ag", "Ag", "Ag", "Ag", "Ag", "Ag", "Ag", "Ag", "Ag", "Ag", "Ag", "Ag", "Ag", "Ag", "Ag", "Ag", "Ag", "Ag", "Ag", "Ag", "Ag", "Ag", "Ag", "Ag", "Ag", "Ag", "Ag", "Ag", "Ag", "H"], "cell": [[8.2096, 0.0, 0.0], [0.0, 9.178612, 0.0], [-2.086607, -0.99435, 21.018016]], "positions": [[4.061115, 8.323581, 16.64759], [6.141969, 0.962708, 17.257057], [4.090923, 2.743438, 18.275549], [4.087802, 0.032397, 19.251866], [6.139545, 1.842051, 20.10486], [6.138777, -0.917955, 21.036969], [2.066622, 1.909018, 0.963631], [4.11958, 3.716965, 1.814711], [4.1185, 1.007442, 2.782126], [2.064423, 2.783691, 3.822085], [2.06578, 0.020032, 4.414045], [4.089914, 1.908407, 15.338104], [6.151791, 3.651107, 14.005042], [2.047721, 0.859937, 13.421165], [4.10031, 2.637308, 12.375946], [4.085048, -0.040372, 11.382247], [2.050439, 1.774087, 10.517618], [4.105344, 3.576615, 9.641255], [4.103928, 0.888266, 8.663218], [6.157216, 2.667037, 7.660285], [2.051179, -0.096656, 7.030179], [4.112984, 1.751343, 5.7314], [6.141035, 3.728991, 16.627295], [-0.015357, 5.556011, 17.24246], [6.141262, 7.334863, 18.266459], [6.140376, 4.620304, 19.239212], [-0.021672, 6.426835, 20.101913], [-0.018673, 3.672006, 21.038277], [4.120013, 6.496133, 0.961244], [6.172256, 8.304564, 1.813167], [6.17165, 5.59677, 2.783765], [4.116732, 7.371338, 3.822459], [4.118214, 4.608337, 4.419485], [6.146184, 6.431458, 15.339041], [-0.000115, 8.225068, 14.010101], [4.077277, 5.443999, 13.394701], [6.153203, 7.220949, 12.340109], [6.154209, 4.543415, 11.398181], [4.098084, 6.354842, 10.53009], [6.155544, 8.168482, 9.638467], [6.156163, 5.477482, 8.671463], [0.000379, 7.254377, 7.652211], [4.10228, 4.493366, 7.039145], [6.163033, 6.337817, 5.733692], [0.012025, 8.323256, 16.64715], [2.037074, 0.979498, 17.263411], [-0.018148, 2.743525, 18.275563], [-0.017303, 0.032388, 19.251861], [2.034955, 1.841228, 20.104156], [2.034078, -0.917863, 21.040776], [6.172862, 1.90884, 0.963503], [0.014588, 3.717261, 1.816189], [0.013072, 1.006746, 2.783386], [6.16923, 2.783133, 3.822135], [6.169017, 0.019066, 4.416501], [-0.004022, 1.909614, 15.337569], [2.04807, 3.61607, 14.01444], [6.151752, 0.905826, 13.431066], [-0.003373, 2.637142, 12.376438], [0.014626, -0.039968, 11.381599], [6.1547, 1.764221, 10.532056], [-0.003864, 3.576858, 9.642244], [-0.00086, 0.889173, 8.663193], [2.053087, 2.666401, 7.651676], [6.156764, -0.098009, 7.034771], [0.00445, 1.751616, 5.731507], [2.036845, 3.741147, 16.634657], [4.089713, 5.556719, 17.24305], [2.036211, 7.31867, 18.29138], [2.035176, 4.618894, 19.243463], [4.091683, 6.426709, 20.101647], [4.086672, 3.672281, 21.038015], [0.015093, 6.496749, 0.959092], [2.066623, 8.304089, 1.812668], [2.065218, 5.596354, 2.783954], [0.012082, 7.372096, 3.823143], [0.011893, 4.608171, 4.420575], [2.042614, 6.49743, 15.313766], [4.095539, 8.223993, 14.011236], [0.017069, 5.443632, 13.396773], [2.048269, 7.248373, 12.3747], [2.049429, 4.537119, 11.404713], [0.002173, 6.35511, 10.530916], [2.050927, 8.16228, 9.627025], [2.051497, 5.474166, 8.679342], [4.104827, 7.254956, 7.651955], [0.0005, 4.492347, 7.03982], [2.058605, 6.335368, 5.733486], [6.155817, 8.168787, 14.058558]]}, "relaxed_by_dft_angstrom": {"symbols": ["Ag", "Ag", "Ag", "Ag", "Ag", "Ag", "Ag", "Ag", "Ag", "Ag", "Ag", "Ag", "Ag", "Ag", "Ag", "Ag", "Ag", "Ag", "Ag", "Ag", "Ag", "Ag", "Ag", "Ag", "Ag", "Ag", "Ag", "Ag", "Ag", "Ag", "Ag", "Ag", "Ag", "Ag", "Ag", "Ag", "Ag", "Ag", "Ag", "Ag", "Ag", "Ag", "Ag", "Ag", "Ag", "Ag", "Ag", "Ag", "Ag", "Ag", "Ag", "Ag", "Ag", "Ag", "Ag", "Ag", "Ag", "Ag", "Ag", "Ag", "Ag", "Ag", "Ag", "Ag", "Ag", "Ag", "Ag", "Ag", "Ag", "Ag", "Ag", "Ag", "Ag", "Ag", "Ag", "Ag", "Ag", "Ag", "Ag", "Ag", "Ag", "Ag", "Ag", "Ag", "Ag", "Ag", "Ag", "Ag", "H"], "cell": [[8.2096, 0.0, 0.0], [0.0, 9.178612, 0.0], [-2.086607, -0.99435, 21.018016]], "positions": [[4.066219, 8.318471, 16.641777], [6.140788, 0.958779, 17.260503], [4.088112, 2.739843, 18.272989], [4.087586, 0.026779, 19.25026], [6.139024, 1.839983, 20.103355], [6.138788, -0.918932, 21.037515], [2.066906, 1.909518, 0.963928], [4.119477, 3.719984, 1.815218], [4.119236, 1.013477, 2.784879], [2.064744, 2.79605, 3.826111], [2.065556, 0.03069, 4.41603], [4.087776, 1.890634, 15.338661], [6.15272, 3.645362, 14.010594], [2.047875, 0.855372, 13.423253], [4.101238, 2.634165, 12.376907], [4.085256, -0.040415, 11.380339], [2.050291, 1.772047, 10.512947], [4.107267, 3.57638, 9.642935], [4.103642, 0.891211, 8.656773], [6.157493, 2.673453, 7.651412], [2.051777, -0.095169, 7.025856], [4.113157, 1.76932, 5.727665], [6.140992, 3.72212, 16.627544], [-0.016806, 5.549154, 17.239141], [6.139995, 7.32963, 18.261778], [6.140007, 4.616701, 19.242533], [-0.021745, 6.42486, 20.10215], [-0.018398, 3.671658, 21.038878], [4.120544, 6.497508, 0.966865], [6.172428, 8.307536, 1.812898], [6.171515, 5.604544, 2.789756], [4.117139, 7.384755, 3.832945], [4.118529, 4.616755, 4.421627], [6.146401, 6.401508, 15.337315], [0.009648, 8.219332, 14.01022], [4.079375, 5.437408, 13.400221], [6.153843, 7.22202, 12.340092], [6.154005, 4.546355, 11.401511], [4.099264, 6.354392, 10.52801], [6.156495, 8.171224, 9.642933], [6.155676, 5.479024, 8.669744], [5.1e-05, 7.260569, 7.648587], [4.105569, 4.497116, 7.035199], [6.165305, 6.35539, 5.733014], [0.004289, 8.317073, 16.642049], [2.03591, 0.96921, 17.256537], [-0.01749, 2.739627, 18.272122], [-0.018367, 0.027171, 19.249396], [2.034537, 1.838299, 20.102928], [2.033683, -0.919003, 21.039848], [6.172932, 1.91014, 0.964297], [0.014556, 3.719968, 1.81577], [0.01296, 1.012165, 2.785133], [6.170596, 2.793961, 3.826018], [6.170172, 0.027268, 4.418722], [-0.002167, 1.89393, 15.339411], [2.04891, 3.613078, 14.016097], [6.154093, 0.900052, 13.430065], [-0.004056, 2.633927, 12.377979], [0.014643, -0.040549, 11.381267], [6.1545, 1.763335, 10.529943], [-0.005141, 3.576387, 9.643933], [-0.001072, 0.890238, 8.658142], [2.05176, 2.672366, 7.642575], [6.156207, -0.095114, 7.031409], [0.005188, 1.765001, 5.728455], [2.035755, 3.734958, 16.631375], [4.089434, 5.549575, 17.237459], [2.035268, 7.313867, 18.282002], [2.035211, 4.615626, 19.244395], [4.09094, 6.425215, 20.100351], [4.086255, 3.672806, 21.039178], [0.014083, 6.496644, 0.96603], [2.066581, 8.307538, 1.813142], [2.065779, 5.603963, 2.78808], [0.013239, 7.384258, 3.835565], [0.012604, 4.616035, 4.423529], [2.042169, 6.480229, 15.313306], [4.088501, 8.222425, 14.010458], [0.016821, 5.43638, 13.398797], [2.049076, 7.243631, 12.373892], [2.050392, 4.535556, 11.402355], [0.00095, 6.35338, 10.530171], [2.050711, 8.160679, 9.628284], [2.051163, 5.472141, 8.673056], [4.104815, 7.260115, 7.645721], [-0.002617, 4.497701, 7.036814], [2.058686, 6.351176, 5.732102], [6.153024, 8.170327, 14.093986]]}}, {"cell": "Σ5(210) tilt boundary with one H", "site": "in place of one Ag, 1.2 Å from site 1, with like sites only 2.62 Å apart, 3 neighbours at 1.86–1.91 Å and the next at 3.03", "energy_from_the_grain_eV": 0.04, "k_mesh": [4, 4, 2], "energy_eV": -661552.449995432, "stress_GPa": [[1.7689, 0.0135, -0.0939], [0.0135, 1.7231, -0.0569], [-0.0939, -0.0569, 0.8981]], "total_site_moment_bohr_magnetons": 0.0, "start_made_by": "relaxation in the learned potential PET-OMat", "start_angstrom": {"symbols": ["Ag", "Ag", "Ag", "Ag", "Ag", "Ag", "Ag", "Ag", "Ag", "Ag", "Ag", "Ag", "Ag", "Ag", "Ag", "Ag", "Ag", "Ag", "Ag", "Ag", "Ag", "Ag", "Ag", "Ag", "Ag", "Ag", "Ag", "Ag", "Ag", "Ag", "Ag", "Ag", "Ag", "Ag", "Ag", "Ag", "Ag", "Ag", "Ag", "Ag", "Ag", "Ag", "Ag", "Ag", "Ag", "Ag", "Ag", "Ag", "Ag", "Ag", "Ag", "Ag", "Ag", "Ag", "Ag", "Ag", "Ag", "Ag", "Ag", "Ag", "Ag", "Ag", "Ag", "Ag", "Ag", "Ag", "Ag", "Ag", "Ag", "Ag", "Ag", "Ag", "Ag", "Ag", "Ag", "Ag", "Ag", "Ag", "H", "Ag", "Ag", "Ag", "Ag", "Ag", "Ag", "Ag", "Ag", "Ag"], "cell": [[8.2096, 0.0, 0.0], [0.0, 9.178612, 0.0], [-2.086607, -0.99435, 21.018016]], "positions": [[4.116442, 8.277516, 16.119242], [6.10977, 0.910074, 17.155369], [4.111585, 2.754454, 18.273069], [4.108422, -0.01462, 19.06401], [6.140965, 1.798139, 20.063581], [6.134555, -0.949957, 20.980604], [2.08348, 1.872646, 0.923006], [4.135891, 3.679132, 1.798435], [4.135956, 0.966622, 2.765501], [2.076536, 2.739491, 3.796528], [2.076121, -0.012593, 4.429136], [4.128624, 2.116874, 15.377853], [6.20117, 3.688029, 14.026587], [2.158486, 0.87465, 13.649112], [4.104177, 2.730594, 12.420434], [4.118591, -0.029152, 11.582588], [2.056691, 1.793445, 10.596755], [4.100053, 3.596348, 9.673345], [4.09861, 0.880054, 8.75853], [6.153451, 2.667311, 7.714277], [2.054498, -0.082669, 7.0652], [4.119347, 1.739396, 5.757889], [6.216803, 3.703125, 16.657584], [0.003103, 5.531272, 17.349372], [6.08054, 7.320825, 18.16156], [6.147685, 4.616245, 19.248569], [-3.1e-05, 6.426938, 20.083927], [-0.002268, 3.643999, 21.024346], [4.133652, 6.475676, 0.961181], [6.186408, 8.278185, 1.812675], [6.184564, 5.563197, 2.791998], [4.126475, 7.336502, 3.823566], [4.126717, 4.563177, 4.424013], [6.274652, 6.414797, 15.324429], [-0.033466, 8.281054, 14.020724], [4.112751, 5.535668, 13.573823], [6.097623, 7.279344, 12.466728], [6.152082, 4.596307, 11.432169], [4.102933, 6.37603, 10.569241], [6.118022, 8.193018, 9.706829], [6.160256, 5.496331, 8.700367], [-0.002735, 7.269826, 7.696186], [4.109864, 4.496297, 7.055087], [6.170761, 6.325525, 5.751302], [0.01114, 8.290172, 16.634499], [2.119967, 0.906756, 17.146317], [0.003527, 2.664357, 18.285083], [0.000402, -0.014769, 19.216088], [2.070792, 1.796797, 20.05857], [2.07167, -0.949779, 20.981032], [6.187981, 1.86396, 0.900647], [0.028348, 3.679963, 1.803141], [0.022745, 0.966457, 2.763777], [6.18156, 2.740469, 3.795411], [6.183226, -0.013805, 4.437858], [0.009441, 1.876984, 15.335074], [2.020031, 3.681567, 14.029818], [6.068888, 0.883065, 13.56301], [0.011133, 2.620322, 12.424032], [-0.02867, -0.026109, 11.435271], [6.1292, 1.781733, 10.613669], [-0.00991, 3.595074, 9.697399], [-0.002708, 0.898328, 8.724096], [2.058272, 2.671135, 7.705048], [6.150239, -0.08702, 7.074391], [0.01041, 1.740963, 5.755786], [2.009539, 3.694779, 16.661061], [4.109767, 5.537786, 17.112196], [2.139452, 7.320998, 18.164706], [2.062888, 4.614207, 19.249287], [4.105203, 6.407797, 20.071725], [4.10347, 3.64809, 21.041749], [0.031822, 6.476236, 0.961269], [2.081986, 8.288473, 1.80085], [2.078057, 5.563128, 2.783364], [0.025445, 7.335625, 3.82278], [0.026677, 4.563371, 4.432884], [1.92768, 6.394146, 15.339575], [3.225685, 8.618281, 13.162658], [0.003065, 5.511117, 13.336889], [2.109332, 7.275729, 12.492735], [2.058849, 4.605633, 11.44001], [0.01318, 6.408988, 10.554552], [2.064753, 8.196572, 9.69593], [2.053399, 5.492024, 8.699342], [4.101335, 7.262609, 7.679323], [0.000602, 4.491673, 7.067473], [2.058494, 6.328302, 5.752711]]}, "relaxed_by_dft_angstrom": {"symbols": ["Ag", "Ag", "Ag", "Ag", "Ag", "Ag", "Ag", "Ag", "Ag", "Ag", "Ag", "Ag", "Ag", "Ag", "Ag", "Ag", "Ag", "Ag", "Ag", "Ag", "Ag", "Ag", "Ag", "Ag", "Ag", "Ag", "Ag", "Ag", "Ag", "Ag", "Ag", "Ag", "Ag", "Ag", "Ag", "Ag", "Ag", "Ag", "Ag", "Ag", "Ag", "Ag", "Ag", "Ag", "Ag", "Ag", "Ag", "Ag", "Ag", "Ag", "Ag", "Ag", "Ag", "Ag", "Ag", "Ag", "Ag", "Ag", "Ag", "Ag", "Ag", "Ag", "Ag", "Ag", "Ag", "Ag", "Ag", "Ag", "Ag", "Ag", "Ag", "Ag", "Ag", "Ag", "Ag", "Ag", "Ag", "Ag", "H", "Ag", "Ag", "Ag", "Ag", "Ag", "Ag", "Ag", "Ag", "Ag"], "cell": [[8.2096, 0.0, 0.0], [0.0, 9.178612, 0.0], [-2.086607, -0.99435, 21.018016]], "positions": [[4.117654, 8.273566, 16.078197], [6.101732, 0.895251, 17.148548], [4.110715, 2.752907, 18.269378], [4.106675, -0.016845, 19.06574], [6.140146, 1.797948, 20.062417], [6.133211, -0.950697, 20.979647], [2.083108, 1.871478, 0.928332], [4.133987, 3.680043, 1.799147], [4.135444, 0.971438, 2.768886], [2.075532, 2.751012, 3.808681], [2.078334, -0.004766, 4.432887], [4.13224, 2.091974, 15.376563], [6.196875, 3.676533, 14.026073], [2.152755, 0.868068, 13.669073], [4.101244, 2.723597, 12.422191], [4.121006, -0.02956, 11.582577], [2.054963, 1.792658, 10.596153], [4.100034, 3.596103, 9.673903], [4.099646, 0.881869, 8.756577], [6.156165, 2.675995, 7.706575], [2.054868, -0.07855, 7.064531], [4.121496, 1.75724, 5.757753], [6.21185, 3.699507, 16.652786], [0.003598, 5.524036, 17.334326], [6.071461, 7.315339, 18.151279], [6.148795, 4.613783, 19.24787], [-0.000416, 6.429253, 20.072933], [-0.003575, 3.642297, 21.026212], [4.130184, 6.474816, 0.961333], [6.185398, 8.2806, 1.812414], [6.184184, 5.569532, 2.791976], [4.127713, 7.346473, 3.82833], [4.127834, 4.572262, 4.42631], [6.269725, 6.415312, 15.320412], [-0.032185, 8.271505, 14.018842], [4.113508, 5.529739, 13.594533], [6.085492, 7.278715, 12.477946], [6.150479, 4.594212, 11.430601], [4.105395, 6.371935, 10.570374], [6.11751, 8.190975, 9.711593], [6.16056, 5.497736, 8.697356], [-0.003031, 7.276229, 7.695804], [4.106939, 4.503865, 7.051239], [6.172425, 6.345102, 5.748792], [0.0097, 8.284682, 16.630222], [2.12688, 0.892118, 17.135052], [0.002435, 2.659, 18.277513], [7.3e-05, -0.016647, 19.215208], [2.070101, 1.795976, 20.055717], [2.071983, -0.951176, 20.981307], [6.187942, 1.863617, 0.902585], [0.028472, 3.680987, 1.805287], [0.022383, 0.969735, 2.766825], [6.181167, 2.750412, 3.800497], [6.181276, -0.005173, 4.442504], [0.002014, 1.868694, 15.339902], [2.021229, 3.675507, 14.031441], [6.064579, 0.862161, 13.57528], [0.011714, 2.611284, 12.426811], [-0.025761, -0.031726, 11.436001], [6.133058, 1.780498, 10.615301], [-0.007701, 3.594584, 9.697621], [0.000576, 0.898935, 8.723251], [2.059247, 2.677899, 7.697678], [6.15412, -0.079847, 7.072631], [0.011775, 1.759855, 5.753439], [2.013975, 3.688587, 16.656374], [4.107002, 5.533172, 17.093791], [2.146221, 7.317638, 18.154689], [2.058059, 4.610316, 19.249043], [4.103626, 6.406277, 20.071514], [4.102486, 3.648381, 21.040742], [0.033557, 6.476328, 0.961442], [2.081125, 8.289818, 1.798213], [2.077247, 5.568976, 2.789293], [0.024502, 7.349191, 3.829917], [0.024528, 4.575147, 4.433737], [1.929528, 6.391139, 15.336073], [3.244422, 8.61492, 13.19877], [0.000485, 5.50228, 13.342661], [2.119289, 7.265421, 12.501991], [2.057642, 4.60364, 11.438947], [0.012358, 6.40826, 10.561407], [2.072205, 8.197329, 9.703892], [2.052801, 5.495268, 8.700234], [4.102575, 7.269035, 7.672806], [0.005755, 4.499213, 7.061998], [2.059857, 6.349108, 5.753119]]}}, {"cell": "clean Σ9(221) tilt boundary", "dft_version": "0.2.0", "k_mesh": [4, 4, 2], "energy_eV": -729973.9654584253, "stress_GPa": [[0.9094, 0.0, -0.0], [0.0, -0.1898, 0.0012], [-0.0, 0.0012, -0.1653]], "total_site_moment_bohr_magnetons": 0.0, "start_made_by": "relaxation in the learned potential PET-OMat", "start_angstrom": {"symbols": ["Ag", "Ag", "Ag", "Ag", "Ag", "Ag", "Ag", "Ag", "Ag", "Ag", "Ag", "Ag", "Ag", "Ag", "Ag", "Ag", "Ag", "Ag", "Ag", "Ag", "Ag", "Ag", "Ag", "Ag", "Ag", "Ag", "Ag", "Ag", "Ag", "Ag", "Ag", "Ag", "Ag", "Ag", "Ag", "Ag", "Ag", "Ag", "Ag", "Ag", "Ag", "Ag", "Ag", "Ag", "Ag", "Ag", "Ag", "Ag", "Ag", "Ag", "Ag", "Ag", "Ag", "Ag", "Ag", "Ag", "Ag", "Ag", "Ag", "Ag", "Ag", "Ag", "Ag", "Ag", "Ag", "Ag", "Ag", "Ag", "Ag", "Ag", "Ag", "Ag", "Ag", "Ag", "Ag", "Ag", "Ag", "Ag", "Ag", "Ag", "Ag", "Ag", "Ag", "Ag", "Ag", "Ag", "Ag", "Ag", "Ag", "Ag", "Ag", "Ag", "Ag", "Ag", "Ag", "Ag"], "cell": [[8.707596, 0.0, -0.0], [-0.0, 8.707596, -0.0], [0.0, -0.87076, 22.539511]], "positions": [[0.721107, 5.164327, 16.982692], [2.172373, 0.85327, 18.207372], [0.721107, 3.188183, 18.85959], [2.172373, 5.669962, 19.395938], [0.721107, -0.659623, 20.12996], [2.172373, 1.745143, 20.911504], [0.721107, 4.210205, 21.51801], [2.172373, 6.636723, 22.15543], [0.721107, 1.18628, 0.41057], [2.172373, 3.612797, 1.04799], [0.721107, 6.07786, 1.654497], [2.172373, 8.482626, 2.43604], [0.721107, 2.153041, 3.170062], [2.172373, 4.634819, 3.706411], [0.721107, 6.969732, 4.358628], [2.172373, 2.658675, 5.583309], [2.172373, 7.520952, 16.382705], [0.721107, 1.277627, 15.784224], [2.172373, 3.648886, 15.05628], [0.721107, 6.07953, 14.312937], [2.172373, -0.187838, 13.683051], [0.721107, 2.218915, 13.018023], [2.172373, 4.634779, 12.289835], [0.721107, 7.057175, 11.613167], [2.172373, 0.765828, 10.952833], [0.721107, 3.188224, 10.276165], [2.172373, 5.604088, 9.547977], [0.721107, 8.010841, 8.882949], [2.172373, 1.743473, 8.253064], [0.721107, 4.174116, 7.50972], [2.172373, 6.545376, 6.781776], [0.721107, 0.302051, 6.183296], [3.623639, 5.164327, 16.982692], [5.074905, 0.85327, 18.207372], [3.623639, 3.188183, 18.85959], [5.074905, 5.669962, 19.395938], [3.623639, -0.659623, 20.12996], [5.074905, 1.745143, 20.911504], [3.623639, 4.210205, 21.51801], [5.074905, 6.636723, 22.15543], [3.623639, 1.18628, 0.41057], [5.074905, 3.612797, 1.04799], [3.623639, 6.07786, 1.654497], [5.074905, 8.482626, 2.43604], [3.623639, 2.153041, 3.170062], [5.074905, 4.634819, 3.706411], [3.623639, 6.969732, 4.358628], [5.074905, 2.658675, 5.583309], [5.074905, 7.520952, 16.382705], [3.623639, 1.277627, 15.784224], [5.074905, 3.648886, 15.05628], [3.623639, 6.07953, 14.312937], [5.074905, -0.187838, 13.683051], [3.623639, 2.218915, 13.018023], [5.074905, 4.634779, 12.289835], [3.623639, 7.057175, 11.613167], [5.074905, 0.765828, 10.952833], [3.623639, 3.188224, 10.276165], [5.074905, 5.604088, 9.547977], [3.623639, 8.010841, 8.882949], [5.074905, 1.743473, 8.253064], [3.623639, 4.174116, 7.50972], [5.074905, 6.545376, 6.781776], [3.623639, 0.302051, 6.183296], [6.526171, 5.164327, 16.982692], [7.977437, 0.85327, 18.207372], [6.526171, 3.188183, 18.85959], [7.977437, 5.669962, 19.395938], [6.526171, -0.659623, 20.12996], [7.977437, 1.745143, 20.911504], [6.526171, 4.210205, 21.51801], [7.977437, 6.636723, 22.15543], [6.526171, 1.18628, 0.41057], [7.977437, 3.612797, 1.04799], [6.526171, 6.07786, 1.654497], [7.977437, 8.482626, 2.43604], [6.526171, 2.153041, 3.170062], [7.977437, 4.634819, 3.706411], [6.526171, 6.969732, 4.358628], [7.977437, 2.658675, 5.583309], [7.977437, 7.520952, 16.382705], [6.526171, 1.277627, 15.784224], [7.977437, 3.648886, 15.05628], [6.526171, 6.07953, 14.312937], [7.977437, -0.187838, 13.683051], [6.526171, 2.218915, 13.018023], [7.977437, 4.634779, 12.289835], [6.526171, 7.057175, 11.613167], [7.977437, 0.765828, 10.952833], [6.526171, 3.188224, 10.276165], [7.977437, 5.604088, 9.547977], [6.526171, 8.010841, 8.882949], [7.977437, 1.743473, 8.253064], [6.526171, 4.174116, 7.50972], [7.977437, 6.545376, 6.781776], [6.526171, 0.302051, 6.183296]]}, "relaxed_by_dft_angstrom": {"symbols": ["Ag", "Ag", "Ag", "Ag", "Ag", "Ag", "Ag", "Ag", "Ag", "Ag", "Ag", "Ag", "Ag", "Ag", "Ag", "Ag", "Ag", "Ag", "Ag", "Ag", "Ag", "Ag", "Ag", "Ag", "Ag", "Ag", "Ag", "Ag", "Ag", "Ag", "Ag", "Ag", "Ag", "Ag", "Ag", "Ag", "Ag", "Ag", "Ag", "Ag", "Ag", "Ag", "Ag", "Ag", "Ag", "Ag", "Ag", "Ag", "Ag", "Ag", "Ag", "Ag", "Ag", "Ag", "Ag", "Ag", "Ag", "Ag", "Ag", "Ag", "Ag", "Ag", "Ag", "Ag", "Ag", "Ag", "Ag", "Ag", "Ag", "Ag", "Ag", "Ag", "Ag", "Ag", "Ag", "Ag", "Ag", "Ag", "Ag", "Ag", "Ag", "Ag", "Ag", "Ag", "Ag", "Ag", "Ag", "Ag", "Ag", "Ag", "Ag", "Ag", "Ag", "Ag", "Ag", "Ag"], "cell": [[8.707596, 0.0, 0.0], [0.0, 8.707596, 0.0], [0.0, -0.87076, 22.539511]], "positions": [[0.721107, 5.164327, 16.982692], [2.172373, 0.85327, 18.207372], [0.721107, 3.188183, 18.85959], [2.172373, 5.669962, 19.395938], [0.721107, -0.659623, 20.12996], [2.172373, 1.745143, 20.911504], [0.721107, 4.210205, 21.51801], [2.172373, 6.636723, 22.15543], [0.721107, 1.18628, 0.41057], [2.172373, 3.612797, 1.04799], [0.721107, 6.07786, 1.654497], [2.172373, 8.482626, 2.43604], [0.721107, 2.153041, 3.170062], [2.172373, 4.634819, 3.706411], [0.721107, 6.969732, 4.358628], [2.172373, 2.658675, 5.583309], [2.172373, 7.520952, 16.382705], [0.721107, 1.277627, 15.784224], [2.172373, 3.648886, 15.05628], [0.721107, 6.07953, 14.312937], [2.172373, -0.187838, 13.683051], [0.721107, 2.218915, 13.018023], [2.172373, 4.634779, 12.289835], [0.721107, 7.057175, 11.613167], [2.172373, 0.765828, 10.952833], [0.721107, 3.188224, 10.276165], [2.172373, 5.604088, 9.547977], [0.721107, 8.010841, 8.882949], [2.172373, 1.743473, 8.253064], [0.721107, 4.174116, 7.50972], [2.172373, 6.545376, 6.781776], [0.721107, 0.302051, 6.183296], [3.623639, 5.164327, 16.982692], [5.074905, 0.85327, 18.207372], [3.623639, 3.188183, 18.85959], [5.074905, 5.669962, 19.395938], [3.623639, -0.659623, 20.12996], [5.074905, 1.745143, 20.911504], [3.623639, 4.210205, 21.51801], [5.074905, 6.636723, 22.15543], [3.623639, 1.18628, 0.41057], [5.074905, 3.612797, 1.04799], [3.623639, 6.07786, 1.654497], [5.074905, 8.482626, 2.43604], [3.623639, 2.153041, 3.170062], [5.074905, 4.634819, 3.706411], [3.623639, 6.969732, 4.358628], [5.074905, 2.658675, 5.583309], [5.074905, 7.520952, 16.382705], [3.623639, 1.277627, 15.784224], [5.074905, 3.648886, 15.05628], [3.623639, 6.07953, 14.312937], [5.074905, -0.187838, 13.683051], [3.623639, 2.218915, 13.018023], [5.074905, 4.634779, 12.289835], [3.623639, 7.057175, 11.613167], [5.074905, 0.765828, 10.952833], [3.623639, 3.188224, 10.276165], [5.074905, 5.604088, 9.547977], [3.623639, 8.010841, 8.882949], [5.074905, 1.743473, 8.253064], [3.623639, 4.174116, 7.50972], [5.074905, 6.545376, 6.781776], [3.623639, 0.302051, 6.183296], [6.526171, 5.164327, 16.982692], [7.977437, 0.85327, 18.207372], [6.526171, 3.188183, 18.85959], [7.977437, 5.669962, 19.395938], [6.526171, -0.659623, 20.12996], [7.977437, 1.745143, 20.911504], [6.526171, 4.210205, 21.51801], [7.977437, 6.636723, 22.15543], [6.526171, 1.18628, 0.41057], [7.977437, 3.612797, 1.04799], [6.526171, 6.07786, 1.654497], [7.977437, 8.482626, 2.43604], [6.526171, 2.153041, 3.170062], [7.977437, 4.634819, 3.706411], [6.526171, 6.969732, 4.358628], [7.977437, 2.658675, 5.583309], [7.977437, 7.520952, 16.382705], [6.526171, 1.277627, 15.784224], [7.977437, 3.648886, 15.05628], [6.526171, 6.07953, 14.312937], [7.977437, -0.187838, 13.683051], [6.526171, 2.218915, 13.018023], [7.977437, 4.634779, 12.289835], [6.526171, 7.057175, 11.613167], [7.977437, 0.765828, 10.952833], [6.526171, 3.188224, 10.276165], [7.977437, 5.604088, 9.547977], [6.526171, 8.010841, 8.882949], [7.977437, 1.743473, 8.253064], [6.526171, 4.174116, 7.50972], [7.977437, 6.545376, 6.781776], [6.526171, 0.302051, 6.183296]]}}, {"cell": "Σ9(221) tilt boundary with one H", "site": "interstitial, with like sites only 2.89 Å apart, 5 neighbours at 1.96–2.60 Å and the next at 3.39", "energy_from_the_grain_eV": -0.157, "k_mesh": [4, 4, 2], "energy_eV": -729989.3655222888, "stress_GPa": [[0.7614, -0.0, -0.0], [-0.0, -0.3829, 0.0281], [-0.0, 0.0281, -0.2149]], "total_site_moment_bohr_magnetons": 0.0, "start_made_by": "relaxation in the learned potential PET-OMat", "start_angstrom": {"symbols": ["Ag", "Ag", "Ag", "Ag", "Ag", "Ag", "Ag", "Ag", "Ag", "Ag", "Ag", "Ag", "Ag", "Ag", "Ag", "Ag", "Ag", "Ag", "Ag", "Ag", "Ag", "Ag", "Ag", "Ag", "Ag", "Ag", "Ag", "Ag", "Ag", "Ag", "Ag", "Ag", "Ag", "Ag", "Ag", "Ag", "Ag", "Ag", "Ag", "Ag", "Ag", "Ag", "Ag", "Ag", "Ag", "Ag", "Ag", "Ag", "Ag", "Ag", "Ag", "Ag", "Ag", "Ag", "Ag", "Ag", "Ag", "Ag", "Ag", "Ag", "Ag", "Ag", "Ag", "Ag", "Ag", "Ag", "Ag", "Ag", "Ag", "Ag", "Ag", "Ag", "Ag", "Ag", "Ag", "Ag", "Ag", "Ag", "Ag", "Ag", "Ag", "Ag", "Ag", "Ag", "Ag", "Ag", "Ag", "Ag", "Ag", "Ag", "Ag", "Ag", "Ag", "Ag", "Ag", "Ag", "H"], "cell": [[8.707596, 0.0, 0.0], [0.0, 8.707596, 0.0], [0.0, -0.87076, 22.539511]], "positions": [[0.724814, 5.174915, 16.993757], [2.174444, 0.860298, 18.212972], [0.722802, 3.196017, 18.864325], [2.175596, 5.673156, 19.405677], [0.724694, -0.656849, 20.133267], [2.172105, 1.754983, 20.907077], [0.72676, 4.212093, 21.527882], [2.17637, 6.638596, 22.162603], [0.72176, 1.188977, 0.409598], [2.17555, 3.600276, 1.054435], [0.727275, 6.080437, 1.664251], [2.148892, 8.478743, 2.415753], [0.715977, 2.168024, 3.176847], [2.185365, 4.639981, 3.712036], [0.714907, 6.960353, 4.377284], [2.166318, 2.683195, 5.609228], [2.176118, 7.528416, 16.390948], [0.724804, 1.283839, 15.792707], [2.175819, 3.656236, 15.070552], [0.724778, 6.086062, 14.325526], [2.176472, -0.180644, 13.694844], [0.724826, 2.225713, 13.032204], [2.176452, 4.640957, 12.304852], [0.7258, 7.064154, 11.629801], [2.176393, 0.772248, 10.967668], [0.725099, 3.194189, 10.293909], [2.175817, 5.611242, 9.565507], [0.725814, 8.016287, 8.900318], [2.172666, 1.750023, 8.270659], [0.719762, 4.184169, 7.537393], [2.178711, 6.545814, 6.792269], [0.721586, 0.304538, 6.19981], [3.627477, 5.176187, 16.991185], [5.080511, 0.860298, 18.212972], [3.627477, 3.192966, 18.85476], [5.079359, 5.673156, 19.405677], [3.627477, -0.65992, 20.124697], [5.08285, 1.754983, 20.907077], [3.627477, 4.208809, 21.513246], [5.078585, 6.638596, 22.162603], [3.627477, 1.194873, 0.377003], [5.079405, 3.600276, 1.054435], [3.627477, 6.050297, 1.641415], [5.106063, 8.478743, 2.415753], [3.627477, 2.159303, 3.191687], [5.06959, 4.639981, 3.712036], [3.627477, 6.982773, 4.365352], [5.088637, 2.683195, 5.609228], [5.078837, 7.528416, 16.390948], [3.627477, 1.28434, 15.794015], [5.079135, 3.656236, 15.070552], [3.627477, 6.086699, 14.323285], [5.078483, -0.180644, 13.694844], [3.627477, 2.22633, 13.032795], [5.078503, 4.640957, 12.304852], [3.627477, 7.063447, 11.626996], [5.078562, 0.772248, 10.967668], [3.627477, 3.193302, 10.293217], [5.079138, 5.611242, 9.565507], [3.627477, 8.014432, 8.900256], [5.082289, 1.750023, 8.270659], [3.627477, 4.178497, 7.538194], [5.076243, 6.545814, 6.792269], [3.627477, 0.316314, 6.223476], [6.530141, 5.174915, 16.993757], [7.981275, 0.862519, 18.214406], [6.532153, 3.196017, 18.864325], [7.981275, 5.67187, 19.408623], [6.530261, -0.656849, 20.133267], [7.981275, 1.747337, 20.917945], [6.528195, 4.212093, 21.527882], [7.981275, 6.635137, 22.15885], [6.533195, 1.188977, 0.409598], [7.981275, 3.625814, 1.049138], [6.52768, 6.080437, 1.664251], [7.981275, 8.485901, 2.440471], [6.538978, 2.168024, 3.176847], [7.981275, 4.631854, 3.711949], [6.540047, 6.960353, 4.377284], [7.981275, 2.665767, 5.601533], [7.981275, 7.528647, 16.394091], [6.530151, 1.283839, 15.792707], [7.981275, 3.656305, 15.070044], [6.530176, 6.086062, 14.325526], [7.981275, -0.181456, 13.695673], [6.530128, 2.225713, 13.032204], [7.981275, 4.640725, 12.304938], [6.529155, 7.064154, 11.629801], [7.981275, 0.771713, 10.968284], [6.529856, 3.194189, 10.293909], [7.981275, 5.614207, 9.572061], [6.529141, 8.016287, 8.900318], [7.981275, 1.748491, 8.271475], [6.535193, 4.184169, 7.537393], [7.981275, 6.550716, 6.807124], [6.533369, 0.304538, 6.19981], [3.627477, 0.199401, 3.57533]]}, "relaxed_by_dft_angstrom": {"symbols": ["Ag", "Ag", "Ag", "Ag", "Ag", "Ag", "Ag", "Ag", "Ag", "Ag", "Ag", "Ag", "Ag", "Ag", "Ag", "Ag", "Ag", "Ag", "Ag", "Ag", "Ag", "Ag", "Ag", "Ag", "Ag", "Ag", "Ag", "Ag", "Ag", "Ag", "Ag", "Ag", "Ag", "Ag", "Ag", "Ag", "Ag", "Ag", "Ag", "Ag", "Ag", "Ag", "Ag", "Ag", "Ag", "Ag", "Ag", "Ag", "Ag", "Ag", "Ag", "Ag", "Ag", "Ag", "Ag", "Ag", "Ag", "Ag", "Ag", "Ag", "Ag", "Ag", "Ag", "Ag", "Ag", "Ag", "Ag", "Ag", "Ag", "Ag", "Ag", "Ag", "Ag", "Ag", "Ag", "Ag", "Ag", "Ag", "Ag", "Ag", "Ag", "Ag", "Ag", "Ag", "Ag", "Ag", "Ag", "Ag", "Ag", "Ag", "Ag", "Ag", "Ag", "Ag", "Ag", "Ag", "H"], "cell": [[8.707596, 0.0, 0.0], [0.0, 8.707596, 0.0], [0.0, -0.87076, 22.539511]], "positions": [[0.726032, 5.177081, 16.994984], [2.175021, 0.859622, 18.217172], [0.719901, 3.196549, 18.85161], [2.176429, 5.679869, 19.402094], [0.725179, -0.663215, 20.128263], [2.173274, 1.757405, 20.901942], [0.728096, 4.213551, 21.519521], [2.176656, 6.639225, 22.168058], [0.722871, 1.189433, 0.40609], [2.174348, 3.599779, 1.056743], [0.727967, 6.080046, 1.666466], [2.148802, 8.476712, 2.417964], [0.714601, 2.162926, 3.17898], [2.184731, 4.637637, 3.719787], [0.714195, 6.952523, 4.375695], [2.167735, 2.678225, 5.60612], [2.17558, 7.531434, 16.402406], [0.724258, 1.289729, 15.800202], [2.175175, 3.652527, 15.081172], [0.724361, 6.090082, 14.329875], [2.176566, -0.178659, 13.700714], [0.72412, 2.228154, 13.03112], [2.176321, 4.639802, 12.312148], [0.72533, 7.063903, 11.630046], [2.175981, 0.771577, 10.966692], [0.724939, 3.19439, 10.287918], [2.175627, 5.606824, 9.566724], [0.725709, 8.01381, 8.891892], [2.171963, 1.747237, 8.265197], [0.720959, 4.187615, 7.523658], [2.1773, 6.542821, 6.788358], [0.721164, 0.302534, 6.185983], [3.627477, 5.178815, 16.99046], [5.079933, 0.859622, 18.217172], [3.627477, 3.193461, 18.838207], [5.078526, 5.679869, 19.402094], [3.627477, -0.666573, 20.118278], [5.08168, 1.757405, 20.901942], [3.627477, 4.21088, 21.506094], [5.078299, 6.639225, 22.168058], [3.627477, 1.193438, 0.371005], [5.080606, 3.599779, 1.056743], [3.627477, 6.048219, 1.644557], [5.106152, 8.476712, 2.417964], [3.627477, 2.162828, 3.183847], [5.070223, 4.637637, 3.719787], [3.627477, 6.973546, 4.367002], [5.087219, 2.678225, 5.60612], [5.079375, 7.531434, 16.402406], [3.627477, 1.289838, 15.799362], [5.079779, 3.652527, 15.081172], [3.627477, 6.091091, 14.327723], [5.078389, -0.178659, 13.700714], [3.627477, 2.22843, 13.031411], [5.078634, 4.639802, 12.312148], [3.627477, 7.063349, 11.627118], [5.078974, 0.771577, 10.966692], [3.627477, 3.193408, 10.287707], [5.079328, 5.606824, 9.566724], [3.627477, 8.011423, 8.896887], [5.082991, 1.747237, 8.265197], [3.627477, 4.181773, 7.524376], [5.077655, 6.542821, 6.788358], [3.627477, 0.310084, 6.218906], [6.528922, 5.177081, 16.994984], [7.981275, 0.85793, 18.220292], [6.535054, 3.196549, 18.85161], [7.981275, 5.682184, 19.403403], [6.529776, -0.663215, 20.128263], [7.981275, 1.746949, 20.914336], [6.526859, 4.213551, 21.519521], [7.981275, 6.634862, 22.163496], [6.532084, 1.189433, 0.40609], [7.981275, 3.627487, 1.049043], [6.526988, 6.080046, 1.666466], [7.981275, 8.495378, 2.454928], [6.540354, 2.162926, 3.17898], [7.981275, 4.628181, 3.717867], [6.540759, 6.952523, 4.375695], [7.981275, 2.665305, 5.60132], [7.981275, 7.528899, 16.410982], [6.530696, 1.289729, 15.800202], [7.981275, 3.654473, 15.080963], [6.530594, 6.090082, 14.329875], [7.981275, -0.17962, 13.704501], [6.530835, 2.228154, 13.03112], [7.981275, 4.639942, 12.309975], [6.529625, 7.063903, 11.630046], [7.981275, 0.769691, 10.968287], [6.530016, 3.19439, 10.287918], [7.981275, 5.609891, 9.571808], [6.529245, 8.01381, 8.891892], [7.981275, 1.745416, 8.267184], [6.533995, 4.187615, 7.523658], [7.981275, 6.547945, 6.801738], [6.53379, 0.302534, 6.185983], [3.627477, 0.235254, 3.621179]]}}, {"cell": "Σ9(221) tilt boundary with one H", "site": "interstitial, with like sites only 2.89 Å apart, 5 neighbours at 2.02–2.04 Å and the next at 3.03", "energy_from_the_grain_eV": -0.109, "k_mesh": [4, 4, 2], "energy_eV": -729989.3165000193, "stress_GPa": [[0.7896, -0.0, -0.0], [-0.0, -0.3861, 0.0402], [-0.0, 0.0402, -0.2888]], "total_site_moment_bohr_magnetons": 0.0, "start_made_by": "relaxation in the learned potential PET-OMat", "start_angstrom": {"symbols": ["Ag", "Ag", "Ag", "Ag", "Ag", "Ag", "Ag", "Ag", "Ag", "Ag", "Ag", "Ag", "Ag", "Ag", "Ag", "Ag", "Ag", "Ag", "Ag", "Ag", "Ag", "Ag", "Ag", "Ag", "Ag", "Ag", "Ag", "Ag", "Ag", "Ag", "Ag", "Ag", "Ag", "Ag", "Ag", "Ag", "Ag", "Ag", "Ag", "Ag", "Ag", "Ag", "Ag", "Ag", "Ag", "Ag", "Ag", "Ag", "Ag", "Ag", "Ag", "Ag", "Ag", "Ag", "Ag", "Ag", "Ag", "Ag", "Ag", "Ag", "Ag", "Ag", "Ag", "Ag", "Ag", "Ag", "Ag", "Ag", "Ag", "Ag", "Ag", "Ag", "Ag", "Ag", "Ag", "Ag", "Ag", "Ag", "Ag", "Ag", "Ag", "Ag", "Ag", "Ag", "Ag", "Ag", "Ag", "Ag", "Ag", "Ag", "Ag", "Ag", "Ag", "Ag", "Ag", "Ag", "H"], "cell": [[8.707596, 0.0, 0.0], [0.0, 8.707596, 0.0], [0.0, -0.87076, 22.539511]], "positions": [[0.721581, 5.174368, 16.97681], [2.17251, 0.873352, 18.199678], [0.721581, 3.205898, 18.858144], [2.17272, 5.686398, 19.387172], [0.721581, -0.643879, 20.117274], [2.17156, 1.761711, 20.902296], [0.721581, 4.226205, 21.513951], [2.172117, 6.651687, 22.143195], [0.721581, 1.201963, 0.39672], [2.171541, 3.626538, 1.041442], [0.721581, 6.091239, 1.645321], [2.169675, 8.498897, 2.417509], [0.721581, 2.171058, 3.161193], [2.173536, 4.648239, 3.702134], [0.721581, 6.987499, 4.352494], [2.16934, 2.672353, 5.578348], [2.172532, 7.531678, 16.385656], [0.721581, 1.28691, 15.778786], [2.172875, 3.658746, 15.054517], [0.721581, 6.091302, 14.312086], [2.171924, -0.178722, 13.68451], [0.721581, 2.231061, 13.018213], [2.17183, 4.644172, 12.290332], [0.721581, 7.066844, 11.613438], [2.171102, 0.776522, 10.958317], [0.721581, 3.192472, 10.272089], [2.170847, 5.611817, 9.553532], [0.721581, 8.021263, 8.889123], [2.177744, 1.745569, 8.25243], [0.721581, 4.167745, 7.519872], [2.15923, 6.541033, 6.793067], [0.721581, 0.305835, 6.186595], [3.623572, 5.173347, 16.977592], [5.075379, 0.870964, 18.199569], [3.624705, 3.204229, 18.856117], [5.075379, 5.686833, 19.384033], [3.623011, -0.643757, 20.118912], [5.075379, 1.759049, 20.899104], [3.623482, 4.225223, 21.510792], [5.075379, 6.648479, 22.136653], [3.619836, 1.20577, 0.392915], [5.075379, 3.621607, 1.031018], [3.622181, 6.089109, 1.643333], [5.075379, 8.494479, 2.386191], [3.623926, 2.157358, 3.164635], [5.075379, 4.637639, 3.676367], [3.598869, 6.977823, 4.338769], [5.075379, 2.698956, 5.587484], [5.075379, 7.530273, 16.386007], [3.623975, 1.286841, 15.780503], [5.075379, 3.658795, 15.053375], [3.623702, 6.089259, 14.314996], [5.075379, -0.17926, 13.687158], [3.623514, 2.228226, 13.020716], [5.075379, 4.644958, 12.289154], [3.623633, 7.065188, 11.62128], [5.075379, 0.775785, 10.962511], [3.622781, 3.195625, 10.282991], [5.075379, 5.612526, 9.551565], [3.621107, 8.020144, 8.900769], [5.075379, 1.752469, 8.262813], [3.618347, 4.178435, 7.521657], [5.075379, 6.512735, 6.816966], [3.598777, 0.329957, 6.189093], [6.527186, 5.173347, 16.977592], [7.978248, 0.873352, 18.199678], [6.526053, 3.204229, 18.856117], [7.978038, 5.686398, 19.387172], [6.527747, -0.643757, 20.118912], [7.979198, 1.761711, 20.902296], [6.527276, 4.225223, 21.510792], [7.978641, 6.651687, 22.143195], [6.530921, 1.20577, 0.392915], [7.979217, 3.626538, 1.041442], [6.528577, 6.089109, 1.643333], [7.981083, 8.498897, 2.417509], [6.526832, 2.157358, 3.164635], [7.977222, 4.648239, 3.702134], [6.551889, 6.977823, 4.338769], [7.981418, 2.672353, 5.578348], [7.978226, 7.531678, 16.385656], [6.526783, 1.286841, 15.780503], [7.977883, 3.658746, 15.054517], [6.527056, 6.089259, 14.314996], [7.978833, -0.178722, 13.68451], [6.527244, 2.228226, 13.020716], [7.978928, 4.644172, 12.290332], [6.527125, 7.065188, 11.62128], [7.979656, 0.776522, 10.958317], [6.527976, 3.195625, 10.282991], [7.979911, 5.611817, 9.553532], [6.52965, 8.020144, 8.900769], [7.973014, 1.745569, 8.25243], [6.532411, 4.178435, 7.521657], [7.991528, 6.541033, 6.793067], [6.551981, 0.329957, 6.189093], [5.075379, -0.818903, 5.363369]]}, "relaxed_by_dft_angstrom": {"symbols": ["Ag", "Ag", "Ag", "Ag", "Ag", "Ag", "Ag", "Ag", "Ag", "Ag", "Ag", "Ag", "Ag", "Ag", "Ag", "Ag", "Ag", "Ag", "Ag", "Ag", "Ag", "Ag", "Ag", "Ag", "Ag", "Ag", "Ag", "Ag", "Ag", "Ag", "Ag", "Ag", "Ag", "Ag", "Ag", "Ag", "Ag", "Ag", "Ag", "Ag", "Ag", "Ag", "Ag", "Ag", "Ag", "Ag", "Ag", "Ag", "Ag", "Ag", "Ag", "Ag", "Ag", "Ag", "Ag", "Ag", "Ag", "Ag", "Ag", "Ag", "Ag", "Ag", "Ag", "Ag", "Ag", "Ag", "Ag", "Ag", "Ag", "Ag", "Ag", "Ag", "Ag", "Ag", "Ag", "Ag", "Ag", "Ag", "Ag", "Ag", "Ag", "Ag", "Ag", "Ag", "Ag", "Ag", "Ag", "Ag", "Ag", "Ag", "Ag", "Ag", "Ag", "Ag", "Ag", "Ag", "H"], "cell": [[8.707596, 0.0, 0.0], [0.0, 8.707596, 0.0], [0.0, -0.87076, 22.539511]], "positions": [[0.721581, 5.177435, 16.976079], [2.172582, 0.874164, 18.204071], [0.721581, 3.20834, 18.845555], [2.172289, 5.694535, 19.383324], [0.721581, -0.650223, 20.109582], [2.170825, 1.765141, 20.898155], [0.721581, 4.225383, 21.506866], [2.172089, 6.649269, 22.147452], [0.721581, 1.200076, 0.387849], [2.172363, 3.623423, 1.045585], [0.721581, 6.08667, 1.646857], [2.168846, 8.503847, 2.41825], [0.721581, 2.164302, 3.16158], [2.173408, 4.645843, 3.709346], [0.721581, 6.988775, 4.349139], [2.168673, 2.674978, 5.577315], [2.173055, 7.533623, 16.400098], [0.721581, 1.290667, 15.7847], [2.173656, 3.654195, 15.067343], [0.721581, 6.093955, 14.316826], [2.172212, -0.177421, 13.691547], [0.721581, 2.232479, 13.019364], [2.171787, 4.640586, 12.299972], [0.721581, 7.0656, 11.616404], [2.171529, 0.773862, 10.959659], [0.721581, 3.192947, 10.270761], [2.170946, 5.610328, 9.555952], [0.721581, 8.020958, 8.884293], [2.178224, 1.74654, 8.252016], [0.721581, 4.174212, 7.514569], [2.161415, 6.538622, 6.786483], [0.721581, 0.306596, 6.175403], [3.623102, 5.17601, 16.978703], [5.075379, 0.872676, 18.20272], [3.623546, 3.206553, 18.845549], [5.075379, 5.695219, 19.381497], [3.623053, -0.648488, 20.111888], [5.075379, 1.762653, 20.892774], [3.622673, 4.224507, 21.505833], [5.075379, 6.645943, 22.139772], [3.620153, 1.204461, 0.384368], [5.075379, 3.618886, 1.036091], [3.623971, 6.085263, 1.64741], [5.075379, 8.496269, 2.382417], [3.624183, 2.149205, 3.16463], [5.075379, 4.634986, 3.691583], [3.592364, 6.978688, 4.333708], [5.075379, 2.692042, 5.585275], [5.075379, 7.532331, 16.399983], [3.623994, 1.289853, 15.785754], [5.075379, 3.655223, 15.066101], [3.622754, 6.092468, 14.320485], [5.075379, -0.178679, 13.693679], [3.624597, 2.229439, 13.020928], [5.075379, 4.643234, 12.298435], [3.624467, 7.063854, 11.621997], [5.075379, 0.774309, 10.961526], [3.623254, 3.197364, 10.278717], [5.075379, 5.61014, 9.552861], [3.620794, 8.016548, 8.893305], [5.075379, 1.747691, 8.259359], [3.619707, 4.181341, 7.511106], [5.075379, 6.507524, 6.808317], [3.590182, 0.330263, 6.184747], [6.527656, 5.17601, 16.978703], [7.978176, 0.874164, 18.204071], [6.527212, 3.206553, 18.845549], [7.978469, 5.694535, 19.383324], [6.527705, -0.648488, 20.111888], [7.979933, 1.765141, 20.898155], [6.528085, 4.224507, 21.505833], [7.978669, 6.649269, 22.147452], [6.530605, 1.204461, 0.384368], [7.978395, 3.623423, 1.045585], [6.526787, 6.085263, 1.64741], [7.981912, 8.503847, 2.41825], [6.526575, 2.149205, 3.16463], [7.97735, 4.645843, 3.709346], [6.558394, 6.978688, 4.333708], [7.982085, 2.674978, 5.577315], [7.977702, 7.533623, 16.400098], [6.526764, 1.289853, 15.785754], [7.977102, 3.654195, 15.067343], [6.528004, 6.092468, 14.320485], [7.978546, -0.177421, 13.691547], [6.526161, 2.229439, 13.020928], [7.978971, 4.640586, 12.299972], [6.52629, 7.063854, 11.621997], [7.979229, 0.773862, 10.959659], [6.527504, 3.197364, 10.278717], [7.979812, 5.610328, 9.555952], [6.529964, 8.016548, 8.893305], [7.972534, 1.74654, 8.252016], [6.531051, 4.181341, 7.511106], [7.989343, 6.538622, 6.786483], [6.560576, 0.330263, 6.184747], [5.075379, -0.795645, 5.354247]]}}, {"cell": "Σ9(221) tilt boundary with one H", "site": "interstitial, with like sites only 2.89 Å apart, 4 neighbours at 1.91–1.96 Å and the next at 3.32", "energy_from_the_grain_eV": -0.093, "k_mesh": [4, 4, 2], "energy_eV": -729989.299937522, "stress_GPa": [[0.759, -0.0, -0.0], [-0.0, -0.415, -0.0174], [-0.0, -0.0174, -0.3281]], "total_site_moment_bohr_magnetons": 0.0, "start_made_by": "relaxation in the learned potential PET-OMat", "start_angstrom": {"symbols": ["Ag", "Ag", "Ag", "Ag", "Ag", "Ag", "Ag", "Ag", "Ag", "Ag", "Ag", "Ag", "Ag", "Ag", "Ag", "Ag", "Ag", "Ag", "Ag", "Ag", "Ag", "Ag", "Ag", "Ag", "Ag", "Ag", "Ag", "Ag", "Ag", "Ag", "Ag", "Ag", "Ag", "Ag", "Ag", "Ag", "Ag", "Ag", "Ag", "Ag", "Ag", "Ag", "Ag", "Ag", "Ag", "Ag", "Ag", "Ag", "Ag", "Ag", "Ag", "Ag", "Ag", "Ag", "Ag", "Ag", "Ag", "Ag", "Ag", "Ag", "Ag", "Ag", "Ag", "Ag", "Ag", "Ag", "Ag", "Ag", "Ag", "Ag", "Ag", "Ag", "Ag", "Ag", "Ag", "Ag", "Ag", "Ag", "Ag", "Ag", "Ag", "Ag", "Ag", "Ag", "Ag", "Ag", "Ag", "Ag", "Ag", "Ag", "Ag", "Ag", "Ag", "Ag", "Ag", "Ag", "H"], "cell": [[8.707596, 0.0, 0.0], [0.0, 8.707596, 0.0], [0.0, -0.87076, 22.539511]], "positions": [[0.73832, 5.159276, 16.980978], [2.187808, 0.880905, 18.20442], [0.750353, 3.223172, 18.895824], [2.187808, 5.710474, 19.391016], [0.730163, -0.632558, 20.132186], [2.187808, 1.759848, 20.921667], [0.736122, 4.242149, 21.529066], [2.187808, 6.664526, 22.152796], [0.740805, 1.205683, 0.424472], [2.187808, 3.636384, 1.047898], [0.73789, 6.098642, 1.662685], [2.187808, 8.49991, 2.447453], [0.737567, 2.17248, 3.174515], [2.187808, 4.649507, 3.711882], [0.736688, 6.985036, 4.361911], [2.187808, 2.670191, 5.585488], [2.187808, 7.526341, 16.397585], [0.748743, 1.274832, 15.755537], [2.187808, 3.6542, 15.049611], [0.742623, 6.085526, 14.309185], [2.187808, -0.193343, 13.667457], [0.736637, 2.221933, 13.008483], [2.187808, 4.638307, 12.284283], [0.734446, 7.061415, 11.606009], [2.187808, 0.770968, 10.94844], [0.735151, 3.19548, 10.273926], [2.187808, 5.610742, 9.545712], [0.737724, 8.017701, 8.878776], [2.187808, 1.752702, 8.253956], [0.736877, 4.182654, 7.508858], [2.187808, 6.552594, 6.780582], [0.737484, 0.313355, 6.184428], [3.637297, 5.159276, 16.980978], [5.046632, 0.869223, 18.216611], [3.625264, 3.223172, 18.895824], [5.089434, 5.706957, 19.394289], [3.645454, -0.632558, 20.132186], [5.08444, 1.769225, 20.940057], [3.639494, 4.242149, 21.529066], [5.087592, 6.660575, 22.1711], [3.634812, 1.205683, 0.424472], [5.089667, 3.637727, 1.06504], [3.637727, 6.098642, 1.662685], [5.089336, 8.503635, 2.445898], [3.638049, 2.17248, 3.174515], [5.090667, 4.653309, 3.721389], [3.638929, 6.985036, 4.361911], [5.08961, 2.668137, 5.585178], [5.075393, 7.518795, 16.380403], [3.626874, 1.274832, 15.755537], [5.085663, 3.666737, 15.030347], [3.632994, 6.085526, 14.309185], [5.090016, -0.187584, 13.671146], [3.63898, 2.221933, 13.008483], [5.090637, 4.647049, 12.280128], [3.64117, 7.061415, 11.606009], [5.089476, 0.770468, 10.943528], [3.640466, 3.19548, 10.273926], [5.090074, 5.611146, 9.539956], [3.637893, 8.017701, 8.878776], [5.090164, 1.752612, 8.251407], [3.63874, 4.182654, 7.508858], [5.090204, 6.553625, 6.779187], [3.638133, 0.313355, 6.184428], [6.541606, 5.186536, 16.977555], [8.036581, 0.869223, 18.216611], [6.541606, 3.243083, 18.908825], [7.993779, 5.706957, 19.394289], [6.541606, -0.637422, 20.151621], [7.998773, 1.769225, 20.940057], [6.541606, 4.241927, 21.533115], [7.995621, 6.660575, 22.1711], [6.541606, 1.209728, 0.426964], [7.993545, 3.637727, 1.06504], [6.541606, 6.098701, 1.665349], [7.993876, 8.503635, 2.445898], [6.541606, 2.172234, 3.17764], [7.992546, 4.653309, 3.721389], [6.541606, 6.989259, 4.361162], [7.993603, 2.668137, 5.585178], [8.00782, 7.518795, 16.380403], [6.541606, 1.256591, 15.71574], [7.99755, 3.666737, 15.030347], [6.541606, 6.094188, 14.308936], [7.993197, -0.187584, 13.671146], [6.541606, 2.224051, 13.00316], [7.992575, 4.647049, 12.280128], [6.541606, 7.062624, 11.602978], [7.993737, 0.770468, 10.943528], [6.541606, 3.195358, 10.273547], [7.993139, 5.611146, 9.539956], [6.541606, 8.017741, 8.877404], [7.993049, 1.752612, 8.251407], [6.541606, 4.182207, 7.507657], [7.993009, 6.553625, 6.779187], [6.541606, 0.313688, 6.185351], [6.541606, 1.883381, 17.523414]]}, "relaxed_by_dft_angstrom": {"symbols": ["Ag", "Ag", "Ag", "Ag", "Ag", "Ag", "Ag", "Ag", "Ag", "Ag", "Ag", "Ag", "Ag", "Ag", "Ag", "Ag", "Ag", "Ag", "Ag", "Ag", "Ag", "Ag", "Ag", "Ag", "Ag", "Ag", "Ag", "Ag", "Ag", "Ag", "Ag", "Ag", "Ag", "Ag", "Ag", "Ag", "Ag", "Ag", "Ag", "Ag", "Ag", "Ag", "Ag", "Ag", "Ag", "Ag", "Ag", "Ag", "Ag", "Ag", "Ag", "Ag", "Ag", "Ag", "Ag", "Ag", "Ag", "Ag", "Ag", "Ag", "Ag", "Ag", "Ag", "Ag", "Ag", "Ag", "Ag", "Ag", "Ag", "Ag", "Ag", "Ag", "Ag", "Ag", "Ag", "Ag", "Ag", "Ag", "Ag", "Ag", "Ag", "Ag", "Ag", "Ag", "Ag", "Ag", "Ag", "Ag", "Ag", "Ag", "Ag", "Ag", "Ag", "Ag", "Ag", "Ag", "H"], "cell": [[8.707596, 0.0, 0.0], [0.0, 8.707596, 0.0], [0.0, -0.87076, 22.539511]], "positions": [[0.740076, 5.158761, 16.982432], [2.187808, 0.885538, 18.205634], [0.748288, 3.225186, 18.890383], [2.187808, 5.716092, 19.39409], [0.731101, -0.636107, 20.130377], [2.187808, 1.764438, 20.922045], [0.735155, 4.243862, 21.527943], [2.187808, 6.665784, 22.160739], [0.740902, 1.206911, 0.420006], [2.187808, 3.637951, 1.056957], [0.738678, 6.096998, 1.668859], [2.187808, 8.504078, 2.452985], [0.738912, 2.164719, 3.1778], [2.187808, 4.647834, 3.726572], [0.736645, 6.984597, 4.357349], [2.187808, 2.667745, 5.586751], [2.187808, 7.527316, 16.408594], [0.748482, 1.275476, 15.759329], [2.187808, 3.646954, 15.058957], [0.742753, 6.08532, 14.312704], [2.187808, -0.193931, 13.670738], [0.736575, 2.224603, 13.006094], [2.187808, 4.635294, 12.286611], [0.733414, 7.061241, 11.604938], [2.187808, 0.771962, 10.947152], [0.73475, 3.196937, 10.263986], [2.187808, 5.611633, 9.546884], [0.738034, 8.015497, 8.870654], [2.187808, 1.748168, 8.249208], [0.73715, 4.187993, 7.499515], [2.187808, 6.546943, 6.77133], [0.737673, 0.311452, 6.170994], [3.635541, 5.158761, 16.982432], [5.043765, 0.865474, 18.224008], [3.627329, 3.225186, 18.890383], [5.089363, 5.718185, 19.390995], [3.644515, -0.636107, 20.130377], [5.085352, 1.77227, 20.938975], [3.640462, 4.243862, 21.527943], [5.08798, 6.662088, 22.179026], [3.634714, 1.206911, 0.420006], [5.089832, 3.635343, 1.071814], [3.636939, 6.096998, 1.668859], [5.090157, 8.510114, 2.454095], [3.636705, 2.164719, 3.1778], [5.089291, 4.651012, 3.732705], [3.638972, 6.984597, 4.357349], [5.087801, 2.666986, 5.585148], [5.076816, 7.518395, 16.393963], [3.627135, 1.275476, 15.759329], [5.085429, 3.662508, 15.04094], [3.632863, 6.08532, 14.312704], [5.089148, -0.187716, 13.676422], [3.639042, 2.224603, 13.006094], [5.09033, 4.64503, 12.284873], [3.642202, 7.061241, 11.604938], [5.089078, 0.770479, 10.940556], [3.640866, 3.196937, 10.263986], [5.091286, 5.609746, 9.538514], [3.637582, 8.015497, 8.870654], [5.090892, 1.748341, 8.244863], [3.638466, 4.187993, 7.499515], [5.090725, 6.54989, 6.771737], [3.637944, 0.311452, 6.170994], [6.541606, 5.183187, 16.976835], [8.039448, 0.865474, 18.224008], [6.541606, 3.252327, 18.907227], [7.99385, 5.718185, 19.390995], [6.541606, -0.636014, 20.154222], [7.997861, 1.77227, 20.938975], [6.541606, 4.244462, 21.530083], [7.995232, 6.662088, 22.179026], [6.541606, 1.209607, 0.423832], [7.99338, 3.635343, 1.071814], [6.541606, 6.09399, 1.669117], [7.993055, 8.510114, 2.454095], [6.541606, 2.162722, 3.183388], [7.993922, 4.651012, 3.732705], [6.541606, 6.984789, 4.355252], [7.995412, 2.666986, 5.585148], [8.006396, 7.518395, 16.393963], [6.541606, 1.255493, 15.710487], [7.997784, 3.662508, 15.04094], [6.541606, 6.093407, 14.312919], [7.994065, -0.187716, 13.676422], [6.541606, 2.227181, 12.999622], [7.992883, 4.64503, 12.284873], [6.541606, 7.062833, 11.603205], [7.994134, 0.770479, 10.940556], [6.541606, 3.196646, 10.26532], [7.991927, 5.609746, 9.538514], [6.541606, 8.016596, 8.868919], [7.99232, 1.748341, 8.244863], [6.541606, 4.186349, 7.493422], [7.992488, 6.54989, 6.771737], [6.541606, 0.312937, 6.167339], [6.541606, 1.901459, 17.505242]]}}, {"cell": "Σ9(221) tilt boundary with one H", "site": "in place of one Ag, 1.4 Å from site 2, with like sites only 2.90 Å apart, 4 neighbours at 1.90–2.16 Å and the next at 3.20", "energy_from_the_grain_eV": 0.263, "k_mesh": [4, 4, 2], "energy_eV": -722384.9735051282, "stress_GPa": [[1.2788, -0.0, -0.0], [-0.0, 0.3874, -0.1921], [-0.0, -0.1921, 0.6571]], "total_site_moment_bohr_magnetons": 0.0, "start_made_by": "relaxation in the learned potential PET-OMat", "start_angstrom": {"symbols": ["Ag", "Ag", "Ag", "Ag", "Ag", "Ag", "Ag", "Ag", "Ag", "Ag", "Ag", "Ag", "Ag", "Ag", "Ag", "Ag", "Ag", "Ag", "Ag", "Ag", "Ag", "Ag", "Ag", "Ag", "Ag", "Ag", "Ag", "Ag", "Ag", "Ag", "Ag", "Ag", "Ag", "Ag", "Ag", "Ag", "Ag", "Ag", "Ag", "Ag", "Ag", "Ag", "Ag", "Ag", "Ag", "Ag", "Ag", "Ag", "Ag", "Ag", "Ag", "Ag", "Ag", "Ag", "Ag", "Ag", "Ag", "Ag", "Ag", "Ag", "Ag", "Ag", "Ag", "Ag", "Ag", "Ag", "H", "Ag", "Ag", "Ag", "Ag", "Ag", "Ag", "Ag", "Ag", "Ag", "Ag", "Ag", "Ag", "Ag", "Ag", "Ag", "Ag", "Ag", "Ag", "Ag", "Ag", "Ag", "Ag", "Ag", "Ag", "Ag", "Ag", "Ag", "Ag", "Ag"], "cell": [[8.707596, 0.0, 0.0], [0.0, 8.707596, 0.0], [0.0, -0.87076, 22.539511]], "positions": [[0.713514, 5.102526, 16.936058], [2.173317, 0.933181, 18.180387], [0.701966, 3.23681, 18.886069], [2.173317, 5.729265, 19.328875], [0.70799, -0.607873, 20.054614], [2.173317, 1.781516, 20.895728], [0.730083, 4.270107, 21.500171], [2.173317, 6.700801, 22.101443], [0.725694, 1.223608, 0.386073], [2.173317, 3.655806, 1.038803], [0.727463, 6.125313, 1.629554], [2.173317, 8.52049, 2.418033], [0.717326, 2.191313, 3.142161], [2.173317, 4.665945, 3.70261], [0.716556, 7.0032, 4.340834], [2.173317, 2.665448, 5.569382], [2.173317, 7.487304, 16.450784], [0.722583, 1.222177, 15.769133], [2.173317, 3.602681, 15.020006], [0.71519, 6.061775, 14.339029], [2.173317, -0.226484, 13.697698], [0.710371, 2.170998, 13.017582], [2.173317, 4.608634, 12.301383], [0.722032, 7.028878, 11.626607], [2.173317, 0.737979, 10.952359], [0.715881, 3.169675, 10.294739], [2.173317, 5.584903, 9.554521], [0.721664, 7.990812, 8.881848], [2.173317, 1.740215, 8.257432], [0.719819, 4.166579, 7.517315], [2.173317, 6.537103, 6.765088], [0.719894, 0.31049, 6.191671], [3.63312, 5.102526, 16.936058], [5.106284, 0.993367, 18.189013], [3.644669, 3.23681, 18.886069], [5.056956, 5.758325, 19.266306], [3.638644, -0.607873, 20.054614], [5.080996, 1.787185, 20.888274], [3.616551, 4.270107, 21.500171], [5.074645, 6.680291, 22.098455], [3.62094, 1.223608, 0.386073], [5.083325, 3.667424, 0.993949], [3.619171, 6.125313, 1.629554], [5.078781, 8.515594, 2.400867], [3.629308, 2.191313, 3.142161], [5.077889, 4.660977, 3.670283], [3.630078, 7.0032, 4.340834], [5.079264, 2.6739, 5.567691], [5.098911, 7.451303, 16.547166], [3.624051, 1.222177, 15.769133], [5.096107, 3.603292, 15.096904], [3.631444, 6.061775, 14.339029], [5.085409, -0.25985, 13.736627], [3.636263, 2.170998, 13.017582], [5.085633, 4.609381, 12.346885], [3.624602, 7.028878, 11.626607], [5.078572, 0.723771, 10.965844], [3.630753, 3.169675, 10.294739], [5.078315, 5.584759, 9.572438], [3.62497, 7.990812, 8.881848], [5.078117, 1.735557, 8.260062], [3.626815, 4.166579, 7.517315], [5.078573, 6.538252, 6.771041], [3.62674, 0.31049, 6.191671], [6.527115, 3.576451, 17.648079], [7.947946, 0.993367, 18.189013], [6.527115, 4.581852, 19.261618], [7.997274, 5.758325, 19.266306], [6.527115, -0.595411, 20.066913], [7.973234, 1.787185, 20.888274], [6.527115, 4.245238, 21.381929], [7.979585, 6.680291, 22.098455], [6.527115, 1.221712, 0.371263], [7.970905, 3.667424, 0.993949], [6.527115, 6.113982, 1.588722], [7.975449, 8.515594, 2.400867], [6.527115, 2.191922, 3.131297], [7.976341, 4.660977, 3.670283], [6.527115, 6.996169, 4.328308], [7.974966, 2.6739, 5.567691], [7.955319, 7.451303, 16.547166], [6.527115, 1.214196, 15.770444], [7.958123, 3.603292, 15.096904], [6.527115, 6.020823, 14.485674], [7.968821, -0.25985, 13.736627], [6.527115, 2.163488, 13.027072], [7.968597, 4.609381, 12.346885], [6.527115, 7.014617, 11.661766], [7.975658, 0.723771, 10.965844], [6.527115, 3.167202, 10.304523], [7.975915, 5.584759, 9.572438], [6.527115, 7.988787, 8.891952], [7.976113, 1.735557, 8.260062], [6.527115, 4.166542, 7.525219], [7.975657, 6.538252, 6.771041], [6.527115, 0.306016, 6.186967]]}, "relaxed_by_dft_angstrom": {"symbols": ["Ag", "Ag", "Ag", "Ag", "Ag", "Ag", "Ag", "Ag", "Ag", "Ag", "Ag", "Ag", "Ag", "Ag", "Ag", "Ag", "Ag", "Ag", "Ag", "Ag", "Ag", "Ag", "Ag", "Ag", "Ag", "Ag", "Ag", "Ag", "Ag", "Ag", "Ag", "Ag", "Ag", "Ag", "Ag", "Ag", "Ag", "Ag", "Ag", "Ag", "Ag", "Ag", "Ag", "Ag", "Ag", "Ag", "Ag", "Ag", "Ag", "Ag", "Ag", "Ag", "Ag", "Ag", "Ag", "Ag", "Ag", "Ag", "Ag", "Ag", "Ag", "Ag", "Ag", "Ag", "Ag", "Ag", "H", "Ag", "Ag", "Ag", "Ag", "Ag", "Ag", "Ag", "Ag", "Ag", "Ag", "Ag", "Ag", "Ag", "Ag", "Ag", "Ag", "Ag", "Ag", "Ag", "Ag", "Ag", "Ag", "Ag", "Ag", "Ag", "Ag", "Ag", "Ag", "Ag"], "cell": [[8.707596, 0.0, 0.0], [0.0, 8.707596, 0.0], [0.0, -0.87076, 22.539511]], "positions": [[0.712913, 5.106416, 16.938578], [2.173317, 0.935094, 18.178781], [0.70258, 3.239955, 18.875953], [2.173317, 5.740503, 19.332359], [0.709662, -0.602891, 20.059379], [2.173317, 1.788761, 20.891778], [0.728753, 4.270343, 21.497455], [2.173317, 6.699811, 22.115118], [0.724808, 1.226585, 0.377937], [2.173317, 3.656521, 1.04447], [0.726469, 6.121298, 1.634517], [2.173317, 8.524035, 2.42378], [0.71891, 2.181255, 3.146024], [2.173317, 4.663795, 3.718018], [0.715349, 7.000257, 4.335981], [2.173317, 2.660432, 5.568912], [2.173317, 7.490578, 16.455311], [0.722014, 1.218279, 15.769024], [2.173317, 3.593348, 15.03974], [0.71499, 6.061253, 14.339891], [2.173317, -0.227536, 13.696765], [0.710862, 2.175656, 13.015987], [2.173317, 4.60531, 12.307653], [0.721976, 7.029039, 11.624461], [2.173317, 0.739723, 10.94927], [0.71607, 3.171515, 10.286049], [2.173317, 5.585557, 9.553165], [0.722467, 7.988804, 8.872445], [2.173317, 1.736789, 8.25115], [0.720506, 4.1698, 7.506056], [2.173317, 6.530435, 6.75529], [0.719233, 0.307122, 6.177419], [3.633721, 5.106416, 16.938578], [5.105976, 0.991928, 18.192], [3.644054, 3.239955, 18.875953], [5.053798, 5.781317, 19.2653], [3.636972, -0.602891, 20.059379], [5.083516, 1.800631, 20.884241], [3.617881, 4.270343, 21.497455], [5.076294, 6.679256, 22.105783], [3.621826, 1.226585, 0.377937], [5.082659, 3.663894, 1.004403], [3.620165, 6.121298, 1.634517], [5.07687, 8.519884, 2.404004], [3.627724, 2.181255, 3.146024], [5.077082, 4.655882, 3.686928], [3.631285, 7.000257, 4.335981], [5.079122, 2.668591, 5.569759], [5.103758, 7.44766, 16.557817], [3.62462, 1.218279, 15.769024], [5.096193, 3.602356, 15.107091], [3.631644, 6.061253, 14.339891], [5.084173, -0.26, 13.738628], [3.635772, 2.175656, 13.015987], [5.085913, 4.608645, 12.349405], [3.624658, 7.029039, 11.624461], [5.077203, 0.724043, 10.963418], [3.630564, 3.171515, 10.286049], [5.078097, 5.583439, 9.569925], [3.624167, 7.988804, 8.872445], [5.079216, 1.731554, 8.256209], [3.626128, 4.1698, 7.506056], [5.077786, 6.532872, 6.763508], [3.627401, 0.307122, 6.177419], [6.527115, 3.57187, 17.643624], [7.948254, 0.991928, 18.192], [6.527115, 4.584651, 19.256374], [8.000432, 5.781317, 19.2653], [6.527115, -0.583769, 20.076203], [7.970714, 1.800631, 20.884241], [6.527115, 4.24485, 21.391959], [7.977936, 6.679256, 22.105783], [6.527115, 1.223026, 0.369687], [7.971571, 3.663894, 1.004403], [6.527115, 6.109004, 1.597028], [7.97736, 8.519884, 2.404004], [6.527115, 2.179243, 3.140707], [7.977148, 4.655882, 3.686928], [6.527115, 6.993908, 4.320544], [7.975108, 2.668591, 5.569759], [7.950472, 7.44766, 16.557817], [6.527115, 1.208538, 15.76693], [7.958037, 3.602356, 15.107091], [6.527115, 6.020723, 14.493321], [7.970057, -0.26, 13.738628], [6.527115, 2.165763, 13.02288], [7.968317, 4.608645, 12.349405], [6.527115, 7.014967, 11.662441], [7.977027, 0.724043, 10.963418], [6.527115, 3.169552, 10.295756], [7.976133, 5.583439, 9.569925], [6.527115, 7.985863, 8.883829], [7.975014, 1.731554, 8.256209], [6.527115, 4.172363, 7.510402], [7.976444, 6.532872, 6.763508], [6.527115, 0.301215, 6.172413]]}}, {"cell": "clean Σ5(100) twist boundary", "dft_version": "0.2.0", "k_mesh": [4, 4, 2], "energy_eV": -760389.0121489483, "stress_GPa": [[1.06, -0.0286, 0.0035], [-0.0286, 1.1029, 0.0017], [0.0035, 0.0017, 0.3469]], "total_site_moment_bohr_magnetons": 0.0, "start_made_by": "relaxation in the learned potential PET-OMat", "start_angstrom": {"symbols": ["Ag", "Ag", "Ag", "Ag", "Ag", "Ag", "Ag", "Ag", "Ag", "Ag", "Ag", "Ag", "Ag", "Ag", "Ag", "Ag", "Ag", "Ag", "Ag", "Ag", "Ag", "Ag", "Ag", "Ag", "Ag", "Ag", "Ag", "Ag", "Ag", "Ag", "Ag", "Ag", "Ag", "Ag", "Ag", "Ag", "Ag", "Ag", "Ag", "Ag", "Ag", "Ag", "Ag", "Ag", "Ag", "Ag", "Ag", "Ag", "Ag", "Ag", "Ag", "Ag", "Ag", "Ag", "Ag", "Ag", "Ag", "Ag", "Ag", "Ag", "Ag", "Ag", "Ag", "Ag", "Ag", "Ag", "Ag", "Ag", "Ag", "Ag", "Ag", "Ag", "Ag", "Ag", "Ag", "Ag", "Ag", "Ag", "Ag", "Ag", "Ag", "Ag", "Ag", "Ag", "Ag", "Ag", "Ag", "Ag", "Ag", "Ag", "Ag", "Ag", "Ag", "Ag", "Ag", "Ag", "Ag", "Ag", "Ag", "Ag"], "cell": [[8.707596, -2.902532, 0.0], [2.902532, 8.707596, 0.0], [2.322026, 1.161013, 21.199068]], "positions": [[11.021211, 4.079211, 16.88076], [5.206446, 4.1582, 17.155065], [5.296016, 6.994522, 17.153913], [2.237293, 1.16633, 17.154943], [11.03289, 1.100667, 17.155405], [12.455213, 5.500447, 19.139728], [6.668747, 5.534104, 19.210138], [9.589259, 2.657854, 19.149111], [3.795747, 2.606174, 19.139265], [3.732892, 5.552141, 19.139755], [-0.008127, 0.016319, 0.010571], [8.709951, 0.014754, 0.010355], [8.705249, 2.922838, 0.026208], [5.210651, 4.075877, 21.194002], [2.883923, 5.822948, 0.010787], [1.460686, 1.498269, 2.080482], [10.183007, 1.446574, 2.080454], [10.120153, 4.392542, 2.080945], [4.32664, 4.340861, 2.071099], [7.247153, 1.464612, 2.010072], [2.894688, 2.919504, 4.33945], [2.883009, 5.898048, 4.064805], [11.678606, 5.832385, 4.065267], [8.619883, 0.004194, 4.066297], [8.709453, 2.840515, 4.065145], [4.288993, 7.327638, 14.664679], [9.570921, -0.274099, 14.938984], [9.044216, 3.734495, 14.664339], [11.366513, 2.102775, 14.664801], [4.868726, 3.152712, 14.665831], [9.279566, 1.719918, 12.680479], [2.859581, 2.92118, 12.670633], [11.018485, 4.080808, 12.609606], [4.670999, 5.236505, 12.680016], [12.765568, 6.440314, 12.679989], [11.311748, 2.048092, 10.610105], [4.931215, 3.218429, 10.609889], [4.352328, 7.274881, 10.625742], [9.563571, -0.276166, 10.594468], [8.984685, 3.780286, 10.610321], [4.636334, 5.278797, 8.539731], [1.150331, 0.558401, 8.540221], [9.2449, 1.762211, 8.540194], [2.897414, 2.917907, 8.610604], [11.056318, 4.077535, 8.549577], [9.626907, -0.328923, 6.555531], [9.047174, 3.846004, 6.554378], [2.549387, 4.89594, 6.555409], [4.871683, 3.26422, 6.555871], [4.344979, 7.272814, 6.281226], [5.216147, 1.176679, 16.88076], [11.01151, 7.060732, 17.155065], [8.198548, 1.189458, 17.153913], [8.042357, 4.068862, 17.154943], [8.130358, 6.905731, 17.155405], [6.650149, 2.597915, 19.139728], [9.571279, -0.27096, 19.210138], [6.686728, 8.462918, 19.149111], [9.600811, 5.508705, 19.139265], [6.635424, -0.252923, 19.139755], [5.796937, 2.918851, 0.010571], [5.807419, 5.819818, 0.010355], [2.900185, 0.020306, 0.026208], [11.015715, 6.978409, 21.194002], [5.786455, 0.017884, 0.010787], [7.26575, 4.400801, 2.080482], [7.280476, 7.251638, 2.080454], [4.315089, 1.49001, 2.080945], [7.229172, -1.464203, 2.071099], [4.344621, 7.269675, 2.010072], [8.699752, 5.822036, 4.33945], [5.785541, 0.092984, 4.064805], [5.873543, 2.929853, 4.065267], [5.717351, 5.809258, 4.066297], [2.904389, -0.062016, 4.065145], [7.191525, 1.522574, 14.664679], [6.668389, 5.530965, 14.938984], [3.239152, 0.831964, 14.664339], [8.463981, 7.907839, 14.664801], [10.673789, 6.055243, 14.665831], [6.377034, 7.524982, 12.680479], [8.664645, 5.823712, 12.670633], [5.213421, 1.178276, 12.609606], [7.573531, -0.568559, 12.680016], [6.960504, 3.537782, 12.679989], [5.506684, -0.85444, 10.610105], [10.736278, 6.120961, 10.609889], [7.25486, 1.469817, 10.625742], [6.661039, 5.528898, 10.594468], [3.179621, 0.877754, 10.610321], [7.538866, -0.526266, 8.539731], [6.955395, 3.460933, 8.540221], [6.342368, 7.567275, 8.540194], [8.702478, 5.820439, 8.610604], [5.251254, 1.175003, 8.549577], [6.724375, 5.476141, 6.555531], [3.24211, 0.943472, 6.554378], [5.451919, -0.909124, 6.555409], [10.676747, 6.166752, 6.555871], [7.247511, 1.46775, 6.281226]]}, "relaxed_by_dft_angstrom": {"symbols": ["Ag", "Ag", "Ag", "Ag", "Ag", "Ag", "Ag", "Ag", "Ag", "Ag", "Ag", "Ag", "Ag", "Ag", "Ag", "Ag", "Ag", "Ag", "Ag", "Ag", "Ag", "Ag", "Ag", "Ag", "Ag", "Ag", "Ag", "Ag", "Ag", "Ag", "Ag", "Ag", "Ag", "Ag", "Ag", "Ag", "Ag", "Ag", "Ag", "Ag", "Ag", "Ag", "Ag", "Ag", "Ag", "Ag", "Ag", "Ag", "Ag", "Ag", "Ag", "Ag", "Ag", "Ag", "Ag", "Ag", "Ag", "Ag", "Ag", "Ag", "Ag", "Ag", "Ag", "Ag", "Ag", "Ag", "Ag", "Ag", "Ag", "Ag", "Ag", "Ag", "Ag", "Ag", "Ag", "Ag", "Ag", "Ag", "Ag", "Ag", "Ag", "Ag", "Ag", "Ag", "Ag", "Ag", "Ag", "Ag", "Ag", "Ag", "Ag", "Ag", "Ag", "Ag", "Ag", "Ag", "Ag", "Ag", "Ag", "Ag"], "cell": [[8.707596, -2.902532, 0.0], [2.902532, 8.707596, 0.0], [2.322026, 1.161013, 21.199068]], "positions": [[11.021211, 4.079211, 16.88076], [5.206446, 4.1582, 17.155065], [5.296016, 6.994522, 17.153913], [2.237293, 1.16633, 17.154943], [11.03289, 1.100667, 17.155405], [12.455213, 5.500447, 19.139728], [6.668747, 5.534104, 19.210138], [9.58926, 2.657854, 19.149111], [3.795747, 2.606173, 19.139265], [3.732892, 5.552141, 19.139755], [-0.008127, 0.016319, 0.010571], [8.709951, 0.014754, 0.010355], [8.705249, 2.922838, 0.026208], [5.210651, 4.075877, 21.194002], [2.883923, 5.822948, 0.010787], [1.460686, 1.498269, 2.080482], [10.183007, 1.446574, 2.080455], [10.120153, 4.392542, 2.080945], [4.32664, 4.340861, 2.071099], [7.247153, 1.464611, 2.010072], [2.894688, 2.919504, 4.33945], [2.883009, 5.898048, 4.064805], [11.678607, 5.832385, 4.065267], [8.619883, 0.004194, 4.066297], [8.709453, 2.840515, 4.065145], [4.288993, 7.327638, 14.664679], [9.570921, -0.274099, 14.938984], [9.044217, 3.734495, 14.664339], [11.366513, 2.102775, 14.664801], [4.868726, 3.152711, 14.665831], [9.279566, 1.719918, 12.680479], [2.859581, 2.92118, 12.670633], [11.018485, 4.080808, 12.609606], [4.670999, 5.236505, 12.680016], [12.765568, 6.440314, 12.679989], [11.311748, 2.048092, 10.610105], [4.931215, 3.218429, 10.609889], [4.352328, 7.274881, 10.625742], [9.563571, -0.276166, 10.594468], [8.984685, 3.780286, 10.610321], [4.636334, 5.278797, 8.539731], [1.150331, 0.558401, 8.540221], [9.2449, 1.762211, 8.540194], [2.897414, 2.917907, 8.610604], [11.056318, 4.077535, 8.549577], [9.626907, -0.328923, 6.555531], [9.047174, 3.846004, 6.554379], [2.549387, 4.89594, 6.555409], [4.871683, 3.26422, 6.555871], [4.344979, 7.272814, 6.281226], [5.216147, 1.176679, 16.88076], [11.01151, 7.060732, 17.155065], [8.198548, 1.189458, 17.153913], [8.042357, 4.068862, 17.154943], [8.130358, 6.905731, 17.155405], [6.650149, 2.597915, 19.139728], [9.571279, -0.27096, 19.210138], [6.686728, 8.462918, 19.149111], [9.600811, 5.508705, 19.139265], [6.635424, -0.252923, 19.139755], [5.796937, 2.918851, 0.010571], [5.807419, 5.819818, 0.010355], [2.900185, 0.020306, 0.026208], [11.015715, 6.978409, 21.194002], [5.786455, 0.017884, 0.010787], [7.26575, 4.400801, 2.080482], [7.280475, 7.251638, 2.080455], [4.315089, 1.49001, 2.080945], [7.229172, -1.464203, 2.071099], [4.344621, 7.269675, 2.010072], [8.699752, 5.822036, 4.33945], [5.785541, 0.092984, 4.064805], [5.873543, 2.929853, 4.065267], [5.717351, 5.809258, 4.066297], [2.904389, -0.062017, 4.065145], [7.191525, 1.522574, 14.664679], [6.668389, 5.530965, 14.938984], [3.239153, 0.831963, 14.664339], [8.463981, 7.907839, 14.664801], [10.67379, 6.055243, 14.665831], [6.377034, 7.524982, 12.680479], [8.664645, 5.823712, 12.670633], [5.213421, 1.178276, 12.609606], [7.573531, -0.568559, 12.680016], [6.960504, 3.537782, 12.679989], [5.506684, -0.85444, 10.610105], [10.736279, 6.120961, 10.609889], [7.25486, 1.469817, 10.625742], [6.661039, 5.528898, 10.594468], [3.179621, 0.877754, 10.610321], [7.538866, -0.526267, 8.539731], [6.955395, 3.460933, 8.540221], [6.342368, 7.567275, 8.540194], [8.702478, 5.820439, 8.610604], [5.251254, 1.175003, 8.549577], [6.724375, 5.476141, 6.555531], [3.24211, 0.943472, 6.554379], [5.451919, -0.909124, 6.555409], [10.676747, 6.166752, 6.555871], [7.247511, 1.46775, 6.281226]]}}, {"cell": "Σ5(100) twist boundary with one H", "site": "interstitial, 4 neighbours at 1.88–2.17 Å and the next at 2.94", "energy_from_the_grain_eV": -0.138, "k_mesh": [4, 4, 2], "energy_eV": -760404.3903282449, "stress_GPa": [[0.9416, -0.0199, -0.0654], [-0.0199, 0.9136, 0.0602], [-0.0654, 0.0602, 0.1212]], "total_site_moment_bohr_magnetons": 0.0, "start_made_by": "relaxation in the learned potential PET-OMat", "start_angstrom": {"symbols": ["Ag", "Ag", "Ag", "Ag", "Ag", "Ag", "Ag", "Ag", "Ag", "Ag", "Ag", "Ag", "Ag", "Ag", "Ag", "Ag", "Ag", "Ag", "Ag", "Ag", "Ag", "Ag", "Ag", "Ag", "Ag", "Ag", "Ag", "Ag", "Ag", "Ag", "Ag", "Ag", "Ag", "Ag", "Ag", "Ag", "Ag", "Ag", "Ag", "Ag", "Ag", "Ag", "Ag", "Ag", "Ag", "Ag", "Ag", "Ag", "Ag", "Ag", "Ag", "Ag", "Ag", "Ag", "Ag", "Ag", "Ag", "Ag", "Ag", "Ag", "Ag", "Ag", "Ag", "Ag", "Ag", "Ag", "Ag", "Ag", "Ag", "Ag", "Ag", "Ag", "Ag", "Ag", "Ag", "Ag", "Ag", "Ag", "Ag", "Ag", "Ag", "Ag", "Ag", "Ag", "Ag", "Ag", "Ag", "Ag", "Ag", "Ag", "Ag", "Ag", "Ag", "Ag", "Ag", "Ag", "Ag", "Ag", "Ag", "Ag", "H"], "cell": [[8.707596, -2.902532, 0.0], [2.902532, 8.707596, 0.0], [2.322026, 1.161013, 21.199068]], "positions": [[11.036241, 4.07392, 16.882757], [5.238097, 4.124658, 17.18076], [5.326092, 6.981057, 17.142414], [2.280015, 1.170243, 17.172361], [11.059906, 1.093559, 17.148998], [12.509653, 5.473142, 19.147296], [6.704883, 5.506972, 19.217747], [9.621921, 2.618428, 19.160796], [3.819501, 2.591575, 19.158843], [3.767384, 5.539333, 19.133977], [0.022732, -0.005393, 0.024101], [8.744954, -0.004248, 0.021617], [8.740123, 2.898493, 0.028857], [5.239073, 4.054637, 21.201498], [2.918449, 5.797886, 0.019755], [1.490724, 1.473705, 2.092922], [10.210673, 1.425458, 2.085681], [10.14768, 4.368627, 2.090193], [4.358432, 4.315579, 2.06868], [7.278858, 1.44725, 2.017648], [2.902094, 2.911203, 4.340759], [2.920411, 5.87383, 4.056592], [11.699264, 5.809545, 4.074253], [8.640535, -0.019129, 4.065799], [8.744933, 2.816113, 4.08196], [4.225771, 7.383267, 14.665516], [9.536012, -0.242342, 14.937337], [9.022245, 3.776213, 14.650695], [11.32944, 2.134637, 14.659234], [4.831796, 3.190222, 14.669447], [9.242562, 1.75588, 12.675972], [2.821926, 2.972163, 12.647655], [10.980388, 4.121261, 12.601235], [4.630798, 5.277626, 12.673833], [12.710547, 6.485583, 12.668003], [11.274979, 2.090358, 10.601156], [4.897381, 3.255357, 10.606804], [4.306776, 7.313657, 10.614878], [9.518265, -0.235625, 10.590202], [8.949288, 3.817136, 10.601915], [4.599882, 5.313482, 8.538058], [1.112817, 0.594653, 8.536069], [9.20908, 1.799599, 8.54042], [2.866537, 2.959353, 8.607289], [11.020017, 4.117759, 8.537847], [9.598054, -0.288393, 6.569284], [9.003013, 3.882327, 6.557637], [2.507965, 4.932112, 6.551514], [4.843902, 3.305971, 6.542713], [4.325182, 7.290587, 6.283684], [5.237763, 1.201031, 16.906176], [11.080333, 7.014599, 17.17747], [8.208372, 1.134314, 17.162116], [8.073943, 3.992283, 17.17477], [8.233985, 6.849741, 17.168646], [6.680396, 2.562444, 19.166027], [9.605576, -0.287352, 19.226955], [6.725901, 8.438507, 19.163726], [9.639442, 5.470426, 19.151161], [6.67122, -0.291047, 19.152208], [5.829557, 2.89032, 0.019802], [5.841199, 5.791934, 0.016495], [2.930435, -0.003876, 0.037767], [11.052502, 6.948223, 21.201199], [5.815505, -0.009292, 0.025761], [7.297316, 4.373706, 2.086721], [7.306473, 7.226088, 2.082634], [4.339634, 1.469064, 2.09088], [7.258116, -1.487999, 2.074855], [4.374998, 7.251767, 2.014652], [8.706011, 5.812867, 4.339462], [5.818217, 0.070016, 4.057398], [5.894668, 2.908612, 4.072587], [5.739267, 5.784233, 4.063806], [2.939059, -0.088929, 4.081902], [7.163165, 1.570835, 14.687073], [6.61229, 5.480119, 14.890712], [3.168498, 0.925201, 14.626207], [8.396024, 7.969015, 14.664024], [10.618731, 6.109391, 14.668712], [6.321444, 7.579173, 12.645696], [8.632343, 5.870289, 12.646805], [5.179403, 1.220433, 12.609945], [7.519436, -0.518047, 12.692626], [6.927501, 3.576198, 12.678197], [5.470338, -0.808597, 10.604364], [10.698579, 6.165229, 10.603767], [7.217781, 1.51284, 10.626144], [6.62401, 5.566761, 10.589639], [3.140453, 0.925531, 10.600725], [7.499847, -0.488691, 8.537425], [6.918351, 3.497238, 8.539916], [6.307214, 7.607591, 8.546131], [8.672873, 5.860806, 8.610392], [5.217709, 1.215325, 8.54224], [6.695522, 5.519076, 6.57074], [3.201593, 0.979784, 6.557164], [5.408753, -0.873423, 6.552842], [10.646457, 6.209873, 6.541736], [7.226072, 1.485725, 6.282688], [7.019811, 7.11101, 15.771168]]}, "relaxed_by_dft_angstrom": {"symbols": ["Ag", "Ag", "Ag", "Ag", "Ag", "Ag", "Ag", "Ag", "Ag", "Ag", "Ag", "Ag", "Ag", "Ag", "Ag", "Ag", "Ag", "Ag", "Ag", "Ag", "Ag", "Ag", "Ag", "Ag", "Ag", "Ag", "Ag", "Ag", "Ag", "Ag", "Ag", "Ag", "Ag", "Ag", "Ag", "Ag", "Ag", "Ag", "Ag", "Ag", "Ag", "Ag", "Ag", "Ag", "Ag", "Ag", "Ag", "Ag", "Ag", "Ag", "Ag", "Ag", "Ag", "Ag", "Ag", "Ag", "Ag", "Ag", "Ag", "Ag", "Ag", "Ag", "Ag", "Ag", "Ag", "Ag", "Ag", "Ag", "Ag", "Ag", "Ag", "Ag", "Ag", "Ag", "Ag", "Ag", "Ag", "Ag", "Ag", "Ag", "Ag", "Ag", "Ag", "Ag", "Ag", "Ag", "Ag", "Ag", "Ag", "Ag", "Ag", "Ag", "Ag", "Ag", "Ag", "Ag", "Ag", "Ag", "Ag", "Ag", "H"], "cell": [[8.707596, -2.902532, 0.0], [2.902532, 8.707596, 0.0], [2.322026, 1.161013, 21.199068]], "positions": [[11.033346, 4.072597, 16.877995], [5.240911, 4.120802, 17.178754], [5.308671, 6.979662, 17.145254], [2.282021, 1.166644, 17.169686], [11.062662, 1.09495, 17.147639], [12.508281, 5.477382, 19.148899], [6.703292, 5.509927, 19.221356], [9.621474, 2.619644, 19.163024], [3.818696, 2.587784, 19.156674], [3.768322, 5.535666, 19.136556], [0.025335, -0.005727, 0.024982], [8.745543, -0.005315, 0.022213], [8.739002, 2.8987, 0.026369], [5.237295, 4.054503, 21.205983], [2.915585, 5.800775, 0.021201], [1.49254, 1.471426, 2.094004], [10.207044, 1.42526, 2.085596], [10.147958, 4.36764, 2.09225], [4.356468, 4.317296, 2.068266], [7.278707, 1.446437, 2.014653], [2.901621, 2.912773, 4.345525], [2.920597, 5.870825, 4.057991], [11.696643, 5.809422, 4.074835], [8.642866, -0.021235, 4.067487], [8.745969, 2.817008, 4.083831], [4.226899, 7.386253, 14.666804], [9.53958, -0.240115, 14.943872], [9.021065, 3.774914, 14.652668], [11.329779, 2.133377, 14.660116], [4.829748, 3.192436, 14.670151], [9.244368, 1.756978, 12.67698], [2.824641, 2.970765, 12.642905], [10.980148, 4.123852, 12.598471], [4.629085, 5.282105, 12.673625], [12.71258, 6.482547, 12.668546], [11.27422, 2.089354, 10.600914], [4.897549, 3.257121, 10.603915], [4.308884, 7.313034, 10.611405], [9.517618, -0.236495, 10.592552], [8.949066, 3.81648, 10.601463], [4.59849, 5.310826, 8.535165], [1.114295, 0.595061, 8.53553], [9.21165, 1.797438, 8.541145], [2.863771, 2.956496, 8.609163], [11.01998, 4.118744, 8.540346], [9.597372, -0.291064, 6.565957], [9.006487, 3.878182, 6.555615], [2.508893, 4.93273, 6.550546], [4.846844, 3.300574, 6.542183], [4.327378, 7.287408, 6.280108], [5.239619, 1.206701, 16.900826], [11.077909, 7.015559, 17.174544], [8.210944, 1.144255, 17.159066], [8.081365, 4.007523, 17.173536], [8.230061, 6.871891, 17.177742], [6.681029, 2.57224, 19.164338], [9.606534, -0.287592, 19.229366], [6.724925, 8.43627, 19.163926], [9.638193, 5.475625, 19.149838], [6.674236, -0.284117, 19.150733], [5.829026, 2.891599, 0.022632], [5.843354, 5.791554, 0.017957], [2.933994, -0.003526, 0.03541], [11.052403, 6.947348, 21.203791], [5.815132, -0.007438, 0.024809], [7.299286, 4.370319, 2.088362], [7.307719, 7.225898, 2.083677], [4.340381, 1.468453, 2.094118], [7.260472, -1.487086, 2.071286], [4.376756, 7.251948, 2.014085], [8.70793, 5.812841, 4.344713], [5.820066, 0.066769, 4.05795], [5.891583, 2.908346, 4.073724], [5.742947, 5.782207, 4.063572], [2.940578, -0.087523, 4.083546], [7.166185, 1.569352, 14.687866], [6.605798, 5.462331, 14.890123], [3.167669, 0.932035, 14.627842], [8.395193, 7.972831, 14.665704], [10.616305, 6.111977, 14.670225], [6.324106, 7.579598, 12.649284], [8.630844, 5.87002, 12.64847], [5.177916, 1.219895, 12.606056], [7.520111, -0.516908, 12.694159], [6.925244, 3.573205, 12.678233], [5.470876, -0.808629, 10.604155], [10.698526, 6.168832, 10.603951], [7.219247, 1.51436, 10.622202], [6.623702, 5.565486, 10.591932], [3.140914, 0.921513, 10.598663], [7.500294, -0.488923, 8.534887], [6.919872, 3.497623, 8.53595], [6.308868, 7.604364, 8.542168], [8.671645, 5.859185, 8.611515], [5.217627, 1.215255, 8.543074], [6.694525, 5.516752, 6.566033], [3.204751, 0.975519, 6.554715], [5.41284, -0.872806, 6.551094], [10.650389, 6.205626, 6.542181], [7.229192, 1.483443, 6.276943], [6.991014, 7.093806, 15.77477]]}}, {"cell": "Σ5(100) twist boundary with one H", "site": "interstitial, 3 neighbours at 1.87–1.90 Å and the next at 2.61", "energy_from_the_grain_eV": -0.136, "k_mesh": [4, 4, 2], "energy_eV": -760404.3896251367, "stress_GPa": [[0.8886, -0.0298, -0.0606], [-0.0298, 0.9266, -0.0108], [-0.0606, -0.0108, 0.1414]], "total_site_moment_bohr_magnetons": 0.0, "start_made_by": "relaxation in the learned potential PET-OMat", "start_angstrom": {"symbols": ["Ag", "Ag", "Ag", "Ag", "Ag", "Ag", "Ag", "Ag", "Ag", "Ag", "Ag", "Ag", "Ag", "Ag", "Ag", "Ag", "Ag", "Ag", "Ag", "Ag", "Ag", "Ag", "Ag", "Ag", "Ag", "Ag", "Ag", "Ag", "Ag", "Ag", "Ag", "Ag", "Ag", "Ag", "Ag", "Ag", "Ag", "Ag", "Ag", "Ag", "Ag", "Ag", "Ag", "Ag", "Ag", "Ag", "Ag", "Ag", "Ag", "Ag", "Ag", "Ag", "Ag", "Ag", "Ag", "Ag", "Ag", "Ag", "Ag", "Ag", "Ag", "Ag", "Ag", "Ag", "Ag", "Ag", "Ag", "Ag", "Ag", "Ag", "Ag", "Ag", "Ag", "Ag", "Ag", "Ag", "Ag", "Ag", "Ag", "Ag", "Ag", "Ag", "Ag", "Ag", "Ag", "Ag", "Ag", "Ag", "Ag", "Ag", "Ag", "Ag", "Ag", "Ag", "Ag", "Ag", "Ag", "Ag", "Ag", "Ag", "H"], "cell": [[8.707596, -2.902532, 0.0], [2.902532, 8.707596, 0.0], [2.322026, 1.161013, 21.199068]], "positions": [[10.965286, 4.063414, 16.90024], [5.26221, 4.151407, 17.16994], [5.394127, 7.003852, 17.154776], [2.300102, 1.212265, 17.1844], [11.083073, 1.112725, 17.154684], [12.508804, 5.525146, 19.175283], [6.709011, 5.55646, 19.215504], [9.632267, 2.678324, 19.155933], [3.841169, 2.623867, 19.1606], [3.777006, 5.556319, 19.158998], [0.037991, 0.037792, 0.019976], [8.747942, 0.030553, 0.025535], [8.749081, 2.939199, 0.034159], [5.257725, 4.09033, 21.207395], [2.930617, 5.839594, 0.016742], [1.504477, 1.512468, 2.091343], [10.226034, 1.46544, 2.080722], [10.163603, 4.411117, 2.090977], [4.368851, 4.356333, 2.075934], [7.284729, 1.49013, 2.017412], [2.913434, 2.928833, 4.344075], [2.928273, 5.909049, 4.066487], [11.718116, 5.855234, 4.084768], [8.660385, 0.028074, 4.057767], [8.75722, 2.851389, 4.074094], [4.256563, 7.308967, 14.648816], [9.541031, -0.26905, 14.928915], [8.996466, 3.71218, 14.654825], [11.299614, 2.078435, 14.633611], [4.826719, 3.173906, 14.677535], [9.225593, 1.716858, 12.66071], [2.820694, 2.920152, 12.652134], [10.972969, 4.089039, 12.612271], [4.628502, 5.242147, 12.677905], [12.7123, 6.440904, 12.67958], [11.267149, 2.053941, 10.607155], [4.888842, 3.224858, 10.606781], [4.306192, 7.278116, 10.625048], [9.517482, -0.277477, 10.590513], [8.942318, 3.784535, 10.606986], [4.590709, 5.281962, 8.536801], [1.105812, 0.560151, 8.546752], [9.205109, 1.764968, 8.540992], [2.857266, 2.927757, 8.610226], [11.015661, 4.080566, 8.548421], [9.588935, -0.328772, 6.564526], [8.997927, 3.85533, 6.568779], [2.499466, 4.904001, 6.544011], [4.833849, 3.264568, 6.554398], [4.326298, 7.275119, 6.285699], [5.2378, 1.178498, 16.888216], [11.048245, 7.111118, 17.163107], [8.243316, 1.233817, 17.137056], [8.087349, 4.100705, 17.173784], [8.198584, 6.915424, 17.159499], [6.696009, 2.611227, 19.151656], [9.611614, -0.2435, 19.216425], [6.747575, 8.479639, 19.167965], [9.650298, 5.536201, 19.163117], [6.68821, -0.224386, 19.152717], [5.836349, 2.939533, 0.016272], [5.853562, 5.837665, 0.023924], [2.94865, 0.039184, 0.042483], [11.060153, 7.001505, 21.207412], [5.83481, 0.041371, 0.021398], [7.31012, 4.414114, 2.087927], [7.325226, 7.271876, 2.086016], [4.359527, 1.509694, 2.099057], [7.271832, -1.451019, 2.080902], [4.38188, 7.291205, 2.016771], [8.717979, 5.830498, 4.344724], [5.833903, 0.1052, 4.06847], [5.913471, 2.956042, 4.085061], [5.756137, 5.831683, 4.056874], [2.95096, -0.052927, 4.075729], [7.141971, 1.509398, 14.666492], [6.665081, 5.515078, 14.92947], [3.203008, 0.862729, 14.647667], [8.384664, 7.914368, 14.653389], [10.582554, 6.075065, 14.677687], [6.324256, 7.532225, 12.673095], [8.615304, 5.821956, 12.659199], [5.174365, 1.188953, 12.603621], [7.522993, -0.569148, 12.680934], [6.914352, 3.533598, 12.676361], [5.461033, -0.849977, 10.611675], [10.689658, 6.124854, 10.606275], [7.210134, 1.469045, 10.616975], [6.616131, 5.530918, 10.589664], [3.13751, 0.881917, 10.603544], [7.49268, -0.524302, 8.533337], [6.911556, 3.46252, 8.543298], [6.302203, 7.569804, 8.545004], [8.661405, 5.830226, 8.609511], [5.21142, 1.177062, 8.545169], [6.684322, 5.476409, 6.564033], [3.191068, 0.950746, 6.570077], [5.399669, -0.902948, 6.543573], [10.640431, 6.167118, 6.554255], [7.230003, 1.471155, 6.283627], [12.590396, 4.895701, 16.423919]]}, "relaxed_by_dft_angstrom": {"symbols": ["Ag", "Ag", "Ag", "Ag", "Ag", "Ag", "Ag", "Ag", "Ag", "Ag", "Ag", "Ag", "Ag", "Ag", "Ag", "Ag", "Ag", "Ag", "Ag", "Ag", "Ag", "Ag", "Ag", "Ag", "Ag", "Ag", "Ag", "Ag", "Ag", "Ag", "Ag", "Ag", "Ag", "Ag", "Ag", "Ag", "Ag", "Ag", "Ag", "Ag", "Ag", "Ag", "Ag", "Ag", "Ag", "Ag", "Ag", "Ag", "Ag", "Ag", "Ag", "Ag", "Ag", "Ag", "Ag", "Ag", "Ag", "Ag", "Ag", "Ag", "Ag", "Ag", "Ag", "Ag", "Ag", "Ag", "Ag", "Ag", "Ag", "Ag", "Ag", "Ag", "Ag", "Ag", "Ag", "Ag", "Ag", "Ag", "Ag", "Ag", "Ag", "Ag", "Ag", "Ag", "Ag", "Ag", "Ag", "Ag", "Ag", "Ag", "Ag", "Ag", "Ag", "Ag", "Ag", "Ag", "Ag", "Ag", "Ag", "Ag", "H"], "cell": [[8.707596, -2.902532, 0.0], [2.902532, 8.707596, 0.0], [2.322026, 1.161013, 21.199068]], "positions": [[10.946658, 4.063644, 16.893903], [5.258429, 4.148002, 17.1707], [5.3989, 7.002983, 17.14921], [2.304302, 1.217311, 17.182366], [11.083446, 1.118401, 17.155066], [12.511106, 5.527946, 19.174568], [6.708003, 5.558491, 19.218895], [9.632924, 2.675159, 19.15779], [3.836706, 2.624532, 19.160457], [3.779526, 5.561081, 19.155544], [0.03945, 0.035939, 0.020277], [8.748195, 0.030612, 0.02521], [8.750702, 2.940323, 0.030653], [5.254646, 4.090936, 21.209937], [2.928019, 5.840736, 0.018392], [1.503646, 1.509377, 2.091385], [10.223167, 1.463698, 2.084121], [10.16384, 4.410608, 2.096614], [4.367883, 4.356987, 2.075148], [7.285557, 1.492616, 2.016791], [2.913794, 2.92734, 4.350291], [2.928808, 5.903925, 4.067749], [11.714437, 5.853086, 4.084331], [8.661928, 0.0257, 4.05892], [8.757511, 2.853985, 4.077204], [4.26253, 7.306331, 14.644116], [9.541208, -0.264472, 14.935271], [8.994202, 3.717482, 14.657138], [11.296015, 2.0785, 14.634832], [4.825069, 3.179361, 14.680782], [9.226405, 1.720866, 12.662162], [2.820717, 2.920923, 12.649845], [10.974798, 4.091108, 12.610612], [4.626801, 5.243398, 12.678605], [12.709372, 6.442341, 12.684901], [11.266866, 2.052877, 10.605849], [4.888673, 3.227188, 10.605319], [4.307511, 7.278671, 10.622122], [9.516269, -0.279359, 10.592794], [8.944999, 3.781908, 10.604444], [4.590843, 5.27961, 8.53568], [1.109037, 0.560423, 8.543603], [9.206132, 1.759267, 8.540234], [2.856005, 2.926047, 8.611532], [11.015864, 4.081038, 8.549922], [9.588033, -0.330713, 6.560692], [9.001078, 3.850579, 6.568527], [2.50449, 4.904679, 6.543812], [4.841064, 3.259711, 6.555693], [4.329334, 7.274798, 6.280945], [5.237515, 1.181063, 16.882197], [11.050438, 7.107933, 17.156646], [8.240305, 1.234228, 17.134848], [8.082571, 4.097317, 17.172645], [8.203388, 6.916613, 17.156313], [6.693789, 2.611781, 19.152769], [9.607875, -0.247844, 19.218865], [6.746228, 8.476779, 19.166507], [9.652709, 5.536533, 19.158634], [6.690469, -0.228087, 19.151003], [5.835904, 2.939487, 0.015804], [5.855833, 5.834888, 0.024663], [2.950329, 0.038064, 0.039442], [11.060095, 6.999709, 21.212092], [5.832937, 0.043484, 0.022911], [7.309749, 4.410661, 2.090405], [7.325184, 7.270759, 2.087961], [4.359962, 1.508493, 2.098422], [7.271789, -1.4495, 2.079509], [4.384443, 7.290307, 2.014677], [8.717802, 5.828917, 4.350689], [5.833691, 0.101402, 4.069424], [5.9076, 2.955007, 4.085842], [5.758561, 5.829199, 4.058031], [2.950597, -0.049649, 4.075465], [7.142708, 1.514448, 14.668909], [6.669293, 5.511197, 14.935491], [3.198974, 0.868017, 14.649111], [8.380431, 7.914938, 14.653049], [10.580133, 6.079733, 14.67657], [6.324301, 7.532434, 12.675627], [8.616786, 5.819548, 12.656071], [5.174032, 1.190771, 12.600669], [7.521176, -0.56482, 12.682563], [6.912942, 3.532221, 12.674988], [5.459405, -0.850511, 10.613173], [10.689286, 6.127775, 10.604777], [7.210688, 1.469503, 10.61525], [6.616892, 5.529139, 10.591577], [3.136117, 0.880043, 10.604227], [7.492456, -0.525108, 8.532514], [6.915897, 3.46311, 8.544167], [6.30427, 7.566525, 8.543734], [8.660865, 5.831032, 8.610423], [5.210398, 1.177534, 8.551341], [6.683757, 5.475583, 6.561263], [3.198047, 0.947539, 6.566217], [5.405422, -0.899352, 6.543799], [10.645507, 6.16364, 6.552449], [7.230539, 1.471838, 6.277069], [12.581743, 4.911011, 16.433805]]}}, {"cell": "Σ5(100) twist boundary with one H", "site": "interstitial, 5 neighbours at 1.91–2.41 Å and the next at 2.69", "energy_from_the_grain_eV": -0.1, "k_mesh": [4, 4, 2], "energy_eV": -760404.3539059126, "stress_GPa": [[0.9226, -0.0341, -0.0088], [-0.0341, 0.9897, 0.0299], [-0.0088, 0.0299, 0.1535]], "total_site_moment_bohr_magnetons": 0.0, "start_made_by": "relaxation in the learned potential PET-OMat", "start_angstrom": {"symbols": ["Ag", "Ag", "Ag", "Ag", "Ag", "Ag", "Ag", "Ag", "Ag", "Ag", "Ag", "Ag", "Ag", "Ag", "Ag", "Ag", "Ag", "Ag", "Ag", "Ag", "Ag", "Ag", "Ag", "Ag", "Ag", "Ag", "Ag", "Ag", "Ag", "Ag", "Ag", "Ag", "Ag", "Ag", "Ag", "Ag", "Ag", "Ag", "Ag", "Ag", "Ag", "Ag", "Ag", "Ag", "Ag", "Ag", "Ag", "Ag", "Ag", "Ag", "Ag", "Ag", "Ag", "Ag", "Ag", "Ag", "Ag", "Ag", "Ag", "Ag", "Ag", "Ag", "Ag", "Ag", "Ag", "Ag", "Ag", "Ag", "Ag", "Ag", "Ag", "Ag", "Ag", "Ag", "Ag", "Ag", "Ag", "Ag", "Ag", "Ag", "Ag", "Ag", "Ag", "Ag", "Ag", "Ag", "Ag", "Ag", "Ag", "Ag", "Ag", "Ag", "Ag", "Ag", "Ag", "Ag", "Ag", "Ag", "Ag", "Ag", "H"], "cell": [[8.707596, -2.902532, 0.0], [2.902532, 8.707596, 0.0], [2.322026, 1.161013, 21.199068]], "positions": [[11.02923, 4.084702, 16.882929], [5.228015, 4.169275, 17.157071], [5.316926, 7.014549, 17.147846], [2.258264, 1.184746, 17.166316], [11.054077, 1.10973, 17.158642], [12.471333, 5.514574, 19.140679], [6.68519, 5.554125, 19.212083], [9.606841, 2.668271, 19.150812], [3.818752, 2.6197, 19.145625], [3.751862, 5.568928, 19.13], [0.012103, 0.027086, 4.3e-05], [8.735246, 0.030268, 0.004625], [8.723108, 2.932655, 0.021405], [5.228233, 4.094887, 21.189271], [2.896298, 5.83936, 0.006386], [1.489212, 1.510625, 2.081446], [10.202049, 1.464006, 2.075655], [10.127971, 4.409115, 2.081159], [4.33992, 4.365017, 2.065699], [7.266238, 1.47472, 2.009485], [2.90377, 2.917542, 4.342073], [2.888213, 5.910349, 4.071002], [11.694366, 5.852194, 4.078263], [8.647424, 0.031397, 4.061907], [8.724018, 2.863062, 4.062887], [4.26996, 7.317198, 14.669517], [9.562948, -0.278138, 14.944052], [9.025616, 3.721683, 14.670905], [11.344249, 2.097688, 14.662431], [4.845761, 3.146516, 14.679273], [9.25981, 1.712365, 12.685402], [2.842241, 2.91147, 12.679172], [10.99973, 4.07753, 12.618], [4.655296, 5.22766, 12.689117], [12.745294, 6.432046, 12.689812], [11.293734, 2.040659, 10.625534], [4.913089, 3.2094, 10.619959], [4.334732, 7.264905, 10.634911], [9.546626, -0.283107, 10.605091], [8.966671, 3.772377, 10.620079], [4.612746, 5.261902, 8.549919], [1.127441, 0.552286, 8.557544], [9.232321, 1.755952, 8.548547], [2.878465, 2.915966, 8.623268], [11.040353, 4.064455, 8.563604], [9.602982, -0.334034, 6.566215], [9.036107, 3.840607, 6.566059], [2.533719, 4.883152, 6.554544], [4.856854, 3.238443, 6.559937], [4.328539, 7.265797, 6.298765], [5.225351, 1.18233, 16.882918], [11.033702, 7.071811, 17.158088], [8.217744, 1.208071, 17.149193], [8.060804, 4.087199, 17.166832], [8.153015, 6.915249, 17.158504], [6.667253, 2.60886, 19.139957], [9.587325, -0.254303, 19.209704], [6.707963, 8.475438, 19.148982], [9.620948, 5.524393, 19.14267], [6.655345, -0.237447, 19.137224], [5.813504, 2.931997, -0.000745], [5.824775, 5.839478, 0.013097], [2.921752, 0.032175, 0.033986], [11.033197, 6.994304, 21.195759], [5.806422, 0.031573, 0.012337], [7.27057, 4.396698, 2.062051], [7.29741, 7.261578, 2.060315], [4.33908, 1.526913, 2.071128], [7.278744, -1.450049, 2.052467], [4.340504, 7.283361, 2.008375], [8.725585, 5.79342, 4.361649], [5.823104, 0.134628, 4.088315], [5.892214, 2.948875, 4.072469], [5.700246, 5.796061, 4.081151], [2.901135, -0.046482, 4.066069], [7.172891, 1.509939, 14.670172], [6.660882, 5.527017, 14.943912], [3.220165, 0.819859, 14.669454], [8.439413, 7.902652, 14.661954], [10.648204, 6.04991, 14.680424], [6.357234, 7.51681, 12.683139], [8.645616, 5.81485, 12.677901], [5.19415, 1.173025, 12.616308], [7.556825, -0.578418, 12.689494], [6.941206, 3.528784, 12.690859], [5.487955, -0.862992, 10.618925], [10.716292, 6.113172, 10.620108], [7.237236, 1.458158, 10.63753], [6.642292, 5.517826, 10.601447], [3.160371, 0.869292, 10.618283], [7.524638, -0.532648, 8.553046], [6.940258, 3.44047, 8.558139], [6.319923, 7.554207, 8.550576], [8.6865, 5.810181, 8.620658], [5.229835, 1.166657, 8.561407], [6.699111, 5.445583, 6.586424], [3.204632, 0.94086, 6.578725], [5.439367, -0.909388, 6.588619], [10.665523, 6.154982, 6.569917], [7.246082, 1.467418, 6.288682], [7.516671, 7.350577, 4.030415]]}, "relaxed_by_dft_angstrom": {"symbols": ["Ag", "Ag", "Ag", "Ag", "Ag", "Ag", "Ag", "Ag", "Ag", "Ag", "Ag", "Ag", "Ag", "Ag", "Ag", "Ag", "Ag", "Ag", "Ag", "Ag", "Ag", "Ag", "Ag", "Ag", "Ag", "Ag", "Ag", "Ag", "Ag", "Ag", "Ag", "Ag", "Ag", "Ag", "Ag", "Ag", "Ag", "Ag", "Ag", "Ag", "Ag", "Ag", "Ag", "Ag", "Ag", "Ag", "Ag", "Ag", "Ag", "Ag", "Ag", "Ag", "Ag", "Ag", "Ag", "Ag", "Ag", "Ag", "Ag", "Ag", "Ag", "Ag", "Ag", "Ag", "Ag", "Ag", "Ag", "Ag", "Ag", "Ag", "Ag", "Ag", "Ag", "Ag", "Ag", "Ag", "Ag", "Ag", "Ag", "Ag", "Ag", "Ag", "Ag", "Ag", "Ag", "Ag", "Ag", "Ag", "Ag", "Ag", "Ag", "Ag", "Ag", "Ag", "Ag", "Ag", "Ag", "Ag", "Ag", "Ag", "H"], "cell": [[8.707596, -2.902532, 0.0], [2.902532, 8.707596, 0.0], [2.322026, 1.161013, 21.199068]], "positions": [[11.027442, 4.084271, 16.878342], [5.227826, 4.168007, 17.156984], [5.310109, 7.016791, 17.148753], [2.258069, 1.18423, 17.163458], [11.056878, 1.112526, 17.158086], [12.464865, 5.518491, 19.138181], [6.685081, 5.556525, 19.212631], [9.606604, 2.665093, 19.152061], [3.81812, 2.6176, 19.142446], [3.753212, 5.568252, 19.131132], [0.008879, 0.025477, -0.001919], [8.734562, 0.029072, 0.004742], [8.723105, 2.934324, 0.019216], [5.2272, 4.094048, 21.190234], [2.893596, 5.840711, 0.005075], [1.487838, 1.504095, 2.077598], [10.200013, 1.462288, 2.074994], [10.126848, 4.411531, 2.082812], [4.341215, 4.366405, 2.063994], [7.262424, 1.476171, 2.006742], [2.904566, 2.920718, 4.345875], [2.884698, 5.906649, 4.071532], [11.685441, 5.852263, 4.075573], [8.651009, 0.026544, 4.059216], [8.725434, 2.859359, 4.067133], [4.273812, 7.315771, 14.671358], [9.564366, -0.275283, 14.9472], [9.022604, 3.726976, 14.669138], [11.342032, 2.096377, 14.663353], [4.845375, 3.152111, 14.681624], [9.260344, 1.714995, 12.685411], [2.843297, 2.910581, 12.67606], [11.001938, 4.078244, 12.615477], [4.652437, 5.229047, 12.688177], [12.744309, 6.430037, 12.688955], [11.294628, 2.040448, 10.625249], [4.912584, 3.21, 10.619164], [4.335868, 7.265102, 10.63187], [9.546038, -0.283791, 10.609286], [8.968327, 3.771484, 10.619475], [4.612422, 5.260227, 8.546533], [1.131497, 0.552921, 8.556845], [9.235184, 1.752251, 8.550147], [2.87717, 2.914027, 8.626039], [11.039062, 4.066108, 8.566425], [9.603908, -0.338017, 6.559429], [9.037839, 3.834477, 6.566869], [2.534192, 4.883183, 6.553257], [4.859363, 3.234197, 6.559649], [4.327956, 7.265918, 6.292479], [5.223126, 1.184137, 16.877322], [11.02954, 7.072075, 17.152921], [8.216463, 1.211723, 17.145656], [8.064092, 4.087373, 17.164553], [8.149727, 6.920874, 17.154512], [6.667443, 2.6125, 19.137421], [9.585113, -0.254616, 19.209425], [6.706046, 8.474968, 19.148894], [9.61768, 5.5245, 19.136685], [6.655239, -0.236514, 19.132939], [5.813621, 2.933514, -0.000609], [5.825757, 5.83882, 0.013663], [2.923875, 0.033114, 0.03045], [11.028176, 6.995248, 21.198736], [5.803071, 0.03267, 0.013711], [7.27084, 4.399546, 2.067999], [7.292792, 7.266931, 2.061646], [4.339069, 1.524967, 2.076229], [7.273582, -1.447226, 2.049594], [4.343964, 7.283395, 2.006352], [8.730853, 5.774073, 4.369866], [5.827025, 0.136535, 4.094619], [5.891187, 2.950066, 4.074815], [5.695907, 5.796672, 4.084686], [2.890929, -0.033839, 4.064584], [7.175481, 1.512113, 14.671609], [6.660075, 5.527806, 14.948435], [3.216817, 0.823718, 14.667961], [8.439579, 7.901897, 14.661159], [10.650059, 6.052897, 14.680335], [6.358344, 7.517013, 12.684795], [8.64697, 5.814543, 12.674387], [5.194703, 1.174698, 12.614158], [7.555979, -0.575077, 12.689848], [6.939025, 3.527515, 12.690274], [5.488223, -0.86282, 10.6201], [10.716468, 6.114624, 10.620666], [7.237682, 1.459706, 10.63492], [6.640496, 5.516639, 10.605576], [3.160777, 0.865111, 10.618502], [7.527524, -0.534999, 8.553502], [6.942311, 3.441623, 8.557759], [6.32297, 7.549596, 8.547001], [8.68405, 5.810343, 8.622224], [5.229919, 1.165945, 8.563683], [6.698591, 5.444585, 6.582215], [3.210478, 0.933669, 6.576486], [5.450427, -0.907871, 6.59236], [10.671541, 6.151238, 6.569758], [7.249894, 1.466483, 6.285791], [7.539822, 7.349239, 4.069447]]}}, {"cell": "Σ5(100) twist boundary with one H", "site": "in place of one Ag, with the grains slid, 4 neighbours at 1.96–2.07 Å and the next at 2.53", "energy_from_the_grain_eV": 0.229, "k_mesh": [4, 4, 2], "energy_eV": -752800.0767038689, "stress_GPa": [[1.4459, -0.0259, 0.141], [-0.0259, 1.6517, -0.2034], [0.141, -0.2034, 0.7874]], "total_site_moment_bohr_magnetons": 0.0, "start_made_by": "relaxation in the learned potential PET-OMat", "start_angstrom": {"symbols": ["Ag", "Ag", "Ag", "Ag", "Ag", "Ag", "Ag", "Ag", "Ag", "Ag", "Ag", "Ag", "Ag", "Ag", "Ag", "Ag", "Ag", "Ag", "Ag", "Ag", "Ag", "Ag", "Ag", "Ag", "H", "Ag", "Ag", "Ag", "Ag", "Ag", "Ag", "Ag", "Ag", "Ag", "Ag", "Ag", "Ag", "Ag", "Ag", "Ag", "Ag", "Ag", "Ag", "Ag", "Ag", "Ag", "Ag", "Ag", "Ag", "Ag", "Ag", "Ag", "Ag", "Ag", "Ag", "Ag", "Ag", "Ag", "Ag", "Ag", "Ag", "Ag", "Ag", "Ag", "Ag", "Ag", "Ag", "Ag", "Ag", "Ag", "Ag", "Ag", "Ag", "Ag", "Ag", "Ag", "Ag", "Ag", "Ag", "Ag", "Ag", "Ag", "Ag", "Ag", "Ag", "Ag", "Ag", "Ag", "Ag", "Ag", "Ag", "Ag", "Ag", "Ag", "Ag", "Ag", "Ag", "Ag", "Ag", "Ag"], "cell": [[8.707596, -2.902532, 0.0], [2.902532, 8.707596, 0.0], [2.322026, 1.161013, 21.199068]], "positions": [[10.86526, 4.389395, 17.060407], [4.948583, 4.539272, 16.928034], [5.051185, 7.454417, 17.188764], [2.146621, 1.584574, 17.152706], [10.742542, 1.536334, 17.185797], [12.2414, 5.938046, 19.141708], [6.451793, 5.884655, 19.173849], [9.375579, 3.041417, 19.207072], [3.598013, 3.027602, 19.15153], [3.584217, 5.910211, 19.146183], [-0.195828, 0.417659, 0.048268], [8.519071, 0.403203, 0.014128], [8.51897, 3.303699, 0.014114], [5.031797, 4.451507, 21.236667], [2.697422, 6.196773, 0.010834], [1.26812, 1.895475, 2.06478], [9.984932, 1.895335, 2.1091], [9.963007, 4.748559, 2.049599], [4.127451, 4.696455, 2.132813], [7.052717, 1.831441, 2.025034], [2.763853, 3.188412, 4.178885], [2.697467, 6.235858, 4.222592], [11.452614, 6.332631, 4.0183], [8.528149, 0.546226, 4.087114], [10.288216, 4.986548, 4.753853], [4.401471, 6.815758, 14.65428], [9.68243, -0.614667, 14.747768], [9.168359, 3.289392, 14.887279], [11.527557, 1.611112, 14.616626], [5.08548, 2.821287, 14.657072], [9.415512, 1.362274, 12.667308], [3.01799, 2.473129, 12.66456], [11.122797, 3.675571, 12.632856], [4.796979, 4.831625, 12.608408], [12.92999, 6.003766, 12.675239], [11.438247, 1.642637, 10.584927], [5.063541, 2.815461, 10.594608], [4.471781, 6.877336, 10.595781], [9.711134, -0.666717, 10.579548], [9.111197, 3.372629, 10.579076], [4.774827, 4.851476, 8.51466], [1.269552, 0.218879, 8.513621], [9.392187, 1.348785, 8.47988], [3.018341, 2.552604, 8.517], [11.140775, 3.674001, 8.544573], [9.735937, -0.754276, 6.310658], [9.116701, 3.345758, 6.347827], [2.740378, 4.607267, 6.527691], [4.973674, 2.84187, 6.33792], [4.476279, 6.987612, 6.43107], [5.055696, 1.483302, 17.061701], [10.756707, 7.443578, 16.926267], [7.952986, 1.639934, 17.187596], [7.943687, 4.482714, 17.150111], [7.837279, 7.342142, 17.179532], [6.427571, 3.019321, 19.135901], [9.358173, 0.082136, 19.181814], [6.480105, 8.847217, 19.221229], [9.4045, 5.933967, 19.132635], [6.479427, 0.100653, 19.15184], [5.586201, 3.297433, 0.02209], [5.61225, 6.182107, 0.02737], [2.716372, 0.380383, 0.055204], [10.826616, 7.371871, 21.238124], [5.585301, 0.384465, 0.014009], [7.058187, 4.705966, 2.041566], [7.116354, 7.597333, 2.175078], [4.187734, 1.818457, 2.104473], [7.014301, -1.010246, 2.120807], [4.157584, 7.577953, 2.056471], [8.527249, 5.815035, 4.253429], [5.540486, 0.577945, 4.284168], [7.014536, 3.19802, 4.433457], [5.64957, 6.030487, 4.096611], [2.627932, 0.295065, 4.040123], [7.306579, 1.00446, 14.653468], [6.777725, 5.196698, 14.746039], [3.362226, 0.386554, 14.881481], [8.624543, 7.415644, 14.609748], [10.888011, 5.725037, 14.652516], [6.509894, 7.171295, 12.659985], [8.822468, 5.372877, 12.660168], [5.321741, 0.776873, 12.631001], [7.704424, -0.973775, 12.600299], [7.127486, 3.098099, 12.685712], [5.641044, -1.258672, 10.598851], [10.865416, 5.708834, 10.584426], [7.391569, 1.074045, 10.582736], [6.802915, 5.124116, 10.588577], [3.305811, 0.492883, 10.572583], [7.689708, -0.957401, 8.506718], [7.078887, 3.112211, 8.49456], [6.491433, 7.162438, 8.551729], [8.806694, 5.412685, 8.552794], [5.367137, 0.805734, 8.574297], [6.796158, 5.153697, 6.49147], [3.407055, 0.525585, 6.584415], [5.623104, -1.217608, 6.51506], [10.764998, 5.664147, 6.556194], [7.318104, 1.098063, 6.488712]]}, "relaxed_by_dft_angstrom": {"symbols": ["Ag", "Ag", "Ag", "Ag", "Ag", "Ag", "Ag", "Ag", "Ag", "Ag", "Ag", "Ag", "Ag", "Ag", "Ag", "Ag", "Ag", "Ag", "Ag", "Ag", "Ag", "Ag", "Ag", "Ag", "H", "Ag", "Ag", "Ag", "Ag", "Ag", "Ag", "Ag", "Ag", "Ag", "Ag", "Ag", "Ag", "Ag", "Ag", "Ag", "Ag", "Ag", "Ag", "Ag", "Ag", "Ag", "Ag", "Ag", "Ag", "Ag", "Ag", "Ag", "Ag", "Ag", "Ag", "Ag", "Ag", "Ag", "Ag", "Ag", "Ag", "Ag", "Ag", "Ag", "Ag", "Ag", "Ag", "Ag", "Ag", "Ag", "Ag", "Ag", "Ag", "Ag", "Ag", "Ag", "Ag", "Ag", "Ag", "Ag", "Ag", "Ag", "Ag", "Ag", "Ag", "Ag", "Ag", "Ag", "Ag", "Ag", "Ag", "Ag", "Ag", "Ag", "Ag", "Ag", "Ag", "Ag", "Ag", "Ag"], "cell": [[8.707596, -2.902532, 0.0], [2.902532, 8.707596, 0.0], [2.322026, 1.161013, 21.199068]], "positions": [[10.863077, 4.397503, 17.060127], [4.949519, 4.539141, 16.922876], [5.050435, 7.455883, 17.185251], [2.145194, 1.587745, 17.152044], [10.743972, 1.538456, 17.185666], [12.244949, 5.938358, 19.141175], [6.446217, 5.888048, 19.173425], [9.375053, 3.040685, 19.210016], [3.597074, 3.026155, 19.150272], [3.582405, 5.908963, 19.140987], [-0.196158, 0.41949, 0.045526], [8.518701, 0.400279, 0.014297], [8.522221, 3.302587, 0.013028], [5.02858, 4.452009, 21.23383], [2.69654, 6.198605, 0.009462], [1.266121, 1.896675, 2.063636], [9.983353, 1.900843, 2.11011], [9.963669, 4.748547, 2.048869], [4.131149, 4.697116, 2.129435], [7.055495, 1.834367, 2.020399], [2.778578, 3.194446, 4.180346], [2.690481, 6.221879, 4.222536], [11.455153, 6.336489, 4.030035], [8.531727, 0.553199, 4.084035], [10.274742, 4.962289, 4.780618], [4.403968, 6.819192, 14.656591], [9.686561, -0.615228, 14.750548], [9.165654, 3.288547, 14.89478], [11.52504, 1.613461, 14.619453], [5.082695, 2.817166, 14.657708], [9.412219, 1.361234, 12.669213], [3.0205, 2.478506, 12.663286], [11.121919, 3.673712, 12.633532], [4.797867, 4.833388, 12.608522], [12.928855, 6.006235, 12.679123], [11.439461, 1.64144, 10.588049], [5.06482, 2.815535, 10.594616], [4.472135, 6.87965, 10.597029], [9.710408, -0.665249, 10.579228], [9.110181, 3.370726, 10.582471], [4.774464, 4.848322, 8.51479], [1.272727, 0.218335, 8.511005], [9.393384, 1.350121, 8.48157], [3.021681, 2.548776, 8.51899], [11.139092, 3.673354, 8.551099], [9.736519, -0.74803, 6.306703], [9.119799, 3.339191, 6.341744], [2.741238, 4.603894, 6.530947], [4.971393, 2.836338, 6.322294], [4.477937, 6.973643, 6.432197], [5.056202, 1.48709, 17.060999], [10.757775, 7.44155, 16.924664], [7.949574, 1.638337, 17.185885], [7.939507, 4.48404, 17.153159], [7.842098, 7.341674, 17.180182], [6.428526, 3.020253, 19.138244], [9.354021, 0.084261, 19.18153], [6.483521, 8.847332, 19.221823], [9.403592, 5.931467, 19.135316], [6.479465, 0.099527, 19.151776], [5.582631, 3.29986, 0.020261], [5.612793, 6.183496, 0.02643], [2.717307, 0.379755, 0.060171], [10.828254, 7.371638, 21.237896], [5.583367, 0.38381, 0.015775], [7.061545, 4.702819, 2.039402], [7.116791, 7.596545, 2.173841], [4.190877, 1.825416, 2.103985], [7.015101, -1.015302, 2.127128], [4.150759, 7.580799, 2.05717], [8.521078, 5.841021, 4.236163], [5.54173, 0.576503, 4.284369], [7.024004, 3.19851, 4.434378], [5.644872, 6.033982, 4.088989], [2.6334, 0.29921, 4.035581], [7.307144, 1.010971, 14.653387], [6.783424, 5.190706, 14.747573], [3.361771, 0.388455, 14.885411], [8.620965, 7.41731, 14.612556], [10.885281, 5.723662, 14.652033], [6.508058, 7.168424, 12.661455], [8.823898, 5.375539, 12.660248], [5.319676, 0.772353, 12.627631], [7.70421, -0.969475, 12.599871], [7.123855, 3.098437, 12.683102], [5.640577, -1.261867, 10.597758], [10.866746, 5.709975, 10.586758], [7.389516, 1.074863, 10.580863], [6.802579, 5.123841, 10.587556], [3.304155, 0.491989, 10.576053], [7.688826, -0.959319, 8.507927], [7.078602, 3.112734, 8.488072], [6.493563, 7.161658, 8.550667], [8.804588, 5.40817, 8.553142], [5.364901, 0.80557, 8.575117], [6.795536, 5.156858, 6.484475], [3.402483, 0.517479, 6.578745], [5.625282, -1.219562, 6.512706], [10.772565, 5.667133, 6.566907], [7.322444, 1.090518, 6.488897]]}}], "run_times": ["r²SCAN equation of state in the DFT code (1 atoms): 14 s on 16 vCPUs (Intel Xeon).", "vibrations with the learned potential PET-OMat (108 atoms): 63 s on 16 vCPUs (Intel Xeon).", "search for sites, and vibrations, with the learned potential PET-OMat, 4 runs (88 to 108 atoms): 193 to 399 s each on 16 vCPUs (AMD EPYC, Intel Xeon).", "r²SCAN relaxation, 18 runs (88 to 109 atoms): 119 to 1,578 s each on 16 vCPUs (AMD EPYC, Intel Xeon).", "r²SCAN relaxation (108 atoms): 749 s on 60 vCPUs (AMD EPYC).", "search for the boundary's structure with the learned potential PET-OMat, 3 runs (88 to 100 atoms): 48 to 56 s each on 16 vCPUs (Intel Xeon)."]}